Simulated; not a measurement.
{"material": "Cl in Ag at 900 K", "family": "solutes at the grain boundaries of a chip's metals", "design": {"metal": "Ag", "solute": "Cl", "kelvin": 900}, "subject": "A solute's segregation to high-angle grain boundaries of a metal", "method": "The DFT code: r²SCAN with PAW at 420 eV and Gaussian smearing of 0.2 eV, extrapolated to none, with spin where the host is Ni, and a starting spin on solutes that may keep one. One solute lies in a cube of 108 atoms, or at one of three high-angle boundaries in a periodic bicrystal of 88 to 100. The learned potential PET-OMat (or PET-MAD, for O and F in Ni) picks up to four sites at each, and DFT relaxes them. The boundaries' widths, the harmonic vibrations and the thermal expansion come from such a potential. White and Coghlan's isotherm combines the sites. Each energy is corrected, from DFT's stress, for the strain that the cell would release if the grain could swell or the boundary widen. The boundary's stiffness is the potential's.", "check_against_measurements": {"summary": "Fourteen pairs, eleven in Cu or Ni and one each in Al, Pt and Nb, were compared with tracer diffusion, Auger spectra, microanalysis and boundary energies (among them Divinski and co-workers' on Ag, Bi, Ge and Ni in Cu), whose methods can differ by 0.3 eV, and by 0.9 for Fe in Cu. The change between two solutes, which was tested only in Cu and Ni, was 0.28 eV off, against 0.46 for predicting no change (in Cu alone, 0.27 against 0.34), with 17 of 18 large changes in the right direction, and our values were on average 0.2 eV too strong, and up to 0.5, or 0.7 for Co in Nb, a metal that isn't offered because one of our boundaries in it is unsound. The measured values were about 0.6 of ours, so the error grows with the strength, and none stronger than −1.1 eV was checked outside Fe. In Fe, which isn't offered, ten pairs did worse than predicting no change (0.55 against 0.35). Six more pairs, whose measurements are probably only bounds, came out 0.2 to 0.7 eV stronger than those, and nothing checks a solute in Ag, the deepest site or the added volume. The clean boundaries' energies, which the reports print, failed a check against hot metals (0.92 J/m² in Cu, against 0.63).", "properties": {"free energy of segregation to the boundaries": {"bar": "missed, with an error in a change of 0.28 eV on the fourteen pairs that we picked after seeing the measurements and before calculating, which is just at the bar and beats the 0.46 of predicting no change, and of 0.47 eV, with 12 of 18 large changes in the right direction, under the rules as first written, where predicting no change gives 0.39", "least_change_taken_as_resolved": "0.55 eV"}}, "failed": {"a clean boundary's energy": "an error in a change of 0.60 in the logarithm, against a bar of 0.30 and 0.50 for predicting no change"}}, "limits": "Three ordered boundaries stand for a polycrystal's. The sites fill independently, so solutes neither attract nor repel one another, beyond their own images 7 to 10 Å away. Whether the solute would dissolve or precipitate isn't tested. A site is set aside if the boundary rebuilds around it and stays so without the solute. In the small cell one grain can slide about 1 Å towards a solute. Such sites are kept, and their number is rough. A solute with no preference comes out near −0.05 eV, since the sites that are counted can make several monolayers. A solute with spin starts from one state in each cell, and no lower one is sought. In test cells of non-magnetic metals, of which only Cu's had a grain boundary, other starts lowered none by more than 0.13 eV, except Co in Au (0.7 eV).", "values": [{"property": "volume that one dissolved atom adds", "value": 6.503, "unit": "Å³"}, {"property": "free energy of segregation to the boundaries", "value": -0.466, "unit": "eV"}, {"property": "segregation energy at the deepest site that was calculated", "value": -0.677, "unit": "eV"}], "free_energy_of_segregation_eV_by_kelvin": {"400": -0.513, "500": -0.496, "600": -0.483, "700": -0.473, "800": -0.468, "900": -0.466}, "report": "Ag is fcc here, with a = 4.105 Å and a bulk modulus of 102 GPa.\nIn the grain, Cl (in place of one Ag, 12 neighbours at 2.96 Å and the next at 4.11) changes the volume by +6.50 Å³, or +38% of one Ag atom's. The learned potential PET-OMat relaxed that cell, and r²SCAN's forces on it were too small to ask for a further step.\nThe energy to move one Cl from the grain to each site, without vibrations, so that a negative one attracts it. The learned potential PET-OMat picked and first relaxed these sites, and r²SCAN in the DFT code relaxed them further wherever its forces asked for that. A site's number names a place in that clean boundary, and is the same for every solute in this metal. Its count can take in other sites that are nearly alike.\n  Σ5(210) tilt, clean 0.58 J/m² at 0 K:\n    -0.68 eV, counted as 10.6 sites/nm² (in place of one Ag, 0.3 Å from site 1, with like sites only 2.62 Å apart, 10 neighbours at 2.52–3.38 Å and the next at 3.82)\n    -0.46 eV, counted as 10.6 sites/nm² (in place of one Ag, 0.6 Å from site 2, 5 neighbours at 2.75–2.86 Å and the next at 3.20)\n    -0.43 eV, counted as 5.3 sites/nm² (in place of one Ag, 0.3 Å from site 3, 12 neighbours at 2.86–3.28 Å and the next at 4.11)\n    -0.37 eV, counted as 5.3 sites/nm² (interstitial, 7 neighbours at 2.64–2.99 Å and the next at 3.32)\n    Sites set aside, since the metal stayed rebuilt in the potential once the solute was gone: 1.\n  Σ9(221) tilt, clean 0.45 J/m² at 0 K:\n    -0.40 eV, counted as 7.9 sites/nm² (in place of one Ag, 0.3 Å from site 3, with like sites only 2.90 Å apart, 11 neighbours at 2.60–3.34 Å and the next at 3.79)\n    -0.34 eV, counted as 7.9 sites/nm² (in place of one Ag, 0.5 Å from site 7, with like sites only 2.90 Å apart, 6 neighbours at 2.72–2.97 Å and the next at 3.19)\n    -0.31 eV, counted as 7.9 sites/nm² (in place of one Ag, 0.1 Å from site 1, with like sites only 2.90 Å apart, 10 neighbours at 2.69–3.04 Å and the next at 3.93)\n    +0.09 eV, counted as 7.9 sites/nm² (interstitial, with like sites only 2.89 Å apart, 8 neighbours at 2.52–2.83 Å and the next at 3.60)\n    Sites set aside, since the metal stayed rebuilt in the potential once the solute was gone: 1.\n  Σ5(100) twist, clean 0.47 J/m² at 0 K:\n    -0.54 eV, counted as 19.0 sites/nm² (in place of one Ag, 0.2 Å from site 1, with like sites only 2.71 Å apart, 10 neighbours at 2.58–3.12 Å and the next at 3.63)\n    -0.46 eV, counted as 4.7 sites/nm² (in place of one Ag, 0.2 Å from site 2, 12 neighbours at 2.91–3.28 Å and the next at 4.05)\n    -0.19 eV, counted as 19.0 sites/nm² (interstitial, 6 neighbours at 2.57–2.88 Å and the next at 3.35)\n    -0.12 eV, counted as 19.0 sites/nm² (in place of one Ag, 0.2 Å from site 3, with like sites only 2.85 Å apart, 12 neighbours at 2.79–3.24 Å and the next at 3.87)\nTo the three boundaries together, at 900 K and a quarter of a monolayer, the free energy of segregation is -0.47 eV. It would be -0.59 without the vibrations and thermal expansion, which are the learned potential's, on the structures that it relaxed.", "cells": [{"cell": "clean grain", "dft_version": "0.2.0", "k_mesh": [6, 6, 6], "energy_eV": -821225.5032094361, "stress_GPa": [[0.0319, -0.0, 0.0], [-0.0, 0.0319, -0.0], [0.0, -0.0, 0.0319]], "total_site_moment_bohr_magnetons": 0.0, "start_made_by": "the ideal lattice", "start_angstrom": {"symbols": ["Ag", "Ag", "Ag", "Ag", "Ag", "Ag", "Ag", "Ag", "Ag", "Ag", "Ag", "Ag", "Ag", "Ag", "Ag", "Ag", "Ag", "Ag", "Ag", "Ag", "Ag", "Ag", "Ag", "Ag", "Ag", "Ag", "Ag", "Ag", "Ag", "Ag", "Ag", "Ag", "Ag", "Ag", "Ag", "Ag", "Ag", "Ag", "Ag", "Ag", "Ag", "Ag", "Ag", "Ag", "Ag", "Ag", "Ag", "Ag", "Ag", "Ag", "Ag", "Ag", "Ag", "Ag", "Ag", "Ag", "Ag", "Ag", "Ag", "Ag", "Ag", "Ag", "Ag", "Ag", "Ag", "Ag", "Ag", "Ag", "Ag", "Ag", "Ag", "Ag", "Ag", "Ag", "Ag", "Ag", "Ag", "Ag", "Ag", "Ag", "Ag", "Ag", "Ag", "Ag", "Ag", "Ag", "Ag", "Ag", "Ag", "Ag", "Ag", "Ag", "Ag", "Ag", "Ag", "Ag", "Ag", "Ag", "Ag", "Ag", "Ag", "Ag", "Ag", "Ag", "Ag", "Ag", "Ag", "Ag"], "cell": [[12.3144, 0.0, 0.0], [0.0, 12.3144, 0.0], [0.0, 0.0, 12.3144]], "positions": [[0.0, 0.0, 0.0], [0.0, 2.0524, 2.0524], [2.0524, 0.0, 2.0524], [2.0524, 2.0524, 0.0], [0.0, 0.0, 4.1048], [0.0, 2.0524, 6.1572], [2.0524, 0.0, 6.1572], [2.0524, 2.0524, 4.1048], [0.0, 0.0, 8.2096], [0.0, 2.0524, 10.262], [2.0524, 0.0, 10.262], [2.0524, 2.0524, 8.2096], [0.0, 4.1048, 0.0], [0.0, 6.1572, 2.0524], [2.0524, 4.1048, 2.0524], [2.0524, 6.1572, 0.0], [0.0, 4.1048, 4.1048], [0.0, 6.1572, 6.1572], [2.0524, 4.1048, 6.1572], [2.0524, 6.1572, 4.1048], [0.0, 4.1048, 8.2096], [0.0, 6.1572, 10.262], [2.0524, 4.1048, 10.262], [2.0524, 6.1572, 8.2096], [0.0, 8.2096, 0.0], [0.0, 10.262, 2.0524], [2.0524, 8.2096, 2.0524], [2.0524, 10.262, 0.0], [0.0, 8.2096, 4.1048], [0.0, 10.262, 6.1572], [2.0524, 8.2096, 6.1572], [2.0524, 10.262, 4.1048], [0.0, 8.2096, 8.2096], [0.0, 10.262, 10.262], [2.0524, 8.2096, 10.262], [2.0524, 10.262, 8.2096], [4.1048, 0.0, 0.0], [4.1048, 2.0524, 2.0524], [6.1572, 0.0, 2.0524], [6.1572, 2.0524, 0.0], [4.1048, 0.0, 4.1048], [4.1048, 2.0524, 6.1572], [6.1572, 0.0, 6.1572], [6.1572, 2.0524, 4.1048], [4.1048, 0.0, 8.2096], [4.1048, 2.0524, 10.262], [6.1572, 0.0, 10.262], [6.1572, 2.0524, 8.2096], [4.1048, 4.1048, 0.0], [4.1048, 6.1572, 2.0524], [6.1572, 4.1048, 2.0524], [6.1572, 6.1572, 0.0], [4.1048, 4.1048, 4.1048], [4.1048, 6.1572, 6.1572], [6.1572, 4.1048, 6.1572], [6.1572, 6.1572, 4.1048], [4.1048, 4.1048, 8.2096], [4.1048, 6.1572, 10.262], [6.1572, 4.1048, 10.262], [6.1572, 6.1572, 8.2096], [4.1048, 8.2096, 0.0], [4.1048, 10.262, 2.0524], [6.1572, 8.2096, 2.0524], [6.1572, 10.262, 0.0], [4.1048, 8.2096, 4.1048], [4.1048, 10.262, 6.1572], [6.1572, 8.2096, 6.1572], [6.1572, 10.262, 4.1048], [4.1048, 8.2096, 8.2096], [4.1048, 10.262, 10.262], [6.1572, 8.2096, 10.262], [6.1572, 10.262, 8.2096], [8.2096, 0.0, 0.0], [8.2096, 2.0524, 2.0524], [10.262, 0.0, 2.0524], [10.262, 2.0524, 0.0], [8.2096, 0.0, 4.1048], [8.2096, 2.0524, 6.1572], [10.262, 0.0, 6.1572], [10.262, 2.0524, 4.1048], [8.2096, 0.0, 8.2096], [8.2096, 2.0524, 10.262], [10.262, 0.0, 10.262], [10.262, 2.0524, 8.2096], [8.2096, 4.1048, 0.0], [8.2096, 6.1572, 2.0524], [10.262, 4.1048, 2.0524], [10.262, 6.1572, 0.0], [8.2096, 4.1048, 4.1048], [8.2096, 6.1572, 6.1572], [10.262, 4.1048, 6.1572], [10.262, 6.1572, 4.1048], [8.2096, 4.1048, 8.2096], [8.2096, 6.1572, 10.262], [10.262, 4.1048, 10.262], [10.262, 6.1572, 8.2096], [8.2096, 8.2096, 0.0], [8.2096, 10.262, 2.0524], [10.262, 8.2096, 2.0524], [10.262, 10.262, 0.0], [8.2096, 8.2096, 4.1048], [8.2096, 10.262, 6.1572], [10.262, 8.2096, 6.1572], [10.262, 10.262, 4.1048], [8.2096, 8.2096, 8.2096], [8.2096, 10.262, 10.262], [10.262, 8.2096, 10.262], [10.262, 10.262, 8.2096]]}, "relaxed_by_dft_angstrom": {"symbols": ["Ag", "Ag", "Ag", "Ag", "Ag", "Ag", "Ag", "Ag", "Ag", "Ag", "Ag", "Ag", "Ag", "Ag", "Ag", "Ag", "Ag", "Ag", "Ag", "Ag", "Ag", "Ag", "Ag", "Ag", "Ag", "Ag", "Ag", "Ag", "Ag", "Ag", "Ag", "Ag", "Ag", "Ag", "Ag", "Ag", "Ag", "Ag", "Ag", "Ag", "Ag", "Ag", "Ag", "Ag", "Ag", "Ag", "Ag", "Ag", "Ag", "Ag", "Ag", "Ag", "Ag", "Ag", "Ag", "Ag", "Ag", "Ag", "Ag", "Ag", "Ag", "Ag", "Ag", "Ag", "Ag", "Ag", "Ag", "Ag", "Ag", "Ag", "Ag", "Ag", "Ag", "Ag", "Ag", "Ag", "Ag", "Ag", "Ag", "Ag", "Ag", "Ag", "Ag", "Ag", "Ag", "Ag", "Ag", "Ag", "Ag", "Ag", "Ag", "Ag", "Ag", "Ag", "Ag", "Ag", "Ag", "Ag", "Ag", "Ag", "Ag", "Ag", "Ag", "Ag", "Ag", "Ag", "Ag", "Ag"], "cell": [[12.3144, 0.0, 0.0], [0.0, 12.3144, 0.0], [0.0, 0.0, 12.3144]], "positions": [[0.0, 0.0, 0.0], [0.0, 2.0524, 2.0524], [2.0524, 0.0, 2.0524], [2.0524, 2.0524, 0.0], [0.0, 0.0, 4.1048], [0.0, 2.0524, 6.1572], [2.0524, 0.0, 6.1572], [2.0524, 2.0524, 4.1048], [0.0, 0.0, 8.2096], [0.0, 2.0524, 10.262], [2.0524, 0.0, 10.262], [2.0524, 2.0524, 8.2096], [0.0, 4.1048, 0.0], [0.0, 6.1572, 2.0524], [2.0524, 4.1048, 2.0524], [2.0524, 6.1572, 0.0], [0.0, 4.1048, 4.1048], [0.0, 6.1572, 6.1572], [2.0524, 4.1048, 6.1572], [2.0524, 6.1572, 4.1048], [0.0, 4.1048, 8.2096], [0.0, 6.1572, 10.262], [2.0524, 4.1048, 10.262], [2.0524, 6.1572, 8.2096], [0.0, 8.2096, 0.0], [0.0, 10.262, 2.0524], [2.0524, 8.2096, 2.0524], [2.0524, 10.262, 0.0], [0.0, 8.2096, 4.1048], [0.0, 10.262, 6.1572], [2.0524, 8.2096, 6.1572], [2.0524, 10.262, 4.1048], [0.0, 8.2096, 8.2096], [0.0, 10.262, 10.262], [2.0524, 8.2096, 10.262], [2.0524, 10.262, 8.2096], [4.1048, 0.0, 0.0], [4.1048, 2.0524, 2.0524], [6.1572, 0.0, 2.0524], [6.1572, 2.0524, 0.0], [4.1048, 0.0, 4.1048], [4.1048, 2.0524, 6.1572], [6.1572, 0.0, 6.1572], [6.1572, 2.0524, 4.1048], [4.1048, 0.0, 8.2096], [4.1048, 2.0524, 10.262], [6.1572, 0.0, 10.262], [6.1572, 2.0524, 8.2096], [4.1048, 4.1048, 0.0], [4.1048, 6.1572, 2.0524], [6.1572, 4.1048, 2.0524], [6.1572, 6.1572, 0.0], [4.1048, 4.1048, 4.1048], [4.1048, 6.1572, 6.1572], [6.1572, 4.1048, 6.1572], [6.1572, 6.1572, 4.1048], [4.1048, 4.1048, 8.2096], [4.1048, 6.1572, 10.262], [6.1572, 4.1048, 10.262], [6.1572, 6.1572, 8.2096], [4.1048, 8.2096, 0.0], [4.1048, 10.262, 2.0524], [6.1572, 8.2096, 2.0524], [6.1572, 10.262, 0.0], [4.1048, 8.2096, 4.1048], [4.1048, 10.262, 6.1572], [6.1572, 8.2096, 6.1572], [6.1572, 10.262, 4.1048], [4.1048, 8.2096, 8.2096], [4.1048, 10.262, 10.262], [6.1572, 8.2096, 10.262], [6.1572, 10.262, 8.2096], [8.2096, 0.0, 0.0], [8.2096, 2.0524, 2.0524], [10.262, 0.0, 2.0524], [10.262, 2.0524, 0.0], [8.2096, 0.0, 4.1048], [8.2096, 2.0524, 6.1572], [10.262, 0.0, 6.1572], [10.262, 2.0524, 4.1048], [8.2096, 0.0, 8.2096], [8.2096, 2.0524, 10.262], [10.262, 0.0, 10.262], [10.262, 2.0524, 8.2096], [8.2096, 4.1048, 0.0], [8.2096, 6.1572, 2.0524], [10.262, 4.1048, 2.0524], [10.262, 6.1572, 0.0], [8.2096, 4.1048, 4.1048], [8.2096, 6.1572, 6.1572], [10.262, 4.1048, 6.1572], [10.262, 6.1572, 4.1048], [8.2096, 4.1048, 8.2096], [8.2096, 6.1572, 10.262], [10.262, 4.1048, 10.262], [10.262, 6.1572, 8.2096], [8.2096, 8.2096, 0.0], [8.2096, 10.262, 2.0524], [10.262, 8.2096, 2.0524], [10.262, 10.262, 0.0], [8.2096, 8.2096, 4.1048], [8.2096, 10.262, 6.1572], [10.262, 8.2096, 6.1572], [10.262, 10.262, 4.1048], [8.2096, 8.2096, 8.2096], [8.2096, 10.262, 10.262], [10.262, 8.2096, 10.262], [10.262, 10.262, 8.2096]]}}, {"cell": "grain with one Cl", "site": "in place of one Ag, 12 neighbours at 2.96 Å and the next at 4.11", "energy_from_the_grain_eV": 0.0, "k_mesh": [6, 6, 6], "energy_eV": -814705.0937155694, "stress_GPa": [[-0.324, 0.0, 0.0], [0.0, -0.324, 0.0], [0.0, 0.0, -0.324]], "total_site_moment_bohr_magnetons": 0.0, "start_made_by": "relaxation in the learned potential PET-OMat", "start_angstrom": {"symbols": ["Cl", "Ag", "Ag", "Ag", "Ag", "Ag", "Ag", "Ag", "Ag", "Ag", "Ag", "Ag", "Ag", "Ag", "Ag", "Ag", "Ag", "Ag", "Ag", "Ag", "Ag", "Ag", "Ag", "Ag", "Ag", "Ag", "Ag", "Ag", "Ag", "Ag", "Ag", "Ag", "Ag", "Ag", "Ag", "Ag", "Ag", "Ag", "Ag", "Ag", "Ag", "Ag", "Ag", "Ag", "Ag", "Ag", "Ag", "Ag", "Ag", "Ag", "Ag", "Ag", "Ag", "Ag", "Ag", "Ag", "Ag", "Ag", "Ag", "Ag", "Ag", "Ag", "Ag", "Ag", "Ag", "Ag", "Ag", "Ag", "Ag", "Ag", "Ag", "Ag", "Ag", "Ag", "Ag", "Ag", "Ag", "Ag", "Ag", "Ag", "Ag", "Ag", "Ag", "Ag", "Ag", "Ag", "Ag", "Ag", "Ag", "Ag", "Ag", "Ag", "Ag", "Ag", "Ag", "Ag", "Ag", "Ag", "Ag", "Ag", "Ag", "Ag", "Ag", "Ag", "Ag", "Ag", "Ag", "Ag"], "cell": [[12.3144, 0.0, 0.0], [0.0, 12.3144, 0.0], [0.0, 0.0, 12.3144]], "positions": [[0.001141, 0.002503, 0.005775], [0.001141, 2.092932, 2.096204], [2.09157, 0.002503, 2.096204], [2.09157, 2.092932, 0.005775], [0.001141, 0.002503, 4.115753], [0.001141, 2.057249, 6.162975], [2.055887, 0.002503, 6.162975], [2.056336, 2.057698, 4.11525], [0.001141, 0.002503, 8.210197], [0.001141, 2.092932, 10.229746], [2.09157, 0.002503, 10.229746], [2.056336, 2.057698, 8.210701], [0.001141, 4.112481, 0.005775], [0.001141, 6.159703, 2.060521], [2.056336, 4.111978, 2.060969], [2.055887, 6.159703, 0.005775], [0.001141, 4.120238, 4.12351], [0.001141, 6.159703, 6.162975], [2.057204, 4.107899, 6.162975], [2.057204, 6.159703, 4.111171], [0.001141, 4.120238, 8.20244], [0.001141, 6.159703, 10.265429], [2.056336, 4.111978, 10.264981], [2.057204, 6.159703, 8.21478], [0.001141, 8.206925, 0.005775], [0.001141, 10.226474, 2.096204], [2.056336, 8.207429, 2.060969], [2.09157, 10.226474, 0.005775], [0.001141, 8.199168, 4.12351], [0.001141, 10.262157, 6.162975], [2.057204, 8.211508, 6.162975], [2.056336, 10.261709, 4.11525], [0.001141, 8.199168, 8.20244], [0.001141, 10.226474, 10.229746], [2.056336, 8.207429, 10.264981], [2.056336, 10.261709, 8.210701], [4.111119, 0.002503, 0.005775], [4.110616, 2.057698, 2.060969], [6.158341, 0.002503, 2.060521], [6.158341, 2.057249, 0.005775], [4.118876, 0.002503, 4.12351], [4.106537, 2.058566, 6.162975], [6.158341, 0.002503, 6.162975], [6.158341, 2.058566, 4.111171], [4.118876, 0.002503, 8.20244], [4.110616, 2.057698, 10.264981], [6.158341, 0.002503, 10.265429], [6.158341, 2.058566, 8.21478], [4.118876, 4.120238, 0.005775], [4.106537, 6.159703, 2.061837], [6.158341, 4.107899, 2.061837], [6.158341, 6.159703, 0.005775], [4.106819, 4.108181, 4.111453], [4.10745, 6.159703, 6.162975], [6.158341, 4.108812, 6.162975], [6.158341, 6.159703, 4.112083], [4.106819, 4.108181, 8.214497], [4.106537, 6.159703, 10.264113], [6.158341, 4.107899, 10.264113], [6.158341, 6.159703, 8.213867], [4.118876, 8.199168, 0.005775], [4.110616, 10.261709, 2.060969], [6.158341, 8.211508, 2.061837], [6.158341, 10.262157, 0.005775], [4.106819, 8.211225, 4.111453], [4.106537, 10.260841, 6.162975], [6.158341, 8.210595, 6.162975], [6.158341, 10.260841, 4.111171], [4.106819, 8.211225, 8.214497], [4.110616, 10.261709, 10.264981], [6.158341, 8.211508, 10.264113], [6.158341, 10.260841, 8.21478], [8.205564, 0.002503, 0.005775], [8.206067, 2.057698, 2.060969], [10.225112, 0.002503, 2.096204], [10.225112, 2.092932, 0.005775], [8.197807, 0.002503, 4.12351], [8.210146, 2.058566, 6.162975], [10.260796, 0.002503, 6.162975], [10.260347, 2.057698, 4.11525], [8.197807, 0.002503, 8.20244], [8.206067, 2.057698, 10.264981], [10.225112, 0.002503, 10.229746], [10.260347, 2.057698, 8.210701], [8.197807, 4.120238, 0.005775], [8.210146, 6.159703, 2.061837], [10.260347, 4.111978, 2.060969], [10.260796, 6.159703, 0.005775], [8.209863, 4.108181, 4.111453], [8.209233, 6.159703, 6.162975], [10.259479, 4.107899, 6.162975], [10.259479, 6.159703, 4.111171], [8.209863, 4.108181, 8.214497], [8.210146, 6.159703, 10.264113], [10.260347, 4.111978, 10.264981], [10.259479, 6.159703, 8.21478], [8.197807, 8.199168, 0.005775], [8.206067, 10.261709, 2.060969], [10.260347, 8.207429, 2.060969], [10.225112, 10.226474, 0.005775], [8.209863, 8.211225, 4.111453], [8.210146, 10.260841, 6.162975], [10.259479, 8.211508, 6.162975], [10.260347, 10.261709, 4.11525], [8.209863, 8.211225, 8.214497], [8.206067, 10.261709, 10.264981], [10.260347, 8.207429, 10.264981], [10.260347, 10.261709, 8.210701]]}, "relaxed_by_dft_angstrom": {"symbols": ["Cl", "Ag", "Ag", "Ag", "Ag", "Ag", "Ag", "Ag", "Ag", "Ag", "Ag", "Ag", "Ag", "Ag", "Ag", "Ag", "Ag", "Ag", "Ag", "Ag", "Ag", "Ag", "Ag", "Ag", "Ag", "Ag", "Ag", "Ag", "Ag", "Ag", "Ag", "Ag", "Ag", "Ag", "Ag", "Ag", "Ag", "Ag", "Ag", "Ag", "Ag", "Ag", "Ag", "Ag", "Ag", "Ag", "Ag", "Ag", "Ag", "Ag", "Ag", "Ag", "Ag", "Ag", "Ag", "Ag", "Ag", "Ag", "Ag", "Ag", "Ag", "Ag", "Ag", "Ag", "Ag", "Ag", "Ag", "Ag", "Ag", "Ag", "Ag", "Ag", "Ag", "Ag", "Ag", "Ag", "Ag", "Ag", "Ag", "Ag", "Ag", "Ag", "Ag", "Ag", "Ag", "Ag", "Ag", "Ag", "Ag", "Ag", "Ag", "Ag", "Ag", "Ag", "Ag", "Ag", "Ag", "Ag", "Ag", "Ag", "Ag", "Ag", "Ag", "Ag", "Ag", "Ag", "Ag", "Ag"], "cell": [[12.3144, 0.0, 0.0], [0.0, 12.3144, 0.0], [0.0, 0.0, 12.3144]], "positions": [[0.001141, 0.002503, 0.005775], [0.001141, 2.092932, 2.096204], [2.09157, 0.002503, 2.096204], [2.09157, 2.092932, 0.005775], [0.001141, 0.002503, 4.115753], [0.001141, 2.057249, 6.162975], [2.055887, 0.002503, 6.162975], [2.056336, 2.057698, 4.11525], [0.001141, 0.002503, 8.210197], [0.001141, 2.092932, 10.229746], [2.09157, 0.002503, 10.229746], [2.056336, 2.057698, 8.210701], [0.001141, 4.112481, 0.005775], [0.001141, 6.159703, 2.060521], [2.056336, 4.111978, 2.060969], [2.055887, 6.159703, 0.005775], [0.001141, 4.120238, 4.12351], [0.001141, 6.159703, 6.162975], [2.057204, 4.107899, 6.162975], [2.057204, 6.159703, 4.111171], [0.001141, 4.120238, 8.20244], [0.001141, 6.159703, 10.265429], [2.056336, 4.111978, 10.264981], [2.057204, 6.159703, 8.21478], [0.001141, 8.206925, 0.005775], [0.001141, 10.226474, 2.096204], [2.056336, 8.207429, 2.060969], [2.09157, 10.226474, 0.005775], [0.001141, 8.199168, 4.12351], [0.001141, 10.262157, 6.162975], [2.057204, 8.211508, 6.162975], [2.056336, 10.261709, 4.11525], [0.001141, 8.199168, 8.20244], [0.001141, 10.226474, 10.229746], [2.056336, 8.207429, 10.264981], [2.056336, 10.261709, 8.210701], [4.111119, 0.002503, 0.005775], [4.110616, 2.057698, 2.060969], [6.158341, 0.002503, 2.060521], [6.158341, 2.057249, 0.005775], [4.118876, 0.002503, 4.12351], [4.106537, 2.058566, 6.162975], [6.158341, 0.002503, 6.162975], [6.158341, 2.058566, 4.111171], [4.118876, 0.002503, 8.20244], [4.110616, 2.057698, 10.264981], [6.158341, 0.002503, 10.265429], [6.158341, 2.058566, 8.21478], [4.118876, 4.120238, 0.005775], [4.106537, 6.159703, 2.061837], [6.158341, 4.107899, 2.061837], [6.158341, 6.159703, 0.005775], [4.106819, 4.108181, 4.111453], [4.10745, 6.159703, 6.162975], [6.158341, 4.108812, 6.162975], [6.158341, 6.159703, 4.112083], [4.106819, 4.108181, 8.214497], [4.106537, 6.159703, 10.264113], [6.158341, 4.107899, 10.264113], [6.158341, 6.159703, 8.213867], [4.118876, 8.199168, 0.005775], [4.110616, 10.261709, 2.060969], [6.158341, 8.211508, 2.061837], [6.158341, 10.262157, 0.005775], [4.106819, 8.211225, 4.111453], [4.106537, 10.260841, 6.162975], [6.158341, 8.210595, 6.162975], [6.158341, 10.260841, 4.111171], [4.106819, 8.211225, 8.214497], [4.110616, 10.261709, 10.264981], [6.158341, 8.211508, 10.264113], [6.158341, 10.260841, 8.21478], [8.205563, 0.002503, 0.005775], [8.206067, 2.057698, 2.060969], [10.225112, 0.002503, 2.096204], [10.225112, 2.092932, 0.005775], [8.197806, 0.002503, 4.12351], [8.210146, 2.058566, 6.162975], [10.260795, 0.002503, 6.162975], [10.260347, 2.057698, 4.11525], [8.197806, 0.002503, 8.20244], [8.206067, 2.057698, 10.264981], [10.225112, 0.002503, 10.229746], [10.260347, 2.057698, 8.210701], [8.197806, 4.120238, 0.005775], [8.210146, 6.159703, 2.061837], [10.260347, 4.111978, 2.060969], [10.260795, 6.159703, 0.005775], [8.209863, 4.108181, 4.111453], [8.209233, 6.159703, 6.162975], [10.259479, 4.107899, 6.162975], [10.259479, 6.159703, 4.111171], [8.209863, 4.108181, 8.214497], [8.210146, 6.159703, 10.264113], [10.260347, 4.111978, 10.264981], [10.259479, 6.159703, 8.21478], [8.197806, 8.199168, 0.005775], [8.206067, 10.261709, 2.060969], [10.260347, 8.207429, 2.060969], [10.225112, 10.226474, 0.005775], [8.209863, 8.211225, 4.111453], [8.210146, 10.260841, 6.162975], [10.259479, 8.211508, 6.162975], [10.260347, 10.261709, 4.11525], [8.209863, 8.211225, 8.214497], [8.206067, 10.261709, 10.264981], [10.260347, 8.207429, 10.264981], [10.260347, 10.261709, 8.210701]]}}, {"cell": "clean Σ5(210) tilt boundary", "dft_version": "0.2.0", "k_mesh": [4, 4, 2], "energy_eV": -669141.2362920506, "stress_GPa": [[1.3057, 0.0132, -0.051], [0.0132, 1.2014, -0.0034], [-0.051, -0.0034, -0.1308]], "total_site_moment_bohr_magnetons": 0.0, "start_made_by": "relaxation in the learned potential PET-OMat", "start_angstrom": {"symbols": ["Ag", "Ag", "Ag", "Ag", "Ag", "Ag", "Ag", "Ag", "Ag", "Ag", "Ag", "Ag", "Ag", "Ag", "Ag", "Ag", "Ag", "Ag", "Ag", "Ag", "Ag", "Ag", "Ag", "Ag", "Ag", "Ag", "Ag", "Ag", "Ag", "Ag", "Ag", "Ag", "Ag", "Ag", "Ag", "Ag", "Ag", "Ag", "Ag", "Ag", "Ag", "Ag", "Ag", "Ag", "Ag", "Ag", "Ag", "Ag", "Ag", "Ag", "Ag", "Ag", "Ag", "Ag", "Ag", "Ag", "Ag", "Ag", "Ag", "Ag", "Ag", "Ag", "Ag", "Ag", "Ag", "Ag", "Ag", "Ag", "Ag", "Ag", "Ag", "Ag", "Ag", "Ag", "Ag", "Ag", "Ag", "Ag", "Ag", "Ag", "Ag", "Ag", "Ag", "Ag", "Ag", "Ag", "Ag", "Ag"], "cell": [[8.2096, 0.0, 0.0], [0.0, 9.178612, 0.0], [-2.086607, -0.99435, 21.018016]], "positions": [[4.089024, 8.256293, 16.627989], [6.142003, 0.903099, 17.234686], [4.088238, 2.681106, 18.264628], [4.086568, -0.025591, 19.234458], [6.138613, 1.785437, 20.091038], [6.138216, -0.969937, 21.029287], [2.067226, 1.858345, 0.949521], [4.119271, 3.669373, 1.806101], [4.117601, 0.962676, 2.775931], [2.063837, 2.740683, 3.805873], [2.064415, -0.023205, 4.41257], [4.09485, 1.889257, 15.314004], [6.152598, 3.696164, 14.006377], [2.047159, 0.931087, 13.394127], [4.10083, 2.707846, 12.372194], [4.102263, 0.012988, 11.399989], [2.05052, 1.821891, 10.520279], [4.103576, 3.630794, 9.64057], [4.10501, 0.935936, 8.668365], [6.158681, 2.712695, 7.646432], [2.053241, -0.052382, 7.034182], [4.11099, 1.754525, 5.726555], [6.141424, 3.666987, 16.627989], [-0.015197, 5.492405, 17.234686], [6.140638, 7.270412, 18.264628], [6.138968, 4.563715, 19.234458], [-0.018587, 6.374743, 20.091038], [-0.018984, 3.619369, 21.029287], [4.119626, 6.447651, 0.949521], [6.171671, 8.258678, 1.806101], [6.170001, 5.551982, 2.775931], [4.116237, 7.329989, 3.805873], [4.116815, 4.566101, 4.41257], [6.14725, 6.478562, 15.314004], [-0.004602, 8.28547, 14.006377], [4.099559, 5.520393, 13.394127], [6.15323, 7.297152, 12.372194], [6.154663, 4.602294, 11.399989], [4.10292, 6.411197, 10.520279], [6.155976, 8.2201, 9.64057], [6.15741, 5.525242, 8.668365], [0.001481, 7.302001, 7.646432], [4.105641, 4.536924, 7.034182], [6.16339, 6.343831, 5.726555], [-0.015776, 8.256293, 16.627989], [2.037203, 0.903099, 17.234686], [-0.016562, 2.681106, 18.264628], [-0.018232, -0.025591, 19.234458], [2.033813, 1.785437, 20.091038], [2.033416, -0.969937, 21.029287], [6.172026, 1.858345, 0.949521], [0.014471, 3.669373, 1.806101], [0.012801, 0.962676, 2.775931], [6.168637, 2.740683, 3.805873], [6.169215, -0.023205, 4.41257], [-0.00995, 1.889257, 15.314004], [2.047798, 3.696164, 14.006377], [6.151959, 0.931087, 13.394127], [-0.00397, 2.707846, 12.372194], [-0.002537, 0.012988, 11.399989], [6.15532, 1.821891, 10.520279], [-0.001224, 3.630794, 9.64057], [0.00021, 0.935936, 8.668365], [2.053881, 2.712695, 7.646432], [6.158041, -0.052382, 7.034182], [0.00619, 1.754525, 5.726555], [2.036624, 3.666987, 16.627989], [4.089603, 5.492405, 17.234686], [2.035838, 7.270412, 18.264628], [2.034168, 4.563715, 19.234458], [4.086213, 6.374743, 20.091038], [4.085816, 3.619369, 21.029287], [0.014826, 6.447651, 0.949521], [2.066871, 8.258678, 1.806101], [2.065201, 5.551982, 2.775931], [0.011437, 7.329989, 3.805873], [0.012015, 4.566101, 4.41257], [2.04245, 6.478562, 15.314004], [4.100198, 8.28547, 14.006377], [-0.005241, 5.520393, 13.394127], [2.04843, 7.297152, 12.372194], [2.049863, 4.602294, 11.399989], [-0.00188, 6.411197, 10.520279], [2.051176, 8.2201, 9.64057], [2.05261, 5.525242, 8.668365], [4.106281, 7.302001, 7.646432], [0.000841, 4.536924, 7.034182], [2.05859, 6.343831, 5.726555]]}, "relaxed_by_dft_angstrom": {"symbols": ["Ag", "Ag", "Ag", "Ag", "Ag", "Ag", "Ag", "Ag", "Ag", "Ag", "Ag", "Ag", "Ag", "Ag", "Ag", "Ag", "Ag", "Ag", "Ag", "Ag", "Ag", "Ag", "Ag", "Ag", "Ag", "Ag", "Ag", "Ag", "Ag", "Ag", "Ag", "Ag", "Ag", "Ag", "Ag", "Ag", "Ag", "Ag", "Ag", "Ag", "Ag", "Ag", "Ag", "Ag", "Ag", "Ag", "Ag", "Ag", "Ag", "Ag", "Ag", "Ag", "Ag", "Ag", "Ag", "Ag", "Ag", "Ag", "Ag", "Ag", "Ag", "Ag", "Ag", "Ag", "Ag", "Ag", "Ag", "Ag", "Ag", "Ag", "Ag", "Ag", "Ag", "Ag", "Ag", "Ag", "Ag", "Ag", "Ag", "Ag", "Ag", "Ag", "Ag", "Ag", "Ag", "Ag", "Ag", "Ag"], "cell": [[8.2096, 0.0, 0.0], [0.0, 9.178612, 0.0], [-2.086607, -0.99435, 21.018016]], "positions": [[4.089024, 8.256293, 16.627989], [6.142003, 0.903099, 17.234686], [4.088238, 2.681106, 18.264628], [4.086568, -0.025591, 19.234458], [6.138613, 1.785437, 20.091038], [6.138216, -0.969937, 21.029287], [2.067226, 1.858345, 0.949521], [4.119271, 3.669373, 1.806101], [4.117601, 0.962676, 2.775931], [2.063837, 2.740683, 3.805873], [2.064415, -0.023205, 4.41257], [4.09485, 1.889257, 15.314004], [6.152598, 3.696164, 14.006377], [2.047159, 0.931087, 13.394127], [4.10083, 2.707846, 12.372194], [4.102263, 0.012988, 11.399989], [2.05052, 1.821891, 10.520279], [4.103576, 3.630794, 9.64057], [4.10501, 0.935936, 8.668365], [6.158681, 2.712695, 7.646432], [2.053241, -0.052382, 7.034182], [4.11099, 1.754525, 5.726555], [6.141424, 3.666987, 16.627989], [-0.015197, 5.492405, 17.234686], [6.140638, 7.270412, 18.264628], [6.138968, 4.563715, 19.234458], [-0.018587, 6.374743, 20.091038], [-0.018984, 3.619369, 21.029287], [4.119626, 6.447651, 0.949521], [6.171671, 8.258679, 1.806101], [6.170001, 5.551982, 2.775931], [4.116237, 7.329989, 3.805873], [4.116815, 4.566101, 4.41257], [6.14725, 6.478563, 15.314004], [-0.004602, 8.28547, 14.006377], [4.099559, 5.520393, 13.394127], [6.15323, 7.297152, 12.372194], [6.154663, 4.602294, 11.399989], [4.10292, 6.411197, 10.520279], [6.155976, 8.2201, 9.64057], [6.15741, 5.525242, 8.668365], [0.001481, 7.302001, 7.646432], [4.105641, 4.536924, 7.034182], [6.16339, 6.343831, 5.726555], [-0.015776, 8.256293, 16.627989], [2.037203, 0.903099, 17.234686], [-0.016562, 2.681106, 18.264628], [-0.018232, -0.025591, 19.234458], [2.033813, 1.785437, 20.091038], [2.033416, -0.969937, 21.029287], [6.172026, 1.858345, 0.949521], [0.014471, 3.669373, 1.806101], [0.012801, 0.962676, 2.775931], [6.168637, 2.740683, 3.805873], [6.169215, -0.023205, 4.41257], [-0.00995, 1.889257, 15.314004], [2.047798, 3.696164, 14.006377], [6.151959, 0.931087, 13.394127], [-0.00397, 2.707846, 12.372194], [-0.002537, 0.012988, 11.399989], [6.15532, 1.821891, 10.520279], [-0.001224, 3.630794, 9.64057], [0.00021, 0.935936, 8.668365], [2.053881, 2.712695, 7.646432], [6.158041, -0.052382, 7.034182], [0.00619, 1.754525, 5.726555], [2.036624, 3.666987, 16.627989], [4.089603, 5.492405, 17.234686], [2.035838, 7.270412, 18.264628], [2.034168, 4.563715, 19.234458], [4.086213, 6.374743, 20.091038], [4.085816, 3.619369, 21.029287], [0.014826, 6.447651, 0.949521], [2.066871, 8.258679, 1.806101], [2.065201, 5.551982, 2.775931], [0.011437, 7.329989, 3.805873], [0.012015, 4.566101, 4.41257], [2.04245, 6.478563, 15.314004], [4.100198, 8.28547, 14.006377], [-0.005241, 5.520393, 13.394127], [2.04843, 7.297152, 12.372194], [2.049863, 4.602294, 11.399989], [-0.00188, 6.411197, 10.520279], [2.051176, 8.2201, 9.64057], [2.05261, 5.525242, 8.668365], [4.106281, 7.302001, 7.646432], [0.000841, 4.536924, 7.034182], [2.05859, 6.343831, 5.726555]]}}, {"cell": "Σ5(210) tilt boundary with one Cl", "site": "in place of one Ag, 0.3 Å from site 1, with like sites only 2.62 Å apart, 10 neighbours at 2.52–3.38 Å and the next at 3.82", "energy_from_the_grain_eV": -0.677, "k_mesh": [4, 4, 2], "energy_eV": -662621.5094775864, "stress_GPa": [[0.9638, 0.0065, -0.0402], [0.0065, 0.721, -0.0867], [-0.0402, -0.0867, -0.3242]], "total_site_moment_bohr_magnetons": 0.0, "start_made_by": "relaxation in the learned potential PET-OMat", "start_angstrom": {"symbols": ["Ag", "Ag", "Ag", "Ag", "Ag", "Ag", "Ag", "Ag", "Ag", "Ag", "Ag", "Ag", "Ag", "Ag", "Ag", "Ag", "Ag", "Ag", "Ag", "Ag", "Ag", "Ag", "Ag", "Ag", "Ag", "Ag", "Ag", "Ag", "Ag", "Ag", "Ag", "Ag", "Ag", "Ag", "Ag", "Ag", "Ag", "Ag", "Ag", "Ag", "Ag", "Ag", "Ag", "Ag", "Cl", "Ag", "Ag", "Ag", "Ag", "Ag", "Ag", "Ag", "Ag", "Ag", "Ag", "Ag", "Ag", "Ag", "Ag", "Ag", "Ag", "Ag", "Ag", "Ag", "Ag", "Ag", "Ag", "Ag", "Ag", "Ag", "Ag", "Ag", "Ag", "Ag", "Ag", "Ag", "Ag", "Ag", "Ag", "Ag", "Ag", "Ag", "Ag", "Ag", "Ag", "Ag", "Ag", "Ag"], "cell": [[8.2096, 0.0, 0.0], [0.0, 9.178612, 0.0], [-2.086607, -0.99435, 21.018016]], "positions": [[4.086601, 8.290435, 16.622858], [6.086584, 1.006793, 17.301993], [4.08825, 2.761161, 18.314235], [4.08688, 0.018985, 19.238922], [6.143108, 1.84641, 20.113394], [6.139474, -0.91303, 21.035747], [2.067308, 1.912265, 0.982746], [4.123445, 3.719303, 1.82205], [4.121044, 1.011685, 2.784559], [2.063844, 2.788361, 3.83237], [2.065397, 0.026951, 4.417723], [4.095784, 1.835243, 15.311123], [6.091985, 3.626266, 13.994031], [2.028253, 0.866645, 13.40079], [4.101252, 2.615904, 12.335962], [4.102694, -0.066539, 11.389551], [2.041915, 1.749131, 10.519911], [4.103236, 3.56637, 9.631708], [4.103154, 0.875331, 8.673967], [6.158477, 2.659313, 7.656211], [2.050221, -0.099877, 7.034549], [4.110298, 1.747581, 5.738111], [6.11692, 3.733083, 16.634143], [-0.017194, 5.535912, 17.218414], [6.149664, 7.317178, 18.277751], [6.150309, 4.628955, 19.252241], [-0.017944, 6.427188, 20.104458], [-0.018289, 3.676117, 21.059933], [4.118997, 6.500785, 0.975986], [6.171304, 8.31365, 1.817034], [6.170377, 5.603088, 2.793357], [4.11741, 7.379101, 3.831035], [4.117214, 4.613185, 4.422236], [5.993851, 6.318488, 15.259939], [-0.002465, 8.155589, 14.050627], [4.100158, 5.453899, 13.251904], [6.173288, 7.23314, 12.373161], [6.163104, 4.534342, 11.377565], [4.102997, 6.359794, 10.488835], [6.168895, 8.159809, 9.638174], [6.159121, 5.472821, 8.6595], [0.000133, 7.249822, 7.642838], [4.103917, 4.486897, 7.037785], [6.164273, 6.337675, 5.733529], [-0.019355, 8.511244, 16.524031], [2.090423, 1.009675, 17.299743], [-0.015804, 2.761897, 18.287641], [-0.017279, 0.037349, 19.281394], [2.03087, 1.846547, 20.114214], [2.032927, -0.913771, 21.035016], [6.17149, 1.912505, 0.958679], [0.009929, 3.719201, 1.820507], [0.010586, 1.011899, 2.785066], [6.169863, 2.787895, 3.832931], [6.168947, 0.025271, 4.41965], [-0.008688, 2.174463, 15.291399], [2.108869, 3.625042, 13.994734], [6.17269, 0.867354, 13.399986], [-0.003488, 2.650983, 12.373511], [-0.002572, -0.063205, 11.446339], [6.163322, 1.749182, 10.519085], [-0.001581, 3.56416, 9.635648], [-0.000325, 0.869855, 8.683626], [2.051631, 2.659335, 7.656894], [6.157289, -0.098732, 7.037174], [0.00605, 1.742836, 5.739343], [2.061304, 3.737077, 16.634593], [4.089952, 5.553183, 17.324039], [2.024618, 7.316468, 18.276941], [2.025199, 4.629391, 19.252956], [4.087331, 6.434824, 20.123272], [4.086029, 3.684126, 21.0505], [0.015583, 6.500664, 0.975512], [2.067157, 8.308237, 1.81886], [2.0664, 5.603423, 2.794524], [0.011398, 7.38063, 3.827868], [0.01258, 4.614636, 4.419538], [2.196546, 6.319903, 15.257369], [4.100809, 8.223772, 13.993636], [-0.004746, 5.4136, 13.417964], [2.029781, 7.234009, 12.371851], [2.040903, 4.534118, 11.377895], [-0.001957, 6.342769, 10.514898], [2.037889, 8.159433, 9.636794], [2.048495, 5.472543, 8.659707], [4.105023, 7.254151, 7.644181], [-0.000621, 4.480256, 7.034488], [2.057525, 6.337883, 5.732906]]}, "relaxed_by_dft_angstrom": {"symbols": ["Ag", "Ag", "Ag", "Ag", "Ag", "Ag", "Ag", "Ag", "Ag", "Ag", "Ag", "Ag", "Ag", "Ag", "Ag", "Ag", "Ag", "Ag", "Ag", "Ag", "Ag", "Ag", "Ag", "Ag", "Ag", "Ag", "Ag", "Ag", "Ag", "Ag", "Ag", "Ag", "Ag", "Ag", "Ag", "Ag", "Ag", "Ag", "Ag", "Ag", "Ag", "Ag", "Ag", "Ag", "Cl", "Ag", "Ag", "Ag", "Ag", "Ag", "Ag", "Ag", "Ag", "Ag", "Ag", "Ag", "Ag", "Ag", "Ag", "Ag", "Ag", "Ag", "Ag", "Ag", "Ag", "Ag", "Ag", "Ag", "Ag", "Ag", "Ag", "Ag", "Ag", "Ag", "Ag", "Ag", "Ag", "Ag", "Ag", "Ag", "Ag", "Ag", "Ag", "Ag", "Ag", "Ag", "Ag", "Ag"], "cell": [[8.2096, 0.0, 0.0], [0.0, 9.178612, 0.0], [-2.086607, -0.99435, 21.018016]], "positions": [[4.088189, 8.282397, 16.620547], [6.078547, 1.003552, 17.293992], [4.087267, 2.761623, 18.303954], [4.085972, 0.010347, 19.237988], [6.142669, 1.839671, 20.10923], [6.138057, -0.917538, 21.041505], [2.066327, 1.915246, 0.992801], [4.127715, 3.72049, 1.821786], [4.122054, 1.016493, 2.789276], [2.064616, 2.799717, 3.840961], [2.065802, 0.037694, 4.421771], [4.095681, 1.828971, 15.303707], [6.095577, 3.615736, 13.993544], [2.023881, 0.856253, 13.40509], [4.101637, 2.61268, 12.336824], [4.101414, -0.069331, 11.388336], [2.045461, 1.746293, 10.520803], [4.103432, 3.565935, 9.63168], [4.102914, 0.877979, 8.668198], [6.159127, 2.667281, 7.644482], [2.049866, -0.093103, 7.03263], [4.108833, 1.767128, 5.732506], [6.126574, 3.730991, 16.628584], [-0.018266, 5.532511, 17.222429], [6.145817, 7.308962, 18.280471], [6.148381, 4.62317, 19.251433], [-0.018472, 6.421437, 20.106371], [-0.018115, 3.673299, 21.059734], [4.119804, 6.498703, 0.980063], [6.171337, 8.311938, 1.822442], [6.170679, 5.608069, 2.800153], [4.11832, 7.3929, 3.843818], [4.114424, 4.625678, 4.424648], [6.003184, 6.304956, 15.261107], [-0.002352, 8.134382, 14.046966], [4.100985, 5.442701, 13.267805], [6.171564, 7.22947, 12.372903], [6.162332, 4.535831, 11.37514], [4.100208, 6.359054, 10.489864], [6.169216, 8.158645, 9.640366], [6.156827, 5.476548, 8.65566], [0.000924, 7.259184, 7.631913], [4.104636, 4.493122, 7.033515], [6.166044, 6.351249, 5.732341], [-0.015813, 8.535846, 16.530384], [2.097822, 1.006831, 17.290139], [-0.016692, 2.752058, 18.286557], [-0.018711, 0.028813, 19.298003], [2.029513, 1.840587, 20.110147], [2.033026, -0.916229, 21.041021], [6.172266, 1.909304, 0.965199], [0.005835, 3.72134, 1.819873], [0.009609, 1.01455, 2.788599], [6.169676, 2.801746, 3.846507], [6.169309, 0.037958, 4.426264], [-0.008431, 2.167053, 15.281784], [2.106261, 3.613781, 13.996772], [6.178134, 0.856239, 13.405189], [-0.004517, 2.65021, 12.367209], [-0.002851, -0.06379, 11.444253], [6.160259, 1.746294, 10.518537], [-0.001672, 3.563238, 9.635388], [0.000279, 0.871182, 8.682862], [2.051604, 2.667691, 7.645651], [6.158352, -0.092719, 7.037745], [0.010598, 1.758151, 5.735518], [2.050053, 3.736566, 16.631096], [4.0898, 5.548678, 17.302584], [2.029217, 7.308434, 18.280322], [2.024922, 4.623692, 19.254566], [4.086414, 6.428111, 20.123817], [4.085367, 3.676269, 21.04879], [0.014271, 6.49848, 0.977323], [2.067343, 8.307498, 1.822819], [2.065528, 5.609599, 2.795521], [0.011755, 7.394255, 3.840137], [0.016364, 4.625122, 4.421968], [2.186258, 6.305423, 15.255523], [4.101615, 8.218828, 13.997147], [-0.004231, 5.401837, 13.418225], [2.031529, 7.231022, 12.372129], [2.041473, 4.534026, 11.374887], [0.000226, 6.341763, 10.509134], [2.037457, 8.160929, 9.638954], [2.049974, 5.475162, 8.653696], [4.104592, 7.26354, 7.636069], [-0.001568, 4.488716, 7.030495], [2.056933, 6.354889, 5.731718]]}}, {"cell": "Σ5(210) tilt boundary with one Cl", "site": "in place of one Ag, 0.6 Å from site 2, 5 neighbours at 2.75–2.86 Å and the next at 3.20", "energy_from_the_grain_eV": -0.459, "k_mesh": [4, 4, 2], "energy_eV": -662621.2874342552, "stress_GPa": [[0.8443, 0.0098, -0.0421], [0.0098, 0.8812, -0.1375], [-0.0421, -0.1375, -0.4633]], "total_site_moment_bohr_magnetons": 0.0, "start_made_by": "relaxation in the learned potential PET-OMat", "start_angstrom": {"symbols": ["Ag", "Ag", "Ag", "Ag", "Ag", "Ag", "Ag", "Ag", "Ag", "Ag", "Ag", "Ag", "Ag", "Ag", "Ag", "Ag", "Ag", "Ag", "Ag", "Ag", "Ag", "Ag", "Ag", "Ag", "Ag", "Ag", "Ag", "Ag", "Ag", "Ag", "Ag", "Ag", "Ag", "Ag", "Ag", "Ag", "Ag", "Ag", "Ag", "Ag", "Ag", "Ag", "Ag", "Ag", "Ag", "Ag", "Ag", "Ag", "Ag", "Ag", "Ag", "Ag", "Ag", "Ag", "Ag", "Ag", "Ag", "Cl", "Ag", "Ag", "Ag", "Ag", "Ag", "Ag", "Ag", "Ag", "Ag", "Ag", "Ag", "Ag", "Ag", "Ag", "Ag", "Ag", "Ag", "Ag", "Ag", "Ag", "Ag", "Ag", "Ag", "Ag", "Ag", "Ag", "Ag", "Ag", "Ag", "Ag"], "cell": [[8.2096, 0.0, 0.0], [0.0, 9.178612, 0.0], [-2.086607, -0.99435, 21.018016]], "positions": [[4.076865, 8.322216, 16.611041], [6.141186, 0.964314, 17.335127], [4.085141, 2.762441, 18.296102], [4.084727, 0.031947, 19.235272], [6.139388, 1.851574, 20.120306], [6.138441, -0.912592, 21.02471], [2.067387, 1.911825, 0.955782], [4.118906, 3.72311, 1.818212], [4.119265, 1.012141, 2.769834], [2.064698, 2.789104, 3.816291], [2.064737, 0.024085, 4.396792], [3.972969, 2.006808, 15.425548], [6.155128, 3.6754, 14.001701], [2.046935, 0.85578, 13.38993], [4.106403, 2.646807, 12.344984], [4.087253, -0.063405, 11.356649], [2.050981, 1.750567, 10.523277], [4.101419, 3.562346, 9.628328], [4.103129, 0.879442, 8.648612], [6.158541, 2.66233, 7.603232], [2.052038, -0.100554, 7.0105], [4.101911, 1.743498, 5.719731], [6.140081, 3.728448, 16.645761], [-0.017665, 5.562424, 17.246597], [6.140529, 7.332645, 18.246793], [6.139901, 4.634197, 19.253033], [-0.02102, 6.434639, 20.095555], [-0.018555, 3.682295, 21.046607], [4.11988, 6.505358, 0.963339], [6.170819, 8.312025, 1.802529], [6.170573, 5.604529, 2.782798], [4.117914, 7.379643, 3.819978], [4.116663, 4.61489, 4.41637], [6.148431, 6.412981, 15.3122], [-0.003972, 8.165617, 13.965449], [4.08579, 5.433109, 13.378934], [6.153362, 7.172883, 12.323602], [6.154804, 4.500332, 11.369401], [4.102746, 6.349189, 10.504004], [6.155351, 8.157423, 9.62175], [6.15663, 5.464535, 8.649846], [0.000827, 7.245331, 7.627062], [4.093976, 4.480398, 7.031625], [6.163834, 6.328873, 5.72274], [-0.005105, 8.320819, 16.61029], [2.036098, 0.963632, 17.305748], [-0.01331, 2.762758, 18.295295], [-0.014506, 0.031962, 19.235125], [2.034253, 1.850288, 20.115685], [2.033851, -0.913932, 21.023889], [6.171108, 1.912956, 0.955286], [0.014233, 3.722664, 1.818347], [0.011875, 1.012467, 2.772218], [6.168357, 2.789203, 3.821191], [6.168854, 0.027765, 4.40314], [0.108005, 2.008478, 15.423516], [2.046169, 3.620253, 13.993032], [6.150908, 0.821548, 14.005804], [-0.009158, 2.645962, 12.340615], [0.013397, -0.064583, 11.354567], [6.154956, 1.746261, 10.474253], [0.000849, 3.562928, 9.626506], [0.000897, 0.878763, 8.648239], [2.052459, 2.653493, 7.659877], [6.156724, -0.107742, 7.019626], [0.014731, 1.743647, 5.720154], [2.036881, 3.773583, 16.63608], [4.091434, 5.563451, 17.244953], [2.035739, 7.324707, 18.266547], [2.03529, 4.631909, 19.252649], [4.090701, 6.434844, 20.095944], [4.086078, 3.682796, 21.046192], [0.014449, 6.506514, 0.966193], [2.067396, 8.310721, 1.800088], [2.065758, 5.605865, 2.782821], [0.010339, 7.379818, 3.820346], [0.012424, 4.613745, 4.415316], [2.042004, 6.497868, 15.305896], [4.099436, 8.163923, 13.966422], [0.009488, 5.434793, 13.376268], [2.049196, 7.243084, 12.347591], [2.04987, 4.548629, 11.387632], [-0.000937, 6.349253, 10.502409], [2.052288, 8.144559, 9.590774], [2.051894, 5.460715, 8.666876], [4.105335, 7.245137, 7.626222], [0.010716, 4.481838, 7.030217], [2.058452, 6.332994, 5.722067]]}, "relaxed_by_dft_angstrom": {"symbols": ["Ag", "Ag", "Ag", "Ag", "Ag", "Ag", "Ag", "Ag", "Ag", "Ag", "Ag", "Ag", "Ag", "Ag", "Ag", "Ag", "Ag", "Ag", "Ag", "Ag", "Ag", "Ag", "Ag", "Ag", "Ag", "Ag", "Ag", "Ag", "Ag", "Ag", "Ag", "Ag", "Ag", "Ag", "Ag", "Ag", "Ag", "Ag", "Ag", "Ag", "Ag", "Ag", "Ag", "Ag", "Ag", "Ag", "Ag", "Ag", "Ag", "Ag", "Ag", "Ag", "Ag", "Ag", "Ag", "Ag", "Ag", "Cl", "Ag", "Ag", "Ag", "Ag", "Ag", "Ag", "Ag", "Ag", "Ag", "Ag", "Ag", "Ag", "Ag", "Ag", "Ag", "Ag", "Ag", "Ag", "Ag", "Ag", "Ag", "Ag", "Ag", "Ag", "Ag", "Ag", "Ag", "Ag", "Ag", "Ag"], "cell": [[8.2096, 0.0, 0.0], [0.0, 9.178612, 0.0], [-2.086607, -0.99435, 21.018016]], "positions": [[4.076865, 8.322216, 16.611041], [6.141186, 0.964314, 17.335127], [4.085141, 2.762441, 18.296102], [4.084727, 0.031947, 19.235272], [6.139388, 1.851574, 20.120306], [6.138441, -0.912592, 21.02471], [2.067387, 1.911825, 0.955782], [4.118906, 3.72311, 1.818212], [4.119265, 1.012141, 2.769834], [2.064698, 2.789104, 3.816291], [2.064737, 0.024085, 4.396792], [3.972969, 2.006808, 15.425548], [6.155128, 3.6754, 14.001701], [2.046935, 0.85578, 13.38993], [4.106403, 2.646807, 12.344984], [4.087253, -0.063405, 11.356649], [2.050981, 1.750567, 10.523277], [4.101419, 3.562346, 9.628328], [4.103129, 0.879442, 8.648612], [6.158541, 2.66233, 7.603232], [2.052038, -0.100554, 7.0105], [4.101911, 1.743498, 5.719731], [6.140081, 3.728448, 16.645761], [-0.017665, 5.562424, 17.246597], [6.140529, 7.332645, 18.246793], [6.139901, 4.634197, 19.253033], [-0.02102, 6.434639, 20.095555], [-0.018555, 3.682295, 21.046607], [4.11988, 6.505358, 0.963339], [6.170819, 8.312025, 1.802529], [6.170573, 5.604529, 2.782798], [4.117914, 7.379643, 3.819978], [4.116663, 4.61489, 4.41637], [6.148431, 6.412981, 15.3122], [-0.003972, 8.165617, 13.965449], [4.08579, 5.433109, 13.378934], [6.153362, 7.172883, 12.323602], [6.154804, 4.500332, 11.369401], [4.102746, 6.349189, 10.504004], [6.155351, 8.157423, 9.62175], [6.15663, 5.464535, 8.649846], [0.000827, 7.245331, 7.627062], [4.093976, 4.480398, 7.031625], [6.163834, 6.328873, 5.72274], [-0.005105, 8.320819, 16.61029], [2.036098, 0.963632, 17.305748], [-0.01331, 2.762758, 18.295295], [-0.014506, 0.031962, 19.235125], [2.034253, 1.850288, 20.115685], [2.033851, -0.913932, 21.023889], [6.171108, 1.912956, 0.955286], [0.014233, 3.722664, 1.818347], [0.011875, 1.012467, 2.772218], [6.168357, 2.789203, 3.821191], [6.168854, 0.027765, 4.40314], [0.108005, 2.008478, 15.423516], [2.046169, 3.620253, 13.993032], [6.150908, 0.821548, 14.005804], [-0.009158, 2.645962, 12.340615], [0.013397, -0.064583, 11.354567], [6.154956, 1.746261, 10.474253], [0.000849, 3.562928, 9.626506], [0.000897, 0.878763, 8.648239], [2.052459, 2.653493, 7.659877], [6.156724, -0.107742, 7.019626], [0.014731, 1.743647, 5.720154], [2.036881, 3.773583, 16.63608], [4.091434, 5.563451, 17.244953], [2.035739, 7.324707, 18.266547], [2.03529, 4.631909, 19.252649], [4.090701, 6.434844, 20.095944], [4.086078, 3.682796, 21.046192], [0.014449, 6.506514, 0.966193], [2.067396, 8.310721, 1.800088], [2.065758, 5.605865, 2.782821], [0.010339, 7.379818, 3.820346], [0.012424, 4.613745, 4.415316], [2.042004, 6.497868, 15.305896], [4.099436, 8.163923, 13.966422], [0.009488, 5.434793, 13.376268], [2.049196, 7.243084, 12.347591], [2.04987, 4.548629, 11.387632], [-0.000937, 6.349253, 10.502409], [2.052288, 8.144559, 9.590774], [2.051894, 5.460715, 8.666876], [4.105335, 7.245137, 7.626222], [0.010716, 4.481838, 7.030217], [2.058452, 6.332994, 5.722067]]}}, {"cell": "Σ5(210) tilt boundary with one Cl", "site": "in place of one Ag, 0.3 Å from site 3, 12 neighbours at 2.86–3.28 Å and the next at 4.11", "energy_from_the_grain_eV": -0.428, "k_mesh": [4, 4, 2], "energy_eV": -662621.2499857312, "stress_GPa": [[0.7775, 0.0064, -0.0353], [0.0064, 0.7239, 0.014], [-0.0353, 0.014, -0.6313]], "total_site_moment_bohr_magnetons": 0.0, "start_made_by": "relaxation in the learned potential PET-OMat", "start_angstrom": {"symbols": ["Ag", "Ag", "Ag", "Ag", "Ag", "Ag", "Ag", "Ag", "Ag", "Ag", "Ag", "Ag", "Ag", "Ag", "Ag", "Ag", "Ag", "Ag", "Ag", "Ag", "Ag", "Ag", "Ag", "Ag", "Ag", "Ag", "Ag", "Ag", "Ag", "Ag", "Ag", "Ag", "Ag", "Ag", "Ag", "Ag", "Ag", "Ag", "Ag", "Ag", "Ag", "Ag", "Ag", "Ag", "Ag", "Ag", "Ag", "Ag", "Ag", "Ag", "Ag", "Ag", "Ag", "Ag", "Ag", "Cl", "Ag", "Ag", "Ag", "Ag", "Ag", "Ag", "Ag", "Ag", "Ag", "Ag", "Ag", "Ag", "Ag", "Ag", "Ag", "Ag", "Ag", "Ag", "Ag", "Ag", "Ag", "Ag", "Ag", "Ag", "Ag", "Ag", "Ag", "Ag", "Ag", "Ag", "Ag", "Ag"], "cell": [[8.2096, 0.0, 0.0], [0.0, 9.178612, 0.0], [-2.086607, -0.99435, 21.018016]], "positions": [[4.086513, 8.265557, 16.633833], [6.111368, 0.893543, 17.362439], [4.085807, 2.684603, 18.302792], [4.085367, -0.04191, 19.274635], [6.138589, 1.791984, 20.129016], [6.13921, -0.968224, 21.053779], [2.065679, 1.867257, 0.975351], [4.117888, 3.68163, 1.827094], [4.116771, 0.978963, 2.787498], [2.064452, 2.763248, 3.828067], [2.062522, -0.000918, 4.417599], [4.097075, 1.86641, 15.320957], [6.108333, 3.717472, 14.000537], [2.081886, 0.931373, 13.27593], [4.103632, 2.716998, 12.346367], [4.105178, 0.003239, 11.369376], [2.048757, 1.831275, 10.491117], [4.105403, 3.638783, 9.629382], [4.105618, 0.947781, 8.658529], [6.16159, 2.723689, 7.635743], [2.057755, -0.042707, 7.032945], [4.112305, 1.768529, 5.72919], [6.097266, 3.677636, 16.648538], [-0.017006, 5.458583, 17.253954], [6.130922, 7.265059, 18.28855], [6.135219, 4.564296, 19.258959], [-0.019681, 6.377995, 20.109851], [-0.019591, 3.63722, 21.079187], [4.118391, 6.457733, 0.968096], [6.169311, 8.269466, 1.820298], [6.16827, 5.573134, 2.789649], [4.115709, 7.352931, 3.82079], [4.119879, 4.589255, 4.419862], [6.144373, 6.454886, 15.320756], [-0.001973, 8.211407, 13.990043], [4.102859, 5.557344, 13.379535], [6.151561, 7.300095, 12.358245], [6.155768, 4.607131, 11.389389], [4.105202, 6.410275, 10.51132], [6.159447, 8.220883, 9.62672], [6.158829, 5.532443, 8.663764], [0.001664, 7.316191, 7.641058], [4.106549, 4.546487, 7.034079], [6.164883, 6.361494, 5.731503], [-0.020304, 8.172536, 16.654879], [2.062004, 0.892719, 17.364182], [-0.019282, 2.729445, 18.341551], [-0.020291, -0.023728, 19.25439], [2.030354, 1.792309, 20.130243], [2.02878, -0.968647, 21.053412], [6.169172, 1.867372, 0.970564], [0.011819, 3.681558, 1.822968], [0.011838, 0.980343, 2.785848], [6.166653, 2.761362, 3.81658], [6.168941, 4.1e-05, 4.416292], [-0.001108, 1.567691, 15.314862], [2.098244, 3.719046, 13.999242], [6.123882, 0.931802, 13.277375], [-0.000392, 2.762358, 12.314882], [-0.000199, 0.018351, 11.38951], [6.161094, 1.831411, 10.492468], [0.000354, 3.644185, 9.606492], [0.001053, 0.940643, 8.652793], [2.051907, 2.723653, 7.633949], [6.153465, -0.041856, 7.032092], [0.004482, 1.766287, 5.722846], [2.073186, 3.673497, 16.647192], [4.084863, 5.515713, 17.252418], [2.039861, 7.266474, 18.28889], [2.036279, 4.564183, 19.257265], [4.085335, 6.369478, 20.111772], [4.083433, 3.627993, 21.056119], [0.012622, 6.457473, 0.96865], [2.065396, 8.270255, 1.821418], [2.065635, 5.574197, 2.800107], [0.010241, 7.352614, 3.816879], [0.007222, 4.587209, 4.411994], [2.044377, 6.458025, 15.32033], [4.103042, 8.301937, 14.009167], [-0.003544, 5.495811, 13.391252], [2.055806, 7.300115, 12.358792], [2.053018, 4.607251, 11.38841], [0.000487, 6.416341, 10.510999], [2.051519, 8.21958, 9.627404], [2.052623, 5.531453, 8.663405], [4.106192, 7.308316, 7.638838], [0.001414, 4.555188, 7.022567], [2.057229, 6.358797, 5.732264]]}, "relaxed_by_dft_angstrom": {"symbols": ["Ag", "Ag", "Ag", "Ag", "Ag", "Ag", "Ag", "Ag", "Ag", "Ag", "Ag", "Ag", "Ag", "Ag", "Ag", "Ag", "Ag", "Ag", "Ag", "Ag", "Ag", "Ag", "Ag", "Ag", "Ag", "Ag", "Ag", "Ag", "Ag", "Ag", "Ag", "Ag", "Ag", "Ag", "Ag", "Ag", "Ag", "Ag", "Ag", "Ag", "Ag", "Ag", "Ag", "Ag", "Ag", "Ag", "Ag", "Ag", "Ag", "Ag", "Ag", "Ag", "Ag", "Ag", "Ag", "Cl", "Ag", "Ag", "Ag", "Ag", "Ag", "Ag", "Ag", "Ag", "Ag", "Ag", "Ag", "Ag", "Ag", "Ag", "Ag", "Ag", "Ag", "Ag", "Ag", "Ag", "Ag", "Ag", "Ag", "Ag", "Ag", "Ag", "Ag", "Ag", "Ag", "Ag", "Ag", "Ag"], "cell": [[8.2096, 0.0, 0.0], [0.0, 9.178612, 0.0], [-2.086607, -0.99435, 21.018016]], "positions": [[4.086513, 8.265557, 16.633833], [6.111368, 0.893543, 17.362439], [4.085807, 2.684603, 18.302792], [4.085367, -0.04191, 19.274635], [6.138589, 1.791984, 20.129016], [6.13921, -0.968224, 21.053779], [2.065679, 1.867257, 0.975351], [4.117888, 3.68163, 1.827094], [4.116771, 0.978963, 2.787498], [2.064452, 2.763248, 3.828067], [2.062522, -0.000918, 4.417599], [4.097075, 1.86641, 15.320957], [6.108333, 3.717472, 14.000537], [2.081886, 0.931373, 13.27593], [4.103632, 2.716998, 12.346367], [4.105178, 0.003239, 11.369376], [2.048757, 1.831275, 10.491117], [4.105403, 3.638783, 9.629382], [4.105618, 0.947781, 8.658529], [6.16159, 2.723689, 7.635743], [2.057755, -0.042707, 7.032945], [4.112305, 1.768529, 5.72919], [6.097266, 3.677636, 16.648538], [-0.017006, 5.458583, 17.253954], [6.130922, 7.265059, 18.28855], [6.135219, 4.564296, 19.258959], [-0.019681, 6.377995, 20.109851], [-0.019591, 3.63722, 21.079187], [4.118391, 6.457733, 0.968096], [6.169311, 8.269466, 1.820298], [6.16827, 5.573134, 2.789649], [4.115709, 7.352931, 3.82079], [4.119879, 4.589255, 4.419862], [6.144373, 6.454886, 15.320756], [-0.001973, 8.211407, 13.990043], [4.102859, 5.557344, 13.379535], [6.151561, 7.300095, 12.358245], [6.155768, 4.607131, 11.389389], [4.105202, 6.410275, 10.51132], [6.159447, 8.220883, 9.62672], [6.158829, 5.532443, 8.663764], [0.001664, 7.316191, 7.641058], [4.106549, 4.546487, 7.034079], [6.164883, 6.361494, 5.731503], [-0.020304, 8.172536, 16.654879], [2.062004, 0.892719, 17.364182], [-0.019282, 2.729445, 18.341551], [-0.020291, -0.023728, 19.25439], [2.030354, 1.792309, 20.130243], [2.02878, -0.968647, 21.053412], [6.169172, 1.867372, 0.970564], [0.011819, 3.681558, 1.822968], [0.011838, 0.980343, 2.785848], [6.166653, 2.761362, 3.81658], [6.168941, 4.1e-05, 4.416292], [-0.001108, 1.567691, 15.314862], [2.098244, 3.719046, 13.999242], [6.123882, 0.931802, 13.277375], [-0.000392, 2.762358, 12.314882], [-0.000199, 0.018351, 11.38951], [6.161094, 1.831411, 10.492468], [0.000354, 3.644185, 9.606492], [0.001053, 0.940643, 8.652793], [2.051907, 2.723653, 7.633949], [6.153465, -0.041856, 7.032092], [0.004482, 1.766287, 5.722846], [2.073186, 3.673497, 16.647192], [4.084863, 5.515713, 17.252418], [2.039861, 7.266474, 18.28889], [2.036279, 4.564183, 19.257265], [4.085335, 6.369478, 20.111772], [4.083433, 3.627993, 21.056119], [0.012622, 6.457473, 0.96865], [2.065396, 8.270255, 1.821418], [2.065635, 5.574197, 2.800107], [0.010241, 7.352614, 3.816879], [0.007222, 4.587209, 4.411994], [2.044377, 6.458025, 15.32033], [4.103042, 8.301937, 14.009167], [-0.003544, 5.495811, 13.391252], [2.055806, 7.300115, 12.358792], [2.053018, 4.607251, 11.38841], [0.000487, 6.416341, 10.510999], [2.051519, 8.21958, 9.627404], [2.052623, 5.531453, 8.663405], [4.106192, 7.308316, 7.638838], [0.001414, 4.555188, 7.022567], [2.057229, 6.358797, 5.732264]]}}, {"cell": "Σ5(210) tilt boundary with one Cl", "site": "interstitial, 7 neighbours at 2.64–2.99 Å and the next at 3.32", "energy_from_the_grain_eV": -0.367, "k_mesh": [4, 4, 2], "energy_eV": -670225.0169480586, "stress_GPa": [[-0.1295, 0.0106, -0.0401], [0.0106, -0.4448, 0.0282], [-0.0401, 0.0282, -1.7605]], "total_site_moment_bohr_magnetons": 0.0, "start_made_by": "relaxation in the learned potential PET-OMat", "start_angstrom": {"symbols": ["Ag", "Ag", "Ag", "Ag", "Ag", "Ag", "Ag", "Ag", "Ag", "Ag", "Ag", "Ag", "Ag", "Ag", "Ag", "Ag", "Ag", "Ag", "Ag", "Ag", "Ag", "Ag", "Ag", "Ag", "Ag", "Ag", "Ag", "Ag", "Ag", "Ag", "Ag", "Ag", "Ag", "Ag", "Ag", "Ag", "Ag", "Ag", "Ag", "Ag", "Ag", "Ag", "Ag", "Ag", "Ag", "Ag", "Ag", "Ag", "Ag", "Ag", "Ag", "Ag", "Ag", "Ag", "Ag", "Ag", "Ag", "Ag", "Ag", "Ag", "Ag", "Ag", "Ag", "Ag", "Ag", "Ag", "Ag", "Ag", "Ag", "Ag", "Ag", "Ag", "Ag", "Ag", "Ag", "Ag", "Ag", "Ag", "Ag", "Ag", "Ag", "Ag", "Ag", "Ag", "Ag", "Ag", "Ag", "Ag", "Cl"], "cell": [[8.2096, 0.0, 0.0], [0.0, 9.178612, 0.0], [-2.086607, -0.99435, 21.018016]], "positions": [[4.087453, 8.233273, 16.65734], [6.10388, 0.860669, 17.426289], [4.091441, 2.606456, 18.475442], [4.088534, -0.089634, 19.333067], [6.178242, 1.757161, 20.182412], [6.145077, -0.976367, 21.120046], [2.068464, 1.850559, 1.025409], [4.109516, 3.669392, 1.854315], [4.121298, 0.983477, 2.829502], [2.06535, 2.765403, 3.870771], [2.065735, 0.005616, 4.440707], [4.096212, 1.713115, 15.346779], [5.86652, 3.655021, 13.981381], [2.082641, 0.888479, 13.25478], [4.099006, 2.614283, 12.207925], [4.101977, -0.063827, 11.350068], [2.01554, 1.787881, 10.475301], [4.102, 3.602858, 9.584625], [4.103683, 0.920384, 8.664031], [6.158445, 2.704313, 7.637648], [2.059657, -0.055966, 7.039489], [4.115023, 1.759415, 5.7471], [5.885778, 3.63554, 16.705946], [-0.015419, 5.435297, 17.517047], [6.131474, 7.267511, 18.381042], [6.120252, 4.526735, 19.331964], [-0.016391, 6.369126, 20.202209], [-0.017947, 3.6208, 21.097645], [4.118515, 6.445384, 1.029511], [6.172339, 8.264068, 1.86909], [6.17487, 5.573144, 2.828601], [4.116178, 7.355901, 3.866807], [4.121645, 4.589872, 4.423998], [6.157298, 6.319293, 15.334184], [-0.005861, 8.073067, 13.985348], [4.098748, 5.615357, 13.259817], [6.14687, 7.293466, 12.309326], [6.129703, 4.561007, 11.35812], [4.102331, 6.383733, 10.448873], [6.166373, 8.197711, 9.604803], [6.156793, 5.509284, 8.643596], [0.000474, 7.296801, 7.611278], [4.103887, 4.530717, 7.022934], [6.164221, 6.343445, 5.739375], [-0.016589, 8.027755, 16.697528], [2.076488, 0.862028, 17.429252], [-0.016, 2.711373, 18.300741], [-0.016359, -0.046863, 19.282535], [1.998736, 1.757307, 20.180587], [2.029611, -0.976062, 21.121062], [6.173375, 1.860985, 1.012313], [0.027034, 3.671075, 1.860449], [0.012829, 0.982234, 2.82645], [6.170164, 2.765885, 3.849458], [6.171909, 0.003361, 4.438206], [-0.010231, 3.87763, 15.32055], [2.328656, 3.656801, 13.983298], [6.118094, 0.889158, 13.255199], [-0.00408, 2.741555, 12.395826], [-0.003612, -0.006381, 11.400411], [6.18801, 1.788488, 10.477061], [-0.001972, 3.616339, 9.630014], [-0.00151, 0.918505, 8.643133], [2.051191, 2.703742, 7.633733], [6.147743, -0.055777, 7.037637], [0.002366, 1.755015, 5.739139], [2.297975, 3.634184, 16.707718], [4.090215, 5.579766, 17.413644], [2.046011, 7.266795, 18.381624], [2.056665, 4.52602, 19.332539], [4.087949, 6.34961, 20.205911], [4.088248, 3.606171, 21.138112], [0.01897, 6.446711, 1.028105], [2.06859, 8.263061, 1.873525], [2.064686, 5.568471, 2.827984], [0.014722, 7.355045, 3.866848], [0.011395, 4.587602, 4.437959], [2.033437, 6.319633, 15.336426], [4.101325, 8.264752, 14.026098], [-0.004203, 5.475375, 13.159694], [2.055028, 7.294611, 12.310736], [2.072917, 4.56136, 11.358171], [-0.002262, 6.394723, 10.452065], [2.038665, 8.196873, 9.60588], [2.050406, 5.508604, 8.642651], [4.104582, 7.29172, 7.619894], [-0.001829, 4.52266, 7.040735], [2.058029, 6.341195, 5.738822], [0.001913, 1.135103, 15.373467]]}, "relaxed_by_dft_angstrom": {"symbols": ["Ag", "Ag", "Ag", "Ag", "Ag", "Ag", "Ag", "Ag", "Ag", "Ag", "Ag", "Ag", "Ag", "Ag", "Ag", "Ag", "Ag", "Ag", "Ag", "Ag", "Ag", "Ag", "Ag", "Ag", "Ag", "Ag", "Ag", "Ag", "Ag", "Ag", "Ag", "Ag", "Ag", "Ag", "Ag", "Ag", "Ag", "Ag", "Ag", "Ag", "Ag", "Ag", "Ag", "Ag", "Ag", "Ag", "Ag", "Ag", "Ag", "Ag", "Ag", "Ag", "Ag", "Ag", "Ag", "Ag", "Ag", "Ag", "Ag", "Ag", "Ag", "Ag", "Ag", "Ag", "Ag", "Ag", "Ag", "Ag", "Ag", "Ag", "Ag", "Ag", "Ag", "Ag", "Ag", "Ag", "Ag", "Ag", "Ag", "Ag", "Ag", "Ag", "Ag", "Ag", "Ag", "Ag", "Ag", "Ag", "Cl"], "cell": [[8.2096, 0.0, 0.0], [0.0, 9.178612, 0.0], [-2.086607, -0.99435, 21.018016]], "positions": [[4.087453, 8.233273, 16.65734], [6.10388, 0.860669, 17.426289], [4.091441, 2.606456, 18.475442], [4.088534, -0.089634, 19.333067], [6.178242, 1.757161, 20.182412], [6.145077, -0.976367, 21.120046], [2.068464, 1.850559, 1.025409], [4.109516, 3.669392, 1.854315], [4.121298, 0.983477, 2.829502], [2.06535, 2.765403, 3.870771], [2.065735, 0.005616, 4.440707], [4.096212, 1.713115, 15.346779], [5.86652, 3.655021, 13.981381], [2.082641, 0.888479, 13.25478], [4.099006, 2.614283, 12.207925], [4.101977, -0.063827, 11.350068], [2.01554, 1.787881, 10.475301], [4.102, 3.602858, 9.584625], [4.103683, 0.920384, 8.664031], [6.158445, 2.704313, 7.637648], [2.059657, -0.055966, 7.039489], [4.115023, 1.759415, 5.7471], [5.885778, 3.63554, 16.705946], [-0.015419, 5.435297, 17.517047], [6.131474, 7.267511, 18.381042], [6.120252, 4.526735, 19.331964], [-0.016391, 6.369126, 20.202209], [-0.017947, 3.6208, 21.097645], [4.118515, 6.445384, 1.029511], [6.172339, 8.264068, 1.86909], [6.17487, 5.573144, 2.828601], [4.116178, 7.355901, 3.866807], [4.121645, 4.589872, 4.423998], [6.157298, 6.319293, 15.334184], [-0.005861, 8.073067, 13.985348], [4.098748, 5.615357, 13.259817], [6.14687, 7.293466, 12.309326], [6.129703, 4.561007, 11.35812], [4.102331, 6.383733, 10.448873], [6.166373, 8.197711, 9.604803], [6.156793, 5.509284, 8.643596], [0.000474, 7.296801, 7.611278], [4.103887, 4.530717, 7.022934], [6.164221, 6.343445, 5.739375], [-0.016589, 8.027755, 16.697528], [2.076488, 0.862028, 17.429252], [-0.016, 2.711373, 18.300741], [-0.016359, -0.046863, 19.282535], [1.998736, 1.757307, 20.180587], [2.029611, -0.976062, 21.121062], [6.173375, 1.860985, 1.012313], [0.027034, 3.671075, 1.860449], [0.012829, 0.982234, 2.82645], [6.170164, 2.765885, 3.849458], [6.171909, 0.003361, 4.438206], [-0.010231, 3.87763, 15.32055], [2.328656, 3.656801, 13.983298], [6.118094, 0.889158, 13.255199], [-0.00408, 2.741555, 12.395826], [-0.003612, -0.006381, 11.400411], [6.18801, 1.788488, 10.477061], [-0.001972, 3.616339, 9.630014], [-0.00151, 0.918505, 8.643133], [2.051191, 2.703742, 7.633733], [6.147743, -0.055777, 7.037637], [0.002366, 1.755015, 5.739139], [2.297975, 3.634184, 16.707718], [4.090215, 5.579766, 17.413644], [2.046011, 7.266795, 18.381624], [2.056665, 4.52602, 19.332539], [4.087949, 6.34961, 20.205911], [4.088248, 3.606171, 21.138112], [0.01897, 6.446711, 1.028105], [2.06859, 8.263061, 1.873525], [2.064686, 5.568471, 2.827984], [0.014722, 7.355045, 3.866848], [0.011395, 4.587602, 4.437959], [2.033437, 6.319633, 15.336426], [4.101325, 8.264752, 14.026098], [-0.004203, 5.475375, 13.159694], [2.055028, 7.294611, 12.310736], [2.072917, 4.56136, 11.358171], [-0.002262, 6.394723, 10.452065], [2.038665, 8.196873, 9.60588], [2.050406, 5.508604, 8.642651], [4.104582, 7.29172, 7.619894], [-0.001829, 4.52266, 7.040735], [2.058029, 6.341195, 5.738822], [0.001913, 1.135103, 15.373467]]}}, {"cell": "clean Σ9(221) tilt boundary", "dft_version": "0.2.0", "k_mesh": [4, 4, 2], "energy_eV": -729973.9654584253, "stress_GPa": [[0.9094, 0.0, -0.0], [0.0, -0.1898, 0.0012], [-0.0, 0.0012, -0.1653]], "total_site_moment_bohr_magnetons": 0.0, "start_made_by": "relaxation in the learned potential PET-OMat", "start_angstrom": {"symbols": ["Ag", "Ag", "Ag", "Ag", "Ag", "Ag", "Ag", "Ag", "Ag", "Ag", "Ag", "Ag", "Ag", "Ag", "Ag", "Ag", "Ag", "Ag", "Ag", "Ag", "Ag", "Ag", "Ag", "Ag", "Ag", "Ag", "Ag", "Ag", "Ag", "Ag", "Ag", "Ag", "Ag", "Ag", "Ag", "Ag", "Ag", "Ag", "Ag", "Ag", "Ag", "Ag", "Ag", "Ag", "Ag", "Ag", "Ag", "Ag", "Ag", "Ag", "Ag", "Ag", "Ag", "Ag", "Ag", "Ag", "Ag", "Ag", "Ag", "Ag", "Ag", "Ag", "Ag", "Ag", "Ag", "Ag", "Ag", "Ag", "Ag", "Ag", "Ag", "Ag", "Ag", "Ag", "Ag", "Ag", "Ag", "Ag", "Ag", "Ag", "Ag", "Ag", "Ag", "Ag", "Ag", "Ag", "Ag", "Ag", "Ag", "Ag", "Ag", "Ag", "Ag", "Ag", "Ag", "Ag"], "cell": [[8.707596, 0.0, -0.0], [-0.0, 8.707596, -0.0], [0.0, -0.87076, 22.539511]], "positions": [[0.721107, 5.164327, 16.982692], [2.172373, 0.85327, 18.207372], [0.721107, 3.188183, 18.85959], [2.172373, 5.669962, 19.395938], [0.721107, -0.659623, 20.12996], [2.172373, 1.745143, 20.911504], [0.721107, 4.210205, 21.51801], [2.172373, 6.636723, 22.15543], [0.721107, 1.18628, 0.41057], [2.172373, 3.612797, 1.04799], [0.721107, 6.07786, 1.654497], [2.172373, 8.482626, 2.43604], [0.721107, 2.153041, 3.170062], [2.172373, 4.634819, 3.706411], [0.721107, 6.969732, 4.358628], [2.172373, 2.658675, 5.583309], [2.172373, 7.520952, 16.382705], [0.721107, 1.277627, 15.784224], [2.172373, 3.648886, 15.05628], [0.721107, 6.07953, 14.312937], [2.172373, -0.187838, 13.683051], [0.721107, 2.218915, 13.018023], [2.172373, 4.634779, 12.289835], [0.721107, 7.057175, 11.613167], [2.172373, 0.765828, 10.952833], [0.721107, 3.188224, 10.276165], [2.172373, 5.604088, 9.547977], [0.721107, 8.010841, 8.882949], [2.172373, 1.743473, 8.253064], [0.721107, 4.174116, 7.50972], [2.172373, 6.545376, 6.781776], [0.721107, 0.302051, 6.183296], [3.623639, 5.164327, 16.982692], [5.074905, 0.85327, 18.207372], [3.623639, 3.188183, 18.85959], [5.074905, 5.669962, 19.395938], [3.623639, -0.659623, 20.12996], [5.074905, 1.745143, 20.911504], [3.623639, 4.210205, 21.51801], [5.074905, 6.636723, 22.15543], [3.623639, 1.18628, 0.41057], [5.074905, 3.612797, 1.04799], [3.623639, 6.07786, 1.654497], [5.074905, 8.482626, 2.43604], [3.623639, 2.153041, 3.170062], [5.074905, 4.634819, 3.706411], [3.623639, 6.969732, 4.358628], [5.074905, 2.658675, 5.583309], [5.074905, 7.520952, 16.382705], [3.623639, 1.277627, 15.784224], [5.074905, 3.648886, 15.05628], [3.623639, 6.07953, 14.312937], [5.074905, -0.187838, 13.683051], [3.623639, 2.218915, 13.018023], [5.074905, 4.634779, 12.289835], [3.623639, 7.057175, 11.613167], [5.074905, 0.765828, 10.952833], [3.623639, 3.188224, 10.276165], [5.074905, 5.604088, 9.547977], [3.623639, 8.010841, 8.882949], [5.074905, 1.743473, 8.253064], [3.623639, 4.174116, 7.50972], [5.074905, 6.545376, 6.781776], [3.623639, 0.302051, 6.183296], [6.526171, 5.164327, 16.982692], [7.977437, 0.85327, 18.207372], [6.526171, 3.188183, 18.85959], [7.977437, 5.669962, 19.395938], [6.526171, -0.659623, 20.12996], [7.977437, 1.745143, 20.911504], [6.526171, 4.210205, 21.51801], [7.977437, 6.636723, 22.15543], [6.526171, 1.18628, 0.41057], [7.977437, 3.612797, 1.04799], [6.526171, 6.07786, 1.654497], [7.977437, 8.482626, 2.43604], [6.526171, 2.153041, 3.170062], [7.977437, 4.634819, 3.706411], [6.526171, 6.969732, 4.358628], [7.977437, 2.658675, 5.583309], [7.977437, 7.520952, 16.382705], [6.526171, 1.277627, 15.784224], [7.977437, 3.648886, 15.05628], [6.526171, 6.07953, 14.312937], [7.977437, -0.187838, 13.683051], [6.526171, 2.218915, 13.018023], [7.977437, 4.634779, 12.289835], [6.526171, 7.057175, 11.613167], [7.977437, 0.765828, 10.952833], [6.526171, 3.188224, 10.276165], [7.977437, 5.604088, 9.547977], [6.526171, 8.010841, 8.882949], [7.977437, 1.743473, 8.253064], [6.526171, 4.174116, 7.50972], [7.977437, 6.545376, 6.781776], [6.526171, 0.302051, 6.183296]]}, "relaxed_by_dft_angstrom": {"symbols": ["Ag", "Ag", "Ag", "Ag", "Ag", "Ag", "Ag", "Ag", "Ag", "Ag", "Ag", "Ag", "Ag", "Ag", "Ag", "Ag", "Ag", "Ag", "Ag", "Ag", "Ag", "Ag", "Ag", "Ag", "Ag", "Ag", "Ag", "Ag", "Ag", "Ag", "Ag", "Ag", "Ag", "Ag", "Ag", "Ag", "Ag", "Ag", "Ag", "Ag", "Ag", "Ag", "Ag", "Ag", "Ag", "Ag", "Ag", "Ag", "Ag", "Ag", "Ag", "Ag", "Ag", "Ag", "Ag", "Ag", "Ag", "Ag", "Ag", "Ag", "Ag", "Ag", "Ag", "Ag", "Ag", "Ag", "Ag", "Ag", "Ag", "Ag", "Ag", "Ag", "Ag", "Ag", "Ag", "Ag", "Ag", "Ag", "Ag", "Ag", "Ag", "Ag", "Ag", "Ag", "Ag", "Ag", "Ag", "Ag", "Ag", "Ag", "Ag", "Ag", "Ag", "Ag", "Ag", "Ag"], "cell": [[8.707596, 0.0, 0.0], [0.0, 8.707596, 0.0], [0.0, -0.87076, 22.539511]], "positions": [[0.721107, 5.164327, 16.982692], [2.172373, 0.85327, 18.207372], [0.721107, 3.188183, 18.85959], [2.172373, 5.669962, 19.395938], [0.721107, -0.659623, 20.12996], [2.172373, 1.745143, 20.911504], [0.721107, 4.210205, 21.51801], [2.172373, 6.636723, 22.15543], [0.721107, 1.18628, 0.41057], [2.172373, 3.612797, 1.04799], [0.721107, 6.07786, 1.654497], [2.172373, 8.482626, 2.43604], [0.721107, 2.153041, 3.170062], [2.172373, 4.634819, 3.706411], [0.721107, 6.969732, 4.358628], [2.172373, 2.658675, 5.583309], [2.172373, 7.520952, 16.382705], [0.721107, 1.277627, 15.784224], [2.172373, 3.648886, 15.05628], [0.721107, 6.07953, 14.312937], [2.172373, -0.187838, 13.683051], [0.721107, 2.218915, 13.018023], [2.172373, 4.634779, 12.289835], [0.721107, 7.057175, 11.613167], [2.172373, 0.765828, 10.952833], [0.721107, 3.188224, 10.276165], [2.172373, 5.604088, 9.547977], [0.721107, 8.010841, 8.882949], [2.172373, 1.743473, 8.253064], [0.721107, 4.174116, 7.50972], [2.172373, 6.545376, 6.781776], [0.721107, 0.302051, 6.183296], [3.623639, 5.164327, 16.982692], [5.074905, 0.85327, 18.207372], [3.623639, 3.188183, 18.85959], [5.074905, 5.669962, 19.395938], [3.623639, -0.659623, 20.12996], [5.074905, 1.745143, 20.911504], [3.623639, 4.210205, 21.51801], [5.074905, 6.636723, 22.15543], [3.623639, 1.18628, 0.41057], [5.074905, 3.612797, 1.04799], [3.623639, 6.07786, 1.654497], [5.074905, 8.482626, 2.43604], [3.623639, 2.153041, 3.170062], [5.074905, 4.634819, 3.706411], [3.623639, 6.969732, 4.358628], [5.074905, 2.658675, 5.583309], [5.074905, 7.520952, 16.382705], [3.623639, 1.277627, 15.784224], [5.074905, 3.648886, 15.05628], [3.623639, 6.07953, 14.312937], [5.074905, -0.187838, 13.683051], [3.623639, 2.218915, 13.018023], [5.074905, 4.634779, 12.289835], [3.623639, 7.057175, 11.613167], [5.074905, 0.765828, 10.952833], [3.623639, 3.188224, 10.276165], [5.074905, 5.604088, 9.547977], [3.623639, 8.010841, 8.882949], [5.074905, 1.743473, 8.253064], [3.623639, 4.174116, 7.50972], [5.074905, 6.545376, 6.781776], [3.623639, 0.302051, 6.183296], [6.526171, 5.164327, 16.982692], [7.977437, 0.85327, 18.207372], [6.526171, 3.188183, 18.85959], [7.977437, 5.669962, 19.395938], [6.526171, -0.659623, 20.12996], [7.977437, 1.745143, 20.911504], [6.526171, 4.210205, 21.51801], [7.977437, 6.636723, 22.15543], [6.526171, 1.18628, 0.41057], [7.977437, 3.612797, 1.04799], [6.526171, 6.07786, 1.654497], [7.977437, 8.482626, 2.43604], [6.526171, 2.153041, 3.170062], [7.977437, 4.634819, 3.706411], [6.526171, 6.969732, 4.358628], [7.977437, 2.658675, 5.583309], [7.977437, 7.520952, 16.382705], [6.526171, 1.277627, 15.784224], [7.977437, 3.648886, 15.05628], [6.526171, 6.07953, 14.312937], [7.977437, -0.187838, 13.683051], [6.526171, 2.218915, 13.018023], [7.977437, 4.634779, 12.289835], [6.526171, 7.057175, 11.613167], [7.977437, 0.765828, 10.952833], [6.526171, 3.188224, 10.276165], [7.977437, 5.604088, 9.547977], [6.526171, 8.010841, 8.882949], [7.977437, 1.743473, 8.253064], [6.526171, 4.174116, 7.50972], [7.977437, 6.545376, 6.781776], [6.526171, 0.302051, 6.183296]]}}, {"cell": "Σ9(221) tilt boundary with one Cl", "site": "in place of one Ag, 0.3 Å from site 3, with like sites only 2.90 Å apart, 11 neighbours at 2.60–3.34 Å and the next at 3.79", "energy_from_the_grain_eV": -0.404, "k_mesh": [4, 4, 2], "energy_eV": -723453.9666815175, "stress_GPa": [[0.5529, -0.0, -0.0], [-0.0, -0.5239, 0.0681], [-0.0, 0.0681, -0.2778]], "total_site_moment_bohr_magnetons": 0.0, "start_made_by": "relaxation in the learned potential PET-OMat", "start_angstrom": {"symbols": ["Ag", "Ag", "Ag", "Ag", "Ag", "Ag", "Ag", "Ag", "Ag", "Ag", "Ag", "Ag", "Ag", "Ag", "Ag", "Ag", "Ag", "Ag", "Ag", "Ag", "Ag", "Ag", "Ag", "Ag", "Ag", "Ag", "Ag", "Ag", "Ag", "Ag", "Ag", "Ag", "Ag", "Ag", "Ag", "Ag", "Ag", "Ag", "Ag", "Ag", "Ag", "Ag", "Ag", "Ag", "Ag", "Ag", "Ag", "Ag", "Ag", "Ag", "Ag", "Ag", "Ag", "Ag", "Ag", "Ag", "Ag", "Ag", "Ag", "Ag", "Ag", "Ag", "Ag", "Cl", "Ag", "Ag", "Ag", "Ag", "Ag", "Ag", "Ag", "Ag", "Ag", "Ag", "Ag", "Ag", "Ag", "Ag", "Ag", "Ag", "Ag", "Ag", "Ag", "Ag", "Ag", "Ag", "Ag", "Ag", "Ag", "Ag", "Ag", "Ag", "Ag", "Ag", "Ag", "Ag"], "cell": [[8.707596, 0.0, 0.0], [0.0, 8.707596, 0.0], [0.0, -0.87076, 22.539511]], "positions": [[0.721854, 5.162314, 16.985467], [2.1736, 0.872622, 18.207705], [0.722916, 3.203802, 18.870273], [2.173681, 5.692464, 19.389221], [0.721244, -0.638983, 20.129518], [2.173776, 1.76461, 20.913385], [0.721563, 4.238325, 21.516237], [2.172517, 6.657896, 22.147139], [0.71913, 1.214983, 0.407049], [2.167161, 3.649637, 1.040073], [0.719955, 6.101962, 1.657641], [2.16889, 8.50322, 2.413034], [0.73054, 2.176677, 3.167879], [2.174716, 4.663653, 3.724223], [0.7095, 6.984632, 4.353395], [2.143574, 2.69787, 5.596432], [2.17355, 7.522097, 16.398381], [0.722601, 1.271642, 15.787255], [2.174028, 3.642534, 15.063153], [0.722605, 6.075873, 14.328638], [2.173637, -0.196765, 13.690674], [0.725043, 2.206684, 13.027479], [2.174222, 4.626955, 12.300922], [0.717071, 7.045103, 11.631717], [2.175738, 0.745011, 10.958949], [0.716466, 3.179871, 10.307587], [2.17383, 5.599419, 9.564029], [0.728807, 7.986028, 8.890708], [2.159114, 1.74109, 8.291535], [0.709669, 4.137272, 7.548313], [2.143171, 6.451503, 6.775098], [0.687191, 0.294341, 6.213878], [3.624583, 5.163212, 16.983972], [5.075566, 0.872622, 18.207705], [3.624583, 3.204981, 18.871094], [5.075485, 5.692464, 19.389221], [3.624583, -0.638754, 20.12753], [5.07539, 1.76461, 20.913385], [3.624583, 4.236082, 21.519944], [5.076649, 6.657896, 22.147139], [3.624583, 1.212246, 0.402266], [5.082005, 3.649637, 1.040073], [3.624583, 6.104484, 1.657384], [5.080276, 8.50322, 2.413034], [3.624583, 2.221183, 3.125431], [5.07445, 4.663653, 3.724223], [3.624583, 6.976064, 4.35051], [5.105592, 2.69787, 5.596432], [5.075616, 7.522097, 16.398381], [3.624583, 1.271593, 15.78487], [5.075138, 3.642534, 15.063153], [3.624583, 6.075252, 14.324565], [5.075529, -0.196765, 13.690674], [3.624583, 2.208232, 13.022847], [5.074944, 4.626955, 12.300922], [3.624583, 7.044842, 11.630023], [5.073428, 0.745011, 10.958949], [3.624583, 3.176614, 10.292224], [5.075336, 5.599419, 9.564029], [3.624583, 7.985514, 8.882101], [5.090052, 1.74109, 8.291535], [3.624583, 4.148039, 7.543657], [5.105996, 6.451503, 6.775098], [3.624583, 0.325441, 5.97336], [6.527312, 5.162314, 16.985467], [7.978381, 0.874394, 18.210134], [6.52625, 3.203802, 18.870273], [7.978381, 5.692485, 19.392573], [6.527923, -0.638983, 20.129518], [7.978381, 1.76831, 20.914602], [6.527603, 4.238325, 21.516237], [7.978381, 6.661438, 22.158315], [6.530036, 1.214983, 0.407049], [7.978381, 3.642817, 1.047283], [6.529211, 6.101962, 1.657641], [7.978381, 8.51738, 2.442388], [6.518626, 2.176677, 3.167879], [7.978381, 4.636037, 3.705311], [6.539666, 6.984632, 4.353395], [7.978381, 2.653725, 5.587627], [7.978381, 7.521201, 16.405643], [6.526565, 1.271642, 15.787255], [7.978381, 3.639587, 15.066044], [6.526561, 6.075873, 14.328638], [7.978381, -0.195609, 13.701082], [6.524123, 2.206684, 13.027479], [7.978381, 4.626934, 12.316998], [6.532095, 7.045103, 11.631717], [7.978381, 0.746279, 10.969969], [6.5327, 3.179871, 10.307587], [7.978381, 5.586771, 9.569867], [6.52036, 7.986028, 8.890708], [7.978381, 1.719967, 8.276627], [6.539497, 4.137272, 7.548313], [7.978381, 6.522764, 6.78658], [6.561975, 0.294341, 6.213878]]}, "relaxed_by_dft_angstrom": {"symbols": ["Ag", "Ag", "Ag", "Ag", "Ag", "Ag", "Ag", "Ag", "Ag", "Ag", "Ag", "Ag", "Ag", "Ag", "Ag", "Ag", "Ag", "Ag", "Ag", "Ag", "Ag", "Ag", "Ag", "Ag", "Ag", "Ag", "Ag", "Ag", "Ag", "Ag", "Ag", "Ag", "Ag", "Ag", "Ag", "Ag", "Ag", "Ag", "Ag", "Ag", "Ag", "Ag", "Ag", "Ag", "Ag", "Ag", "Ag", "Ag", "Ag", "Ag", "Ag", "Ag", "Ag", "Ag", "Ag", "Ag", "Ag", "Ag", "Ag", "Ag", "Ag", "Ag", "Ag", "Cl", "Ag", "Ag", "Ag", "Ag", "Ag", "Ag", "Ag", "Ag", "Ag", "Ag", "Ag", "Ag", "Ag", "Ag", "Ag", "Ag", "Ag", "Ag", "Ag", "Ag", "Ag", "Ag", "Ag", "Ag", "Ag", "Ag", "Ag", "Ag", "Ag", "Ag", "Ag", "Ag"], "cell": [[8.707596, 0.0, 0.0], [0.0, 8.707596, 0.0], [0.0, -0.87076, 22.539511]], "positions": [[0.720322, 5.166597, 16.986511], [2.172862, 0.87517, 18.210173], [0.722787, 3.208607, 18.861536], [2.173282, 5.701709, 19.386612], [0.72135, -0.64311, 20.12338], [2.173379, 1.766914, 20.908854], [0.7213, 4.238873, 21.51152], [2.172479, 6.65755, 22.152939], [0.720257, 1.210107, 0.403252], [2.16648, 3.648118, 1.041804], [0.720224, 6.101781, 1.662485], [2.170331, 8.506603, 2.426561], [0.729587, 2.173829, 3.162505], [2.17343, 4.659025, 3.727803], [0.71105, 6.980882, 4.35619], [2.137617, 2.704693, 5.593754], [2.174079, 7.524958, 16.411416], [0.721729, 1.277927, 15.791536], [2.173148, 3.638448, 15.073984], [0.722981, 6.079568, 14.333887], [2.172215, -0.1964, 13.696358], [0.724981, 2.204849, 13.025873], [2.172497, 4.622208, 12.309506], [0.716491, 7.042838, 11.631787], [2.17749, 0.741443, 10.958763], [0.716825, 3.179639, 10.301615], [2.174882, 5.596571, 9.567742], [0.730137, 7.986545, 8.886101], [2.160656, 1.738701, 8.289724], [0.708906, 4.139271, 7.538101], [2.141347, 6.453315, 6.788168], [0.689164, 0.291831, 6.207708], [3.624583, 5.165899, 16.98327], [5.076304, 0.87517, 18.210173], [3.624583, 3.209164, 18.861339], [5.075884, 5.701709, 19.386612], [3.624583, -0.642149, 20.121947], [5.075787, 1.766914, 20.908854], [3.624583, 4.237822, 21.516015], [5.076687, 6.65755, 22.152939], [3.624583, 1.207031, 0.398342], [5.082686, 3.648118, 1.041804], [3.624583, 6.104769, 1.662818], [5.078835, 8.506603, 2.426561], [3.624583, 2.217375, 3.1194], [5.075736, 4.659025, 3.727803], [3.624583, 6.950284, 4.357643], [5.111549, 2.704693, 5.593754], [5.075087, 7.524958, 16.411416], [3.624583, 1.273805, 15.787323], [5.076019, 3.638448, 15.073984], [3.624583, 6.076019, 14.329576], [5.076951, -0.1964, 13.696358], [3.624583, 2.210616, 13.021363], [5.076669, 4.622208, 12.309506], [3.624583, 7.03974, 11.635667], [5.071676, 0.741443, 10.958763], [3.624583, 3.176691, 10.2863], [5.074284, 5.596571, 9.567742], [3.624583, 7.982649, 8.879751], [5.08851, 1.738701, 8.289724], [3.624583, 4.150109, 7.532597], [5.107819, 6.453315, 6.788168], [3.624583, 0.348516, 5.887692], [6.528844, 5.166597, 16.986511], [7.978381, 0.877084, 18.213674], [6.526379, 3.208607, 18.861536], [7.978381, 5.703534, 19.393388], [6.527816, -0.64311, 20.12338], [7.978381, 1.769591, 20.911759], [6.527866, 4.238873, 21.51152], [7.978381, 6.660323, 22.166294], [6.528909, 1.210107, 0.403252], [7.978381, 3.64211, 1.047387], [6.528942, 6.101781, 1.662485], [7.978381, 8.522936, 2.454701], [6.519579, 2.173829, 3.162505], [7.978381, 4.63633, 3.715856], [6.538116, 6.980882, 4.35619], [7.978381, 2.64672, 5.579429], [7.978381, 7.523973, 16.419433], [6.527437, 1.277927, 15.791536], [7.978381, 3.636639, 15.075248], [6.526185, 6.079568, 14.333887], [7.978381, -0.19636, 13.708605], [6.524185, 2.204849, 13.025873], [7.978381, 4.622739, 12.325571], [6.532675, 7.042838, 11.631787], [7.978381, 0.744279, 10.96535], [6.532341, 3.179639, 10.301615], [7.978381, 5.587008, 9.570834], [6.519029, 7.986545, 8.886101], [7.978381, 1.716582, 8.269305], [6.54026, 4.139271, 7.538101], [7.978381, 6.518242, 6.782619], [6.560002, 0.291831, 6.207708]]}}, {"cell": "Σ9(221) tilt boundary with one Cl", "site": "in place of one Ag, 0.5 Å from site 7, with like sites only 2.90 Å apart, 6 neighbours at 2.72–2.97 Å and the next at 3.19", "energy_from_the_grain_eV": -0.339, "k_mesh": [4, 4, 2], "energy_eV": -723453.9009601632, "stress_GPa": [[0.4664, -0.0, -0.0], [-0.0, -0.6067, -0.016], [-0.0, -0.016, -0.3413]], "total_site_moment_bohr_magnetons": 0.0, "start_made_by": "relaxation in the learned potential PET-OMat", "start_angstrom": {"symbols": ["Ag", "Ag", "Ag", "Ag", "Ag", "Ag", "Ag", "Ag", "Ag", "Ag", "Ag", "Ag", "Ag", "Ag", "Ag", "Ag", "Ag", "Ag", "Ag", "Ag", "Ag", "Ag", "Ag", "Ag", "Ag", "Ag", "Ag", "Ag", "Ag", "Cl", "Ag", "Ag", "Ag", "Ag", "Ag", "Ag", "Ag", "Ag", "Ag", "Ag", "Ag", "Ag", "Ag", "Ag", "Ag", "Ag", "Ag", "Ag", "Ag", "Ag", "Ag", "Ag", "Ag", "Ag", "Ag", "Ag", "Ag", "Ag", "Ag", "Ag", "Ag", "Ag", "Ag", "Ag", "Ag", "Ag", "Ag", "Ag", "Ag", "Ag", "Ag", "Ag", "Ag", "Ag", "Ag", "Ag", "Ag", "Ag", "Ag", "Ag", "Ag", "Ag", "Ag", "Ag", "Ag", "Ag", "Ag", "Ag", "Ag", "Ag", "Ag", "Ag", "Ag", "Ag", "Ag", "Ag"], "cell": [[8.707596, 0.0, 0.0], [0.0, 8.707596, 0.0], [0.0, -0.87076, 22.539511]], "positions": [[0.722051, 5.170138, 16.991727], [2.173427, 0.848882, 18.217691], [0.722051, 3.186241, 18.858581], [2.173569, 5.667587, 19.40145], [0.722051, -0.666131, 20.137279], [2.173427, 1.740489, 20.908919], [0.722051, 4.209019, 21.514526], [2.172849, 6.628379, 22.160562], [0.722051, 1.178552, 0.410114], [2.172439, 3.607974, 1.029084], [0.722051, 6.072252, 1.657591], [2.175277, 8.474411, 2.433182], [0.722051, 2.145786, 3.160775], [2.180925, 4.617881, 3.674509], [0.722051, 6.967162, 4.363385], [2.217898, 2.599799, 5.550433], [2.172563, 7.524183, 16.390438], [0.722051, 1.282672, 15.802158], [2.173771, 3.655227, 15.070713], [0.722051, 6.084584, 14.322253], [2.173485, -0.180232, 13.696745], [0.722051, 2.225453, 13.048294], [2.171071, 4.63843, 12.303318], [0.722051, 7.070671, 11.631282], [2.174797, 0.788118, 10.978963], [0.722051, 3.192345, 10.288434], [2.181773, 5.622696, 9.592847], [0.722051, 8.034836, 8.920908], [2.182618, 1.730632, 8.268033], [0.722051, 4.381099, 7.099209], [2.220032, 6.645715, 6.821015], [0.722051, 0.309483, 6.193111], [3.622872, 5.170658, 16.992958], [5.075849, 0.848912, 18.219153], [3.624698, 3.186082, 18.858583], [5.075849, 5.668285, 19.3996], [3.623819, -0.664903, 20.137783], [5.075849, 1.74243, 20.912172], [3.625565, 4.207367, 21.515449], [5.075849, 6.631563, 22.155325], [3.625793, 1.179823, 0.409272], [5.075849, 3.611772, 1.044163], [3.630247, 6.076465, 1.653661], [5.075849, 8.474703, 2.443046], [3.630221, 2.148256, 3.151308], [5.075849, 4.628512, 3.711239], [3.620664, 6.957368, 4.366042], [5.075849, 2.657379, 5.587781], [5.075849, 7.521307, 16.394976], [3.623337, 1.283257, 15.802572], [5.075849, 3.654756, 15.079218], [3.62234, 6.082869, 14.325329], [5.075849, -0.176821, 13.711694], [3.628903, 2.229848, 13.040877], [5.075849, 4.639286, 12.308079], [3.631914, 7.072674, 11.64325], [5.075849, 0.779581, 10.978247], [3.616647, 3.196038, 10.287653], [5.075849, 5.601574, 9.566704], [3.63764, 8.014878, 8.920934], [5.075849, 1.751611, 8.267375], [3.646479, 4.173714, 7.528543], [5.075849, 6.548125, 6.798801], [3.640781, 0.300952, 6.197678], [6.528826, 5.170658, 16.992958], [7.978271, 0.848882, 18.217691], [6.527, 3.186082, 18.858583], [7.978129, 5.667587, 19.40145], [6.52788, -0.664903, 20.137783], [7.978271, 1.740489, 20.908919], [6.526133, 4.207367, 21.515449], [7.978849, 6.628379, 22.160562], [6.525905, 1.179823, 0.409272], [7.97926, 3.607974, 1.029084], [6.521451, 6.076465, 1.653661], [7.976421, 8.474411, 2.433182], [6.521477, 2.148256, 3.151308], [7.970774, 4.617881, 3.674509], [6.531034, 6.957368, 4.366042], [7.9338, 2.599799, 5.550433], [7.979136, 7.524183, 16.390438], [6.528361, 1.283257, 15.802572], [7.977927, 3.655227, 15.070713], [6.529359, 6.082869, 14.325329], [7.978213, -0.180232, 13.696745], [6.522795, 2.229848, 13.040877], [7.980627, 4.63843, 12.303318], [6.519785, 7.072674, 11.64325], [7.976901, 0.788118, 10.978963], [6.535052, 3.196038, 10.287653], [7.969925, 5.622696, 9.592847], [6.514058, 8.014878, 8.920934], [7.96908, 1.730632, 8.268033], [6.50522, 4.173714, 7.528543], [7.931666, 6.645715, 6.821015], [6.510918, 0.300952, 6.197678]]}, "relaxed_by_dft_angstrom": {"symbols": ["Ag", "Ag", "Ag", "Ag", "Ag", "Ag", "Ag", "Ag", "Ag", "Ag", "Ag", "Ag", "Ag", "Ag", "Ag", "Ag", "Ag", "Ag", "Ag", "Ag", "Ag", "Ag", "Ag", "Ag", "Ag", "Ag", "Ag", "Ag", "Ag", "Cl", "Ag", "Ag", "Ag", "Ag", "Ag", "Ag", "Ag", "Ag", "Ag", "Ag", "Ag", "Ag", "Ag", "Ag", "Ag", "Ag", "Ag", "Ag", "Ag", "Ag", "Ag", "Ag", "Ag", "Ag", "Ag", "Ag", "Ag", "Ag", "Ag", "Ag", "Ag", "Ag", "Ag", "Ag", "Ag", "Ag", "Ag", "Ag", "Ag", "Ag", "Ag", "Ag", "Ag", "Ag", "Ag", "Ag", "Ag", "Ag", "Ag", "Ag", "Ag", "Ag", "Ag", "Ag", "Ag", "Ag", "Ag", "Ag", "Ag", "Ag", "Ag", "Ag", "Ag", "Ag", "Ag", "Ag"], "cell": [[8.707596, 0.0, 0.0], [0.0, 8.707596, 0.0], [0.0, -0.87076, 22.539511]], "positions": [[0.722051, 5.173704, 16.990933], [2.173885, 0.851119, 18.220644], [0.722051, 3.188194, 18.844813], [2.173222, 5.676499, 19.399209], [0.722051, -0.66842, 20.130003], [2.174884, 1.744583, 20.904506], [0.722051, 4.208826, 21.509416], [2.17371, 6.62776, 22.162483], [0.722051, 1.178729, 0.399516], [2.172342, 3.601774, 1.035884], [0.722051, 6.069156, 1.658149], [2.175047, 8.479341, 2.431681], [0.722051, 2.134993, 3.168131], [2.18024, 4.617265, 3.682563], [0.722051, 6.97168, 4.355899], [2.226314, 2.593254, 5.548969], [2.172367, 7.529033, 16.402134], [0.722051, 1.288161, 15.808891], [2.175144, 3.651722, 15.081318], [0.722051, 6.088816, 14.325762], [2.174671, -0.178528, 13.703803], [0.722051, 2.223351, 13.049944], [2.170287, 4.632272, 12.312573], [0.722051, 7.068833, 11.635526], [2.171995, 0.786157, 10.978729], [0.722051, 3.194663, 10.282127], [2.182651, 5.622091, 9.604912], [0.722051, 8.027659, 8.915859], [2.181832, 1.724729, 8.270969], [0.722051, 4.396449, 7.044893], [2.227724, 6.644931, 6.816318], [0.722051, 0.30852, 6.188108], [3.623983, 5.178872, 16.992729], [5.075849, 0.851899, 18.221857], [3.624695, 3.190694, 18.844725], [5.075849, 5.677178, 19.40076], [3.623654, -0.666754, 20.131871], [5.075849, 1.74764, 20.907953], [3.626151, 4.206129, 21.512912], [5.075849, 6.633647, 22.160548], [3.626402, 1.179431, 0.401902], [5.075849, 3.606256, 1.053871], [3.631115, 6.072203, 1.656784], [5.075849, 8.478162, 2.447646], [3.630806, 2.136762, 3.156242], [5.075849, 4.626409, 3.726948], [3.618919, 6.959522, 4.358422], [5.075849, 2.657478, 5.592523], [5.075849, 7.528968, 16.402784], [3.62326, 1.292731, 15.80721], [5.075849, 3.651679, 15.090437], [3.621754, 6.085539, 14.330006], [5.075849, -0.17541, 13.718704], [3.630279, 2.22867, 13.038039], [5.075849, 4.636855, 12.312214], [3.631788, 7.073638, 11.647078], [5.075849, 0.78003, 10.973865], [3.613744, 3.197851, 10.282064], [5.075849, 5.598154, 9.56697], [3.636271, 8.009745, 8.914974], [5.075849, 1.748577, 8.265971], [3.647032, 4.173692, 7.531187], [5.075849, 6.536424, 6.786195], [3.641292, 0.29773, 6.186947], [6.527715, 5.178872, 16.992729], [7.977813, 0.851119, 18.220644], [6.527003, 3.190694, 18.844725], [7.978476, 5.676499, 19.399209], [6.528044, -0.666754, 20.131871], [7.976814, 1.744583, 20.904506], [6.525547, 4.206129, 21.512912], [7.977988, 6.62776, 22.162483], [6.525296, 1.179431, 0.401902], [7.979356, 3.601774, 1.035884], [6.520584, 6.072203, 1.656784], [7.976651, 8.479341, 2.431681], [6.520892, 2.136762, 3.156242], [7.971458, 4.617265, 3.682563], [6.532779, 6.959522, 4.358422], [7.925384, 2.593254, 5.548969], [7.979332, 7.529033, 16.402134], [6.528439, 1.292731, 15.80721], [7.976554, 3.651722, 15.081318], [6.529944, 6.085539, 14.330006], [7.977027, -0.178528, 13.703803], [6.521419, 2.22867, 13.038039], [7.981411, 4.632272, 12.312573], [6.51991, 7.073638, 11.647078], [7.979703, 0.786157, 10.978729], [6.537954, 3.197851, 10.282064], [7.969047, 5.622091, 9.604912], [6.515427, 8.009745, 8.914974], [7.969866, 1.724729, 8.270969], [6.504666, 4.173692, 7.531187], [7.923975, 6.644931, 6.816318], [6.510406, 0.29773, 6.186947]]}}, {"cell": "Σ9(221) tilt boundary with one Cl", "site": "in place of one Ag, 0.1 Å from site 1, with like sites only 2.90 Å apart, 10 neighbours at 2.69–3.04 Å and the next at 3.93", "energy_from_the_grain_eV": -0.314, "k_mesh": [4, 4, 2], "energy_eV": -723453.8713247217, "stress_GPa": [[0.4754, -0.0, -0.0], [-0.0, -0.4128, -0.0612], [-0.0, -0.0612, -0.5164]], "total_site_moment_bohr_magnetons": 0.0, "start_made_by": "relaxation in the learned potential PET-OMat", "start_angstrom": {"symbols": ["Ag", "Ag", "Ag", "Ag", "Ag", "Ag", "Ag", "Ag", "Ag", "Ag", "Ag", "Ag", "Ag", "Ag", "Ag", "Ag", "Ag", "Ag", "Ag", "Ag", "Ag", "Ag", "Ag", "Ag", "Ag", "Ag", "Ag", "Ag", "Ag", "Ag", "Ag", "Ag", "Ag", "Ag", "Ag", "Ag", "Ag", "Ag", "Ag", "Ag", "Ag", "Ag", "Ag", "Ag", "Ag", "Ag", "Ag", "Ag", "Ag", "Ag", "Ag", "Ag", "Ag", "Ag", "Ag", "Ag", "Ag", "Ag", "Ag", "Ag", "Ag", "Ag", "Ag", "Ag", "Ag", "Ag", "Ag", "Ag", "Ag", "Ag", "Ag", "Ag", "Ag", "Ag", "Ag", "Ag", "Ag", "Ag", "Cl", "Ag", "Ag", "Ag", "Ag", "Ag", "Ag", "Ag", "Ag", "Ag", "Ag", "Ag", "Ag", "Ag", "Ag", "Ag", "Ag", "Ag"], "cell": [[8.707596, 0.0, 0.0], [0.0, 8.707596, 0.0], [0.0, -0.87076, 22.539511]], "positions": [[0.721346, 5.172162, 16.985258], [2.173317, 0.849003, 18.210124], [0.723051, 3.184529, 18.84684], [2.173317, 5.668973, 19.390667], [0.719687, -0.665108, 20.125104], [2.173317, 1.738279, 20.903076], [0.727736, 4.203483, 21.502886], [2.173317, 6.631293, 22.142801], [0.725492, 1.183506, 0.399734], [2.173317, 3.595482, 1.036187], [0.723504, 6.07038, 1.641922], [2.173317, 8.470182, 2.428949], [0.722027, 2.119797, 3.182635], [2.173317, 4.616443, 3.677832], [0.763873, 6.957072, 4.370196], [2.173317, 2.679286, 5.589776], [2.173317, 7.524917, 16.386471], [0.723136, 1.285388, 15.792015], [2.173317, 3.657236, 15.067943], [0.723187, 6.087188, 14.318599], [2.173317, -0.17795, 13.694142], [0.724596, 2.231154, 13.031715], [2.173317, 4.643038, 12.298507], [0.721391, 7.071167, 11.628952], [2.173317, 0.781267, 10.96779], [0.719127, 3.200793, 10.287683], [2.173317, 5.616985, 9.567378], [0.72537, 8.040322, 8.911469], [2.173317, 1.773248, 8.268798], [0.719845, 4.184421, 7.515538], [2.173317, 6.567296, 6.807536], [0.733586, 0.320026, 6.195134], [3.625288, 5.172162, 16.985258], [5.074575, 0.849914, 18.207517], [3.623583, 3.184529, 18.84684], [5.074421, 5.665118, 19.393567], [3.626948, -0.665108, 20.125104], [5.075486, 1.739873, 20.900031], [3.618898, 4.203483, 21.502886], [5.075894, 6.62848, 22.145256], [3.621142, 1.183506, 0.399734], [5.072112, 3.606994, 1.025727], [3.62313, 6.07038, 1.641922], [5.062885, 8.473592, 2.389667], [3.624607, 2.119797, 3.182635], [5.0545, 4.610453, 3.659113], [3.582761, 6.957072, 4.370196], [5.083928, 2.669478, 5.580912], [5.075078, 7.52463, 16.385921], [3.623498, 1.285388, 15.792015], [5.074971, 3.656916, 15.066263], [3.623447, 6.087188, 14.318599], [5.075404, -0.176269, 13.698331], [3.622038, 2.231154, 13.031715], [5.075769, 4.643839, 12.302721], [3.625243, 7.071167, 11.628952], [5.075021, 0.785058, 10.97721], [3.627507, 3.200793, 10.287683], [5.077345, 5.612222, 9.577843], [3.621264, 8.040322, 8.911469], [5.071386, 1.756691, 8.263379], [3.626789, 4.184421, 7.515538], [5.033323, 6.571079, 6.879624], [3.613048, 0.320026, 6.195134], [6.527115, 5.17487, 16.985168], [7.979655, 0.849914, 18.207517], [6.527115, 3.181127, 18.834706], [7.97981, 5.665118, 19.393567], [6.527115, -0.6672, 20.121625], [7.978744, 1.739873, 20.900031], [6.527115, 4.195857, 21.479489], [7.978337, 6.62848, 22.145256], [6.527115, 1.182079, 0.395049], [7.982118, 3.606994, 1.025727], [6.527115, 6.048482, 1.597293], [7.991345, 8.473592, 2.389667], [6.527115, 2.161845, 3.144156], [7.99973, 4.610453, 3.659113], [6.527115, 7.021326, 4.460892], [7.970302, 2.669478, 5.580912], [7.979152, 7.52463, 16.385921], [6.527115, 1.286322, 15.794893], [7.979259, 3.656916, 15.066263], [6.527115, 6.086542, 14.321716], [7.978826, -0.176269, 13.698331], [6.527115, 2.231337, 13.037105], [7.978461, 4.643839, 12.302721], [6.527115, 7.070581, 11.637421], [7.979209, 0.785058, 10.97721], [6.527115, 3.194409, 10.291351], [7.976885, 5.612222, 9.577843], [6.527115, 8.029383, 8.931422], [7.982844, 1.756691, 8.263379], [6.527115, 4.19073, 7.528437], [8.020907, 6.571079, 6.879624], [6.527115, 0.326823, 6.260563]]}, "relaxed_by_dft_angstrom": {"symbols": ["Ag", "Ag", "Ag", "Ag", "Ag", "Ag", "Ag", "Ag", "Ag", "Ag", "Ag", "Ag", "Ag", "Ag", "Ag", "Ag", "Ag", "Ag", "Ag", "Ag", "Ag", "Ag", "Ag", "Ag", "Ag", "Ag", "Ag", "Ag", "Ag", "Ag", "Ag", "Ag", "Ag", "Ag", "Ag", "Ag", "Ag", "Ag", "Ag", "Ag", "Ag", "Ag", "Ag", "Ag", "Ag", "Ag", "Ag", "Ag", "Ag", "Ag", "Ag", "Ag", "Ag", "Ag", "Ag", "Ag", "Ag", "Ag", "Ag", "Ag", "Ag", "Ag", "Ag", "Ag", "Ag", "Ag", "Ag", "Ag", "Ag", "Ag", "Ag", "Ag", "Ag", "Ag", "Ag", "Ag", "Ag", "Ag", "Cl", "Ag", "Ag", "Ag", "Ag", "Ag", "Ag", "Ag", "Ag", "Ag", "Ag", "Ag", "Ag", "Ag", "Ag", "Ag", "Ag", "Ag"], "cell": [[8.707596, 0.0, 0.0], [0.0, 8.707596, 0.0], [0.0, -0.87076, 22.539511]], "positions": [[0.720444, 5.174033, 16.984736], [2.173317, 0.856137, 18.21511], [0.722395, 3.188549, 18.834293], [2.173317, 5.674639, 19.384452], [0.720879, -0.672809, 20.117271], [2.173317, 1.743567, 20.895965], [0.727718, 4.202245, 21.500522], [2.173317, 6.625734, 22.147161], [0.728264, 1.183897, 0.38838], [2.173317, 3.595793, 1.041863], [0.72075, 6.069964, 1.644469], [2.173317, 8.473756, 2.429182], [0.721733, 2.110137, 3.184048], [2.173317, 4.615007, 3.687781], [0.768707, 6.958776, 4.365678], [2.173317, 2.677696, 5.587009], [2.173317, 7.527491, 16.408308], [0.722883, 1.293946, 15.799169], [2.173317, 3.655685, 15.077515], [0.723082, 6.091907, 14.325391], [2.173317, -0.175531, 13.702915], [0.725687, 2.232801, 13.029499], [2.173317, 4.640891, 12.304172], [0.721269, 7.069029, 11.630435], [2.173317, 0.776642, 10.968176], [0.719016, 3.198301, 10.283603], [2.173317, 5.610284, 9.567865], [0.725957, 8.036493, 8.903596], [2.173317, 1.769292, 8.264177], [0.720866, 4.186667, 7.507311], [2.173317, 6.563764, 6.802885], [0.730281, 0.322559, 6.180123], [3.626191, 5.174033, 16.984736], [5.073294, 0.851553, 18.214331], [3.624239, 3.188549, 18.834293], [5.074832, 5.672209, 19.392815], [3.625755, -0.672809, 20.117271], [5.073648, 1.742235, 20.896713], [3.618916, 4.202245, 21.500522], [5.078074, 6.627516, 22.148166], [3.61837, 1.183897, 0.38838], [5.072418, 3.604925, 1.030964], [3.625884, 6.069964, 1.644469], [5.060562, 8.479065, 2.384792], [3.624901, 2.110137, 3.184048], [5.052448, 4.606382, 3.660282], [3.577927, 6.958776, 4.365678], [5.080378, 2.6798, 5.583785], [5.074743, 7.528402, 16.401836], [3.623751, 1.293946, 15.799169], [5.076418, 3.653918, 15.071991], [3.623552, 6.091907, 14.325391], [5.074484, -0.172802, 13.705512], [3.620947, 2.232801, 13.029499], [5.076136, 4.642648, 12.308628], [3.625365, 7.069029, 11.630435], [5.076166, 0.780211, 10.976885], [3.627618, 3.198301, 10.283603], [5.077789, 5.607625, 9.579539], [3.620677, 8.036493, 8.903596], [5.070607, 1.752212, 8.260513], [3.625768, 4.186667, 7.507311], [5.025487, 6.566764, 6.88029], [3.616353, 0.322559, 6.180123], [6.527115, 5.17696, 16.983564], [7.980936, 0.851553, 18.214331], [6.527115, 3.183084, 18.824588], [7.979398, 5.672209, 19.392815], [6.527115, -0.670932, 20.116151], [7.980582, 1.742235, 20.896713], [6.527115, 4.192291, 21.475599], [7.976156, 6.627516, 22.148166], [6.527115, 1.185985, 0.390895], [7.981812, 3.604925, 1.030964], [6.527115, 6.046731, 1.596549], [7.993668, 8.479065, 2.384792], [6.527115, 2.146719, 3.155957], [8.001782, 4.606382, 3.660282], [6.527115, 7.007434, 4.48557], [7.973852, 2.6798, 5.583785], [7.979487, 7.528402, 16.401836], [6.527115, 1.294172, 15.802736], [7.977812, 3.653918, 15.071991], [6.527115, 6.093715, 14.326821], [7.979746, -0.172802, 13.705512], [6.527115, 2.232116, 13.035781], [7.978094, 4.642648, 12.308628], [6.527115, 7.070577, 11.637232], [7.978064, 0.780211, 10.976885], [6.527115, 3.191065, 10.28694], [7.976441, 5.607625, 9.579539], [6.527115, 8.023684, 8.917485], [7.983623, 1.752212, 8.260513], [6.527115, 4.195736, 7.519322], [8.028743, 6.566764, 6.88029], [6.527115, 0.339687, 6.245928]]}}, {"cell": "Σ9(221) tilt boundary with one Cl", "site": "interstitial, with like sites only 2.89 Å apart, 8 neighbours at 2.52–2.83 Å and the next at 3.60", "energy_from_the_grain_eV": 0.093, "k_mesh": [4, 4, 2], "energy_eV": -731057.2975612906, "stress_GPa": [[-0.1669, -0.0, -0.0], [-0.0, -1.5492, 0.0159], [-0.0, 0.0159, -1.6994]], "total_site_moment_bohr_magnetons": 0.0, "start_made_by": "relaxation in the learned potential PET-OMat", "start_angstrom": {"symbols": ["Ag", "Ag", "Ag", "Ag", "Ag", "Ag", "Ag", "Ag", "Ag", "Ag", "Ag", "Ag", "Ag", "Ag", "Ag", "Ag", "Ag", "Ag", "Ag", "Ag", "Ag", "Ag", "Ag", "Ag", "Ag", "Ag", "Ag", "Ag", "Ag", "Ag", "Ag", "Ag", "Ag", "Ag", "Ag", "Ag", "Ag", "Ag", "Ag", "Ag", "Ag", "Ag", "Ag", "Ag", "Ag", "Ag", "Ag", "Ag", "Ag", "Ag", "Ag", "Ag", "Ag", "Ag", "Ag", "Ag", "Ag", "Ag", "Ag", "Ag", "Ag", "Ag", "Ag", "Ag", "Ag", "Ag", "Ag", "Ag", "Ag", "Ag", "Ag", "Ag", "Ag", "Ag", "Ag", "Ag", "Ag", "Ag", "Ag", "Ag", "Ag", "Ag", "Ag", "Ag", "Ag", "Ag", "Ag", "Ag", "Ag", "Ag", "Ag", "Ag", "Ag", "Ag", "Ag", "Ag", "Cl"], "cell": [[8.707596, 0.0, 0.0], [0.0, 8.707596, 0.0], [0.0, -0.87076, 22.539511]], "positions": [[0.786996, 5.259543, 17.027869], [2.151267, 0.851734, 18.233862], [0.824827, 3.262751, 19.102397], [2.194441, 5.715731, 19.453276], [0.755893, -0.652393, 20.263841], [2.184446, 1.740653, 20.987638], [0.712455, 4.252898, 21.636851], [2.185647, 6.645043, 22.232415], [0.722683, 1.1983, 0.485754], [2.176388, 3.62452, 1.102466], [0.722519, 6.090065, 1.724426], [2.178055, 8.491579, 2.491671], [0.724993, 2.162243, 3.203917], [2.174533, 4.636082, 3.751796], [0.726275, 6.965461, 4.384668], [2.178627, 2.6494, 5.593467], [2.206192, 7.529509, 16.377333], [0.798268, 1.125328, 15.620228], [2.168352, 3.65247, 15.018747], [0.756095, 6.123127, 14.266346], [2.20337, -0.208172, 13.612027], [0.742675, 2.198219, 12.916215], [2.166551, 4.631475, 12.266572], [0.733331, 7.068653, 11.544884], [2.186914, 0.758378, 10.90621], [0.729169, 3.189504, 10.214244], [2.171987, 5.595685, 9.525965], [0.727898, 8.015661, 8.841377], [2.179833, 1.740045, 8.237149], [0.724043, 4.177879, 7.473354], [2.174579, 6.540356, 6.782701], [0.725089, 0.306738, 6.165628], [3.624113, 5.140154, 16.996577], [5.096959, 0.851734, 18.233862], [3.624113, 3.1785, 18.892787], [5.053785, 5.715731, 19.453276], [3.624113, -0.632838, 20.189443], [5.06378, 1.740653, 20.987638], [3.624113, 4.21697, 21.559635], [5.062579, 6.645043, 22.232415], [3.624113, 1.195838, 0.468851], [5.071838, 3.62452, 1.102466], [3.624113, 6.076622, 1.699043], [5.070171, 8.491579, 2.491671], [3.624113, 2.158038, 3.198988], [5.073694, 4.636082, 3.751796], [3.624113, 6.959411, 4.380965], [5.069599, 2.6494, 5.593467], [5.042034, 7.529509, 16.377333], [3.624113, 1.302997, 15.807907], [5.079875, 3.65247, 15.018747], [3.624113, 6.063382, 14.308521], [5.044857, -0.208172, 13.612027], [3.624113, 2.217164, 13.001602], [5.081675, 4.631475, 12.266572], [3.624113, 7.030987, 11.585342], [5.061313, 0.758378, 10.90621], [3.624113, 3.188918, 10.267157], [5.076239, 5.595685, 9.525965], [3.624113, 7.996547, 8.861255], [5.068393, 1.740045, 8.237149], [3.624113, 4.172055, 7.502413], [5.073647, 6.540356, 6.782701], [3.624113, 0.296356, 6.175086], [6.46123, 5.259543, 17.027869], [7.977911, 0.579567, 18.332051], [6.423399, 3.262751, 19.102397], [7.977911, 5.737169, 19.457875], [6.492333, -0.652393, 20.263841], [7.977911, 1.749503, 20.978672], [6.535771, 4.252898, 21.636851], [7.977911, 6.661619, 22.253957], [6.525543, 1.1983, 0.485754], [7.977911, 3.621012, 1.115898], [6.525707, 6.090065, 1.724426], [7.977911, 8.501612, 2.511422], [6.523233, 2.162243, 3.203917], [7.977911, 4.642474, 3.761242], [6.521951, 6.965461, 4.384668], [7.977911, 2.648107, 5.58746], [7.977911, 7.49246, 16.286086], [6.449959, 1.125328, 15.620228], [7.977911, 3.80266, 14.664841], [6.492131, 6.123127, 14.266346], [7.977911, -0.2015, 13.571162], [6.505551, 2.198219, 12.916215], [7.977911, 4.69286, 12.129551], [6.514895, 7.068653, 11.544884], [7.977911, 0.765808, 10.880333], [6.519057, 3.189504, 10.214244], [7.977911, 5.616224, 9.477564], [6.520329, 8.015661, 8.841377], [7.977911, 1.743237, 8.222442], [6.524183, 4.177879, 7.473354], [7.977911, 6.549424, 6.771073], [6.523137, 0.306738, 6.165628], [7.977911, 2.894763, 17.007923]]}, "relaxed_by_dft_angstrom": {"symbols": ["Ag", "Ag", "Ag", "Ag", "Ag", "Ag", "Ag", "Ag", "Ag", "Ag", "Ag", "Ag", "Ag", "Ag", "Ag", "Ag", "Ag", "Ag", "Ag", "Ag", "Ag", "Ag", "Ag", "Ag", "Ag", "Ag", "Ag", "Ag", "Ag", "Ag", "Ag", "Ag", "Ag", "Ag", "Ag", "Ag", "Ag", "Ag", "Ag", "Ag", "Ag", "Ag", "Ag", "Ag", "Ag", "Ag", "Ag", "Ag", "Ag", "Ag", "Ag", "Ag", "Ag", "Ag", "Ag", "Ag", "Ag", "Ag", "Ag", "Ag", "Ag", "Ag", "Ag", "Ag", "Ag", "Ag", "Ag", "Ag", "Ag", "Ag", "Ag", "Ag", "Ag", "Ag", "Ag", "Ag", "Ag", "Ag", "Ag", "Ag", "Ag", "Ag", "Ag", "Ag", "Ag", "Ag", "Ag", "Ag", "Ag", "Ag", "Ag", "Ag", "Ag", "Ag", "Ag", "Ag", "Cl"], "cell": [[8.707596, 0.0, 0.0], [0.0, 8.707596, 0.0], [0.0, -0.87076, 22.539511]], "positions": [[0.792583, 5.262589, 17.028991], [2.152687, 0.837142, 18.249126], [0.840338, 3.266445, 19.093269], [2.195761, 5.726666, 19.446922], [0.754816, -0.658439, 20.264302], [2.186337, 1.742955, 20.984495], [0.711792, 4.256485, 21.626672], [2.18409, 6.645029, 22.242543], [0.720483, 1.201518, 0.481643], [2.17579, 3.629102, 1.104861], [0.721737, 6.084365, 1.727627], [2.177637, 8.495623, 2.500519], [0.725685, 2.156079, 3.20262], [2.174836, 4.632635, 3.765405], [0.725991, 6.960824, 4.380385], [2.176558, 2.642681, 5.592269], [2.209921, 7.53212, 16.393353], [0.808248, 1.123713, 15.624875], [2.172218, 3.652578, 15.022644], [0.75822, 6.127016, 14.274745], [2.204226, -0.203748, 13.617451], [0.739795, 2.204508, 12.92414], [2.166665, 4.633977, 12.267298], [0.731827, 7.071731, 11.546058], [2.185263, 0.763129, 10.906447], [0.729394, 3.192142, 10.207637], [2.1727, 5.596595, 9.522231], [0.72648, 8.013226, 8.835667], [2.179923, 1.732975, 8.231214], [0.723553, 4.18134, 7.460103], [2.17439, 6.534479, 6.776174], [0.72429, 0.302068, 6.151183], [3.624113, 5.138229, 16.991829], [5.095539, 0.837142, 18.249126], [3.624113, 3.173971, 18.871723], [5.052465, 5.726666, 19.446922], [3.624113, -0.642437, 20.190667], [5.061889, 1.742955, 20.984495], [3.624113, 4.220451, 21.550094], [5.064136, 6.645029, 22.242543], [3.624113, 1.19774, 0.469177], [5.072436, 3.629102, 1.104861], [3.624113, 6.07449, 1.703402], [5.07059, 8.495623, 2.500519], [3.624113, 2.153431, 3.201321], [5.07339, 4.632635, 3.765405], [3.624113, 6.95415, 4.377023], [5.071668, 2.642681, 5.592269], [5.038305, 7.53212, 16.393353], [3.624113, 1.320108, 15.82947], [5.076008, 3.652578, 15.022644], [3.624113, 6.069283, 14.310038], [5.044, -0.203748, 13.617451], [3.624113, 2.223535, 12.999518], [5.081561, 4.633977, 12.267298], [3.624113, 7.03581, 11.583936], [5.062963, 0.763129, 10.906447], [3.624113, 3.193109, 10.254328], [5.075526, 5.596595, 9.522231], [3.624113, 7.995814, 8.856221], [5.068303, 1.732975, 8.231214], [3.624113, 4.173665, 7.486123], [5.073837, 6.534479, 6.776174], [3.624113, 0.291378, 6.159146], [6.455643, 5.262589, 17.028991], [7.977911, 0.568547, 18.338604], [6.407888, 3.266445, 19.093269], [7.977911, 5.742102, 19.455753], [6.49341, -0.658439, 20.264302], [7.977911, 1.75594, 20.962596], [6.536434, 4.256485, 21.626672], [7.977911, 6.661568, 22.262566], [6.527743, 1.201518, 0.481643], [7.977911, 3.621434, 1.113946], [6.526489, 6.084365, 1.727627], [7.977911, 8.505019, 2.518659], [6.522541, 2.156079, 3.20262], [7.977911, 4.638621, 3.772207], [6.522236, 6.960824, 4.380385], [7.977911, 2.642401, 5.584949], [7.977911, 7.49249, 16.297304], [6.439978, 1.123713, 15.624875], [7.977911, 3.813465, 14.676796], [6.490006, 6.127016, 14.274745], [7.977911, -0.197016, 13.579154], [6.508431, 2.204508, 12.92414], [7.977911, 4.692335, 12.135781], [6.516399, 7.071731, 11.546058], [7.977911, 0.771544, 10.88033], [6.518832, 3.192142, 10.207637], [7.977911, 5.613095, 9.47962], [6.521746, 8.013226, 8.835667], [7.977911, 1.740579, 8.216224], [6.524673, 4.18134, 7.460103], [7.977911, 6.544557, 6.766566], [6.523936, 0.302068, 6.151183], [7.977911, 2.87653, 17.014897]]}}, {"cell": "clean Σ5(100) twist boundary", "dft_version": "0.2.0", "k_mesh": [4, 4, 2], "energy_eV": -760389.0121489483, "stress_GPa": [[1.06, -0.0286, 0.0035], [-0.0286, 1.1029, 0.0017], [0.0035, 0.0017, 0.3469]], "total_site_moment_bohr_magnetons": 0.0, "start_made_by": "relaxation in the learned potential PET-OMat", "start_angstrom": {"symbols": ["Ag", "Ag", "Ag", "Ag", "Ag", "Ag", "Ag", "Ag", "Ag", "Ag", "Ag", "Ag", "Ag", "Ag", "Ag", "Ag", "Ag", "Ag", "Ag", "Ag", "Ag", "Ag", "Ag", "Ag", "Ag", "Ag", "Ag", "Ag", "Ag", "Ag", "Ag", "Ag", "Ag", "Ag", "Ag", "Ag", "Ag", "Ag", "Ag", "Ag", "Ag", "Ag", "Ag", "Ag", "Ag", "Ag", "Ag", "Ag", "Ag", "Ag", "Ag", "Ag", "Ag", "Ag", "Ag", "Ag", "Ag", "Ag", "Ag", "Ag", "Ag", "Ag", "Ag", "Ag", "Ag", "Ag", "Ag", "Ag", "Ag", "Ag", "Ag", "Ag", "Ag", "Ag", "Ag", "Ag", "Ag", "Ag", "Ag", "Ag", "Ag", "Ag", "Ag", "Ag", "Ag", "Ag", "Ag", "Ag", "Ag", "Ag", "Ag", "Ag", "Ag", "Ag", "Ag", "Ag", "Ag", "Ag", "Ag", "Ag"], "cell": [[8.707596, -2.902532, 0.0], [2.902532, 8.707596, 0.0], [2.322026, 1.161013, 21.199068]], "positions": [[11.021211, 4.079211, 16.88076], [5.206446, 4.1582, 17.155065], [5.296016, 6.994522, 17.153913], [2.237293, 1.16633, 17.154943], [11.03289, 1.100667, 17.155405], [12.455213, 5.500447, 19.139728], [6.668747, 5.534104, 19.210138], [9.589259, 2.657854, 19.149111], [3.795747, 2.606174, 19.139265], [3.732892, 5.552141, 19.139755], [-0.008127, 0.016319, 0.010571], [8.709951, 0.014754, 0.010355], [8.705249, 2.922838, 0.026208], [5.210651, 4.075877, 21.194002], [2.883923, 5.822948, 0.010787], [1.460686, 1.498269, 2.080482], [10.183007, 1.446574, 2.080454], [10.120153, 4.392542, 2.080945], [4.32664, 4.340861, 2.071099], [7.247153, 1.464612, 2.010072], [2.894688, 2.919504, 4.33945], [2.883009, 5.898048, 4.064805], [11.678606, 5.832385, 4.065267], [8.619883, 0.004194, 4.066297], [8.709453, 2.840515, 4.065145], [4.288993, 7.327638, 14.664679], [9.570921, -0.274099, 14.938984], [9.044216, 3.734495, 14.664339], [11.366513, 2.102775, 14.664801], [4.868726, 3.152712, 14.665831], [9.279566, 1.719918, 12.680479], [2.859581, 2.92118, 12.670633], [11.018485, 4.080808, 12.609606], [4.670999, 5.236505, 12.680016], [12.765568, 6.440314, 12.679989], [11.311748, 2.048092, 10.610105], [4.931215, 3.218429, 10.609889], [4.352328, 7.274881, 10.625742], [9.563571, -0.276166, 10.594468], [8.984685, 3.780286, 10.610321], [4.636334, 5.278797, 8.539731], [1.150331, 0.558401, 8.540221], [9.2449, 1.762211, 8.540194], [2.897414, 2.917907, 8.610604], [11.056318, 4.077535, 8.549577], [9.626907, -0.328923, 6.555531], [9.047174, 3.846004, 6.554378], [2.549387, 4.89594, 6.555409], [4.871683, 3.26422, 6.555871], [4.344979, 7.272814, 6.281226], [5.216147, 1.176679, 16.88076], [11.01151, 7.060732, 17.155065], [8.198548, 1.189458, 17.153913], [8.042357, 4.068862, 17.154943], [8.130358, 6.905731, 17.155405], [6.650149, 2.597915, 19.139728], [9.571279, -0.27096, 19.210138], [6.686728, 8.462918, 19.149111], [9.600811, 5.508705, 19.139265], [6.635424, -0.252923, 19.139755], [5.796937, 2.918851, 0.010571], [5.807419, 5.819818, 0.010355], [2.900185, 0.020306, 0.026208], [11.015715, 6.978409, 21.194002], [5.786455, 0.017884, 0.010787], [7.26575, 4.400801, 2.080482], [7.280476, 7.251638, 2.080454], [4.315089, 1.49001, 2.080945], [7.229172, -1.464203, 2.071099], [4.344621, 7.269675, 2.010072], [8.699752, 5.822036, 4.33945], [5.785541, 0.092984, 4.064805], [5.873543, 2.929853, 4.065267], [5.717351, 5.809258, 4.066297], [2.904389, -0.062016, 4.065145], [7.191525, 1.522574, 14.664679], [6.668389, 5.530965, 14.938984], [3.239152, 0.831964, 14.664339], [8.463981, 7.907839, 14.664801], [10.673789, 6.055243, 14.665831], [6.377034, 7.524982, 12.680479], [8.664645, 5.823712, 12.670633], [5.213421, 1.178276, 12.609606], [7.573531, -0.568559, 12.680016], [6.960504, 3.537782, 12.679989], [5.506684, -0.85444, 10.610105], [10.736278, 6.120961, 10.609889], [7.25486, 1.469817, 10.625742], [6.661039, 5.528898, 10.594468], [3.179621, 0.877754, 10.610321], [7.538866, -0.526266, 8.539731], [6.955395, 3.460933, 8.540221], [6.342368, 7.567275, 8.540194], [8.702478, 5.820439, 8.610604], [5.251254, 1.175003, 8.549577], [6.724375, 5.476141, 6.555531], [3.24211, 0.943472, 6.554378], [5.451919, -0.909124, 6.555409], [10.676747, 6.166752, 6.555871], [7.247511, 1.46775, 6.281226]]}, "relaxed_by_dft_angstrom": {"symbols": ["Ag", "Ag", "Ag", "Ag", "Ag", "Ag", "Ag", "Ag", "Ag", "Ag", "Ag", "Ag", "Ag", "Ag", "Ag", "Ag", "Ag", "Ag", "Ag", "Ag", "Ag", "Ag", "Ag", "Ag", "Ag", "Ag", "Ag", "Ag", "Ag", "Ag", "Ag", "Ag", "Ag", "Ag", "Ag", "Ag", "Ag", "Ag", "Ag", "Ag", "Ag", "Ag", "Ag", "Ag", "Ag", "Ag", "Ag", "Ag", "Ag", "Ag", "Ag", "Ag", "Ag", "Ag", "Ag", "Ag", "Ag", "Ag", "Ag", "Ag", "Ag", "Ag", "Ag", "Ag", "Ag", "Ag", "Ag", "Ag", "Ag", "Ag", "Ag", "Ag", "Ag", "Ag", "Ag", "Ag", "Ag", "Ag", "Ag", "Ag", "Ag", "Ag", "Ag", "Ag", "Ag", "Ag", "Ag", "Ag", "Ag", "Ag", "Ag", "Ag", "Ag", "Ag", "Ag", "Ag", "Ag", "Ag", "Ag", "Ag"], "cell": [[8.707596, -2.902532, 0.0], [2.902532, 8.707596, 0.0], [2.322026, 1.161013, 21.199068]], "positions": [[11.021211, 4.079211, 16.88076], [5.206446, 4.1582, 17.155065], [5.296016, 6.994522, 17.153913], [2.237293, 1.16633, 17.154943], [11.03289, 1.100667, 17.155405], [12.455213, 5.500447, 19.139728], [6.668747, 5.534104, 19.210138], [9.58926, 2.657854, 19.149111], [3.795747, 2.606173, 19.139265], [3.732892, 5.552141, 19.139755], [-0.008127, 0.016319, 0.010571], [8.709951, 0.014754, 0.010355], [8.705249, 2.922838, 0.026208], [5.210651, 4.075877, 21.194002], [2.883923, 5.822948, 0.010787], [1.460686, 1.498269, 2.080482], [10.183007, 1.446574, 2.080455], [10.120153, 4.392542, 2.080945], [4.32664, 4.340861, 2.071099], [7.247153, 1.464611, 2.010072], [2.894688, 2.919504, 4.33945], [2.883009, 5.898048, 4.064805], [11.678607, 5.832385, 4.065267], [8.619883, 0.004194, 4.066297], [8.709453, 2.840515, 4.065145], [4.288993, 7.327638, 14.664679], [9.570921, -0.274099, 14.938984], [9.044217, 3.734495, 14.664339], [11.366513, 2.102775, 14.664801], [4.868726, 3.152711, 14.665831], [9.279566, 1.719918, 12.680479], [2.859581, 2.92118, 12.670633], [11.018485, 4.080808, 12.609606], [4.670999, 5.236505, 12.680016], [12.765568, 6.440314, 12.679989], [11.311748, 2.048092, 10.610105], [4.931215, 3.218429, 10.609889], [4.352328, 7.274881, 10.625742], [9.563571, -0.276166, 10.594468], [8.984685, 3.780286, 10.610321], [4.636334, 5.278797, 8.539731], [1.150331, 0.558401, 8.540221], [9.2449, 1.762211, 8.540194], [2.897414, 2.917907, 8.610604], [11.056318, 4.077535, 8.549577], [9.626907, -0.328923, 6.555531], [9.047174, 3.846004, 6.554379], [2.549387, 4.89594, 6.555409], [4.871683, 3.26422, 6.555871], [4.344979, 7.272814, 6.281226], [5.216147, 1.176679, 16.88076], [11.01151, 7.060732, 17.155065], [8.198548, 1.189458, 17.153913], [8.042357, 4.068862, 17.154943], [8.130358, 6.905731, 17.155405], [6.650149, 2.597915, 19.139728], [9.571279, -0.27096, 19.210138], [6.686728, 8.462918, 19.149111], [9.600811, 5.508705, 19.139265], [6.635424, -0.252923, 19.139755], [5.796937, 2.918851, 0.010571], [5.807419, 5.819818, 0.010355], [2.900185, 0.020306, 0.026208], [11.015715, 6.978409, 21.194002], [5.786455, 0.017884, 0.010787], [7.26575, 4.400801, 2.080482], [7.280475, 7.251638, 2.080455], [4.315089, 1.49001, 2.080945], [7.229172, -1.464203, 2.071099], [4.344621, 7.269675, 2.010072], [8.699752, 5.822036, 4.33945], [5.785541, 0.092984, 4.064805], [5.873543, 2.929853, 4.065267], [5.717351, 5.809258, 4.066297], [2.904389, -0.062017, 4.065145], [7.191525, 1.522574, 14.664679], [6.668389, 5.530965, 14.938984], [3.239153, 0.831963, 14.664339], [8.463981, 7.907839, 14.664801], [10.67379, 6.055243, 14.665831], [6.377034, 7.524982, 12.680479], [8.664645, 5.823712, 12.670633], [5.213421, 1.178276, 12.609606], [7.573531, -0.568559, 12.680016], [6.960504, 3.537782, 12.679989], [5.506684, -0.85444, 10.610105], [10.736279, 6.120961, 10.609889], [7.25486, 1.469817, 10.625742], [6.661039, 5.528898, 10.594468], [3.179621, 0.877754, 10.610321], [7.538866, -0.526267, 8.539731], [6.955395, 3.460933, 8.540221], [6.342368, 7.567275, 8.540194], [8.702478, 5.820439, 8.610604], [5.251254, 1.175003, 8.549577], [6.724375, 5.476141, 6.555531], [3.24211, 0.943472, 6.554379], [5.451919, -0.909124, 6.555409], [10.676747, 6.166752, 6.555871], [7.247511, 1.46775, 6.281226]]}}, {"cell": "Σ5(100) twist boundary with one Cl", "site": "in place of one Ag, 0.2 Å from site 1, with like sites only 2.71 Å apart, 10 neighbours at 2.58–3.12 Å and the next at 3.63", "energy_from_the_grain_eV": -0.543, "k_mesh": [4, 4, 2], "energy_eV": -753869.1471312462, "stress_GPa": [[0.6918, -0.0122, -0.0074], [-0.0122, 0.7935, 0.0205], [-0.0074, 0.0205, 0.0082]], "total_site_moment_bohr_magnetons": 0.0, "start_made_by": "relaxation in the learned potential PET-OMat", "start_angstrom": {"symbols": ["Ag", "Ag", "Cl", "Ag", "Ag", "Ag", "Ag", "Ag", "Ag", "Ag", "Ag", "Ag", "Ag", "Ag", "Ag", "Ag", "Ag", "Ag", "Ag", "Ag", "Ag", "Ag", "Ag", "Ag", "Ag", "Ag", "Ag", "Ag", "Ag", "Ag", "Ag", "Ag", "Ag", "Ag", "Ag", "Ag", "Ag", "Ag", "Ag", "Ag", "Ag", "Ag", "Ag", "Ag", "Ag", "Ag", "Ag", "Ag", "Ag", "Ag", "Ag", "Ag", "Ag", "Ag", "Ag", "Ag", "Ag", "Ag", "Ag", "Ag", "Ag", "Ag", "Ag", "Ag", "Ag", "Ag", "Ag", "Ag", "Ag", "Ag", "Ag", "Ag", "Ag", "Ag", "Ag", "Ag", "Ag", "Ag", "Ag", "Ag", "Ag", "Ag", "Ag", "Ag", "Ag", "Ag", "Ag", "Ag", "Ag", "Ag", "Ag", "Ag", "Ag", "Ag", "Ag", "Ag", "Ag", "Ag", "Ag", "Ag"], "cell": [[8.707596, -2.902532, 0.0], [2.902532, 8.707596, 0.0], [2.322026, 1.161013, 21.199068]], "positions": [[10.87175, 4.066715, 16.887778], [5.182988, 4.079341, 17.212899], [5.268364, 7.001271, 17.015425], [2.253688, 1.226113, 17.169747], [11.015749, 1.124411, 17.168263], [12.441408, 5.499125, 19.181177], [6.686926, 5.492024, 19.230488], [9.573334, 2.629411, 19.16763], [3.779619, 2.583229, 19.166179], [3.708089, 5.517223, 19.186932], [-0.010988, -0.014172, 0.021219], [8.695304, -0.017477, 0.040526], [8.700725, 2.902029, 0.039482], [5.202607, 4.055838, 21.204689], [2.882981, 5.797649, 0.018507], [1.455247, 1.474015, 2.094411], [10.173766, 1.422539, 2.098392], [10.112238, 4.36803, 2.094063], [4.318553, 4.317391, 2.084913], [7.24624, 1.441783, 2.024827], [2.887572, 2.909223, 4.348167], [2.876432, 5.876782, 4.069232], [11.669248, 5.802798, 4.067548], [8.60655, -0.028668, 4.084541], [8.703016, 2.819583, 4.081605], [4.271981, 7.37911, 14.655759], [9.561779, -0.271689, 14.944541], [9.058793, 3.755003, 14.646825], [11.360419, 2.112764, 14.663922], [4.897829, 3.205849, 14.664563], [9.287426, 1.741024, 12.672459], [2.875687, 2.965205, 12.654581], [11.03618, 4.110625, 12.617681], [4.682634, 5.274245, 12.684547], [12.770743, 6.477384, 12.688453], [11.323852, 2.083742, 10.604715], [4.943357, 3.251196, 10.607507], [4.363096, 7.309052, 10.627488], [9.576517, -0.249408, 10.593286], [9.00341, 3.810472, 10.615198], [4.647878, 5.308987, 8.546101], [1.161191, 0.587917, 8.540154], [9.255099, 1.793384, 8.544929], [2.912536, 2.94589, 8.611768], [11.067122, 4.11176, 8.549607], [9.640172, -0.292332, 6.567874], [9.059769, 3.87209, 6.553297], [2.56167, 4.922957, 6.569785], [4.884469, 3.302465, 6.554537], [4.347698, 7.289113, 6.287866], [5.22402, 1.157402, 16.878235], [11.038372, 7.025081, 17.179104], [8.182106, 1.144522, 17.169888], [7.991669, 4.012744, 17.137492], [8.197961, 6.858674, 17.140771], [6.648228, 2.570226, 19.165639], [9.560241, -0.291753, 19.232622], [6.697693, 8.443673, 19.160898], [9.59091, 5.475243, 19.150241], [6.624323, -0.279109, 19.149225], [5.798294, 2.890344, 0.038255], [5.798656, 5.793196, 0.01643], [2.894314, -0.002448, 0.04516], [10.998325, 6.959866, 21.21671], [5.776851, -0.007097, 0.025507], [7.258411, 4.37818, 2.094759], [7.266795, 7.225736, 2.09496], [4.303159, 1.466488, 2.088927], [7.22167, -1.491282, 2.080373], [4.342084, 7.243307, 2.025259], [8.691849, 5.814486, 4.349623], [5.778553, 0.069974, 4.063775], [5.862173, 2.897313, 4.067953], [5.705699, 5.77656, 4.085167], [2.89994, -0.084581, 4.082443], [7.207302, 1.554233, 14.67297], [6.756786, 5.483727, 14.846751], [3.251156, 0.923894, 14.642904], [8.455162, 7.950246, 14.660376], [10.64992, 6.092752, 14.671041], [6.380777, 7.566271, 12.68656], [8.677518, 5.863692, 12.649879], [5.22911, 1.211506, 12.603506], [7.580543, -0.53334, 12.676883], [6.975052, 3.5504, 12.657656], [5.514134, -0.820617, 10.603719], [10.74813, 6.152942, 10.611726], [7.265386, 1.498076, 10.617233], [6.670124, 5.561793, 10.591811], [3.189345, 0.90983, 10.610189], [7.550931, -0.497425, 8.542693], [6.969805, 3.491057, 8.540672], [6.351141, 7.599894, 8.544604], [8.717152, 5.846445, 8.614051], [5.261044, 1.208247, 8.545631], [6.736925, 5.513026, 6.569567], [3.253038, 0.970326, 6.552909], [5.463312, -0.882436, 6.568525], [10.688452, 6.203865, 6.553809], [7.250804, 1.483846, 6.286344]]}, "relaxed_by_dft_angstrom": {"symbols": ["Ag", "Ag", "Cl", "Ag", "Ag", "Ag", "Ag", "Ag", "Ag", "Ag", "Ag", "Ag", "Ag", "Ag", "Ag", "Ag", "Ag", "Ag", "Ag", "Ag", "Ag", "Ag", "Ag", "Ag", "Ag", "Ag", "Ag", "Ag", "Ag", "Ag", "Ag", "Ag", "Ag", "Ag", "Ag", "Ag", "Ag", "Ag", "Ag", "Ag", "Ag", "Ag", "Ag", "Ag", "Ag", "Ag", "Ag", "Ag", "Ag", "Ag", "Ag", "Ag", "Ag", "Ag", "Ag", "Ag", "Ag", "Ag", "Ag", "Ag", "Ag", "Ag", "Ag", "Ag", "Ag", "Ag", "Ag", "Ag", "Ag", "Ag", "Ag", "Ag", "Ag", "Ag", "Ag", "Ag", "Ag", "Ag", "Ag", "Ag", "Ag", "Ag", "Ag", "Ag", "Ag", "Ag", "Ag", "Ag", "Ag", "Ag", "Ag", "Ag", "Ag", "Ag", "Ag", "Ag", "Ag", "Ag", "Ag", "Ag"], "cell": [[8.707596, -2.902532, 0.0], [2.902532, 8.707596, 0.0], [2.322026, 1.161013, 21.199068]], "positions": [[10.87221, 4.067252, 16.892383], [5.178296, 4.072883, 17.212572], [5.283708, 6.995087, 16.97016], [2.263416, 1.228812, 17.171932], [11.015098, 1.128722, 17.169555], [12.440141, 5.500041, 19.189423], [6.685624, 5.491786, 19.243083], [9.57516, 2.627555, 19.175193], [3.778715, 2.583166, 19.171611], [3.709586, 5.517226, 19.196651], [-0.007952, -0.014731, 0.026712], [8.692979, -0.019095, 0.048124], [8.701366, 2.905454, 0.043446], [5.196723, 4.05678, 21.21551], [2.880909, 5.800186, 0.025706], [1.456636, 1.473151, 2.101369], [10.170367, 1.423598, 2.104546], [10.113843, 4.372232, 2.099972], [4.316168, 4.316586, 2.091012], [7.244471, 1.444633, 2.024902], [2.889158, 2.909131, 4.354248], [2.875797, 5.876267, 4.07151], [11.670572, 5.808048, 4.069318], [8.609163, -0.024979, 4.086393], [8.703751, 2.825315, 4.083254], [4.263425, 7.375926, 14.62701], [9.555226, -0.270802, 14.946961], [9.060979, 3.751599, 14.652045], [11.3576, 2.105351, 14.660836], [4.898122, 3.212404, 14.662915], [9.28515, 1.740525, 12.668761], [2.878419, 2.964355, 12.643917], [11.029597, 4.109054, 12.608505], [4.681804, 5.273265, 12.67576], [12.766081, 6.482169, 12.682559], [11.322442, 2.081505, 10.599559], [4.944673, 3.252357, 10.600795], [4.361693, 7.311438, 10.621477], [9.575186, -0.250768, 10.591684], [9.00351, 3.809702, 10.611018], [4.645514, 5.309106, 8.542561], [1.160087, 0.590031, 8.538928], [9.256909, 1.789085, 8.545139], [2.913971, 2.944091, 8.611719], [11.064759, 4.111549, 8.550382], [9.636281, -0.29391, 6.565476], [9.059734, 3.864119, 6.552668], [2.560227, 4.920171, 6.565464], [4.890204, 3.298103, 6.555409], [4.347528, 7.289427, 6.28356], [5.225322, 1.160091, 16.874227], [11.044005, 7.024768, 17.17704], [8.180011, 1.150172, 17.171663], [7.993163, 4.01618, 17.138312], [8.206494, 6.868101, 17.147596], [6.648144, 2.577681, 19.173865], [9.559575, -0.294384, 19.238577], [6.695439, 8.442076, 19.171684], [9.590518, 5.475267, 19.151877], [6.625592, -0.276111, 19.15503], [5.797567, 2.889876, 0.044685], [5.798548, 5.788542, 0.022605], [2.898233, -0.003281, 0.051431], [10.997724, 6.960878, 21.226421], [5.775463, -0.007179, 0.029771], [7.258833, 4.375067, 2.100837], [7.267115, 7.22109, 2.098195], [4.303427, 1.465314, 2.09097], [7.224407, -1.487354, 2.081231], [4.344749, 7.243435, 2.029247], [8.697188, 5.815723, 4.356289], [5.778812, 0.065831, 4.062796], [5.859188, 2.896856, 4.071347], [5.710899, 5.775636, 4.086391], [2.904874, -0.082993, 4.085404], [7.208114, 1.553106, 14.674701], [6.767814, 5.47868, 14.835488], [3.245444, 0.930779, 14.640492], [8.446855, 7.948744, 14.660241], [10.641928, 6.095005, 14.671622], [6.380438, 7.568555, 12.681355], [8.677003, 5.863943, 12.642699], [5.229754, 1.213068, 12.598545], [7.574795, -0.52943, 12.672701], [6.976199, 3.54622, 12.652744], [5.512262, -0.820236, 10.598609], [10.745441, 6.155816, 10.607795], [7.265943, 1.49829, 10.610853], [6.669683, 5.55966, 10.58896], [3.18987, 0.908439, 10.606409], [7.548897, -0.498634, 8.539503], [6.971951, 3.491364, 8.539274], [6.351678, 7.597997, 8.544307], [8.717158, 5.845491, 8.613529], [5.260558, 1.208049, 8.546684], [6.736212, 5.514329, 6.568648], [3.253168, 0.965457, 6.55306], [5.464854, -0.878702, 6.566398], [10.689813, 6.199464, 6.551512], [7.251905, 1.480313, 6.280196]]}}, {"cell": "Σ5(100) twist boundary with one Cl", "site": "in place of one Ag, 0.2 Å from site 2, 12 neighbours at 2.91–3.28 Å and the next at 4.05", "energy_from_the_grain_eV": -0.463, "k_mesh": [4, 4, 2], "energy_eV": -753869.0629212867, "stress_GPa": [[0.696, -0.0184, -0.0313], [-0.0184, 0.727, -0.0046], [-0.0313, -0.0046, -0.0931]], "total_site_moment_bohr_magnetons": 0.0, "start_made_by": "relaxation in the learned potential PET-OMat", "start_angstrom": {"symbols": ["Ag", "Ag", "Ag", "Ag", "Ag", "Ag", "Ag", "Ag", "Ag", "Ag", "Ag", "Ag", "Ag", "Ag", "Ag", "Ag", "Ag", "Ag", "Ag", "Ag", "Ag", "Ag", "Ag", "Ag", "Ag", "Ag", "Ag", "Ag", "Ag", "Ag", "Ag", "Ag", "Ag", "Ag", "Ag", "Ag", "Ag", "Ag", "Ag", "Ag", "Ag", "Ag", "Ag", "Ag", "Ag", "Ag", "Ag", "Ag", "Ag", "Ag", "Cl", "Ag", "Ag", "Ag", "Ag", "Ag", "Ag", "Ag", "Ag", "Ag", "Ag", "Ag", "Ag", "Ag", "Ag", "Ag", "Ag", "Ag", "Ag", "Ag", "Ag", "Ag", "Ag", "Ag", "Ag", "Ag", "Ag", "Ag", "Ag", "Ag", "Ag", "Ag", "Ag", "Ag", "Ag", "Ag", "Ag", "Ag", "Ag", "Ag", "Ag", "Ag", "Ag", "Ag", "Ag", "Ag", "Ag", "Ag", "Ag", "Ag"], "cell": [[8.707596, -2.902532, 0.0], [2.902532, 8.707596, 0.0], [2.322026, 1.161013, 21.199068]], "positions": [[11.022903, 4.084112, 16.891307], [5.199743, 4.219872, 17.158166], [5.300919, 7.020464, 17.16422], [2.188961, 1.16406, 17.160086], [11.05657, 1.106049, 17.168089], [12.462355, 5.500127, 19.159044], [6.671684, 5.54298, 19.220861], [9.589531, 2.674963, 19.169883], [3.780082, 2.631555, 19.190117], [3.728803, 5.556457, 19.159634], [-0.008134, 0.025857, 0.028058], [8.701148, 0.028729, 0.039858], [8.707921, 2.931301, 0.040344], [5.215062, 4.08697, 21.211764], [2.879785, 5.818624, 0.040305], [1.465103, 1.507083, 2.096657], [10.18401, 1.450905, 2.098115], [10.125688, 4.399232, 2.09702], [4.32814, 4.349722, 2.089439], [7.245676, 1.475742, 2.027303], [2.896745, 2.925554, 4.35089], [2.883009, 5.906959, 4.079453], [11.681089, 5.842608, 4.076617], [8.618705, 0.013019, 4.079663], [8.71069, 2.847563, 4.071583], [4.285383, 7.331703, 14.67315], [9.569626, -0.273046, 14.944668], [9.04243, 3.724539, 14.67496], [11.369122, 2.103533, 14.671969], [4.883501, 3.213848, 14.616659], [9.295272, 1.7228, 12.663634], [2.857617, 2.924228, 12.660943], [11.016202, 4.080272, 12.614865], [4.664382, 5.253487, 12.663524], [12.74536, 6.434925, 12.66468], [11.310679, 2.04844, 10.604294], [4.930588, 3.218631, 10.603962], [4.34928, 7.274383, 10.620546], [9.561732, -0.278459, 10.589885], [8.984458, 3.777085, 10.604917], [4.634958, 5.279382, 8.537816], [1.149366, 0.55485, 8.5391], [9.243771, 1.758672, 8.539135], [2.895878, 2.916149, 8.613562], [11.055288, 4.074977, 8.549086], [9.62759, -0.334087, 6.561739], [9.04592, 3.843174, 6.559925], [2.548729, 4.892275, 6.560797], [4.869966, 3.259928, 6.565224], [4.345746, 7.274305, 6.285691], [5.220963, 1.181461, 16.729766], [10.999089, 7.070361, 17.165281], [8.26121, 1.212285, 17.152868], [8.045249, 4.062427, 17.168975], [8.144988, 6.860082, 17.157758], [6.673794, 2.626521, 19.189343], [9.573707, -0.262538, 19.219672], [6.670352, 8.449379, 19.20092], [9.61312, 5.522028, 19.159435], [6.65841, -0.260993, 19.185982], [5.806157, 2.941169, 0.040517], [5.810132, 5.82634, 0.027776], [2.904646, 0.028867, 0.038161], [11.030031, 6.981919, 21.221828], [5.792936, 0.025862, 0.027636], [7.270872, 4.414069, 2.097544], [7.282393, 7.261775, 2.097214], [4.318224, 1.499296, 2.097828], [7.230939, -1.455844, 2.088873], [4.34622, 7.27963, 2.024319], [8.702266, 5.827993, 4.352242], [5.785201, 0.103585, 4.079035], [5.877806, 2.943077, 4.079791], [5.717888, 5.819978, 4.07679], [2.904178, -0.053684, 4.074567], [7.249424, 1.500438, 14.612542], [6.667669, 5.530492, 14.945049], [3.174157, 0.849807, 14.613266], [8.440628, 7.844434, 14.6112], [10.663872, 6.053037, 14.677247], [6.370098, 7.52349, 12.670744], [8.667469, 5.80414, 12.654357], [5.210949, 1.178295, 12.60726], [7.572234, -0.575134, 12.671325], [6.96238, 3.537935, 12.672836], [5.504988, -0.856557, 10.605006], [10.733614, 6.118229, 10.603908], [7.254414, 1.467905, 10.62194], [6.65941, 5.527596, 10.589732], [3.178235, 0.876671, 10.604957], [7.537892, -0.528278, 8.540451], [6.955009, 3.458842, 8.542002], [6.342025, 7.564301, 8.540851], [8.701072, 5.817723, 8.610914], [5.251725, 1.172272, 8.551727], [6.724155, 5.471612, 6.560497], [3.243541, 0.942675, 6.561048], [5.450652, -0.91149, 6.560948], [10.674721, 6.163687, 6.562364], [7.247929, 1.468332, 6.28801]]}, "relaxed_by_dft_angstrom": {"symbols": ["Ag", "Ag", "Ag", "Ag", "Ag", "Ag", "Ag", "Ag", "Ag", "Ag", "Ag", "Ag", "Ag", "Ag", "Ag", "Ag", "Ag", "Ag", "Ag", "Ag", "Ag", "Ag", "Ag", "Ag", "Ag", "Ag", "Ag", "Ag", "Ag", "Ag", "Ag", "Ag", "Ag", "Ag", "Ag", "Ag", "Ag", "Ag", "Ag", "Ag", "Ag", "Ag", "Ag", "Ag", "Ag", "Ag", "Ag", "Ag", "Ag", "Ag", "Cl", "Ag", "Ag", "Ag", "Ag", "Ag", "Ag", "Ag", "Ag", "Ag", "Ag", "Ag", "Ag", "Ag", "Ag", "Ag", "Ag", "Ag", "Ag", "Ag", "Ag", "Ag", "Ag", "Ag", "Ag", "Ag", "Ag", "Ag", "Ag", "Ag", "Ag", "Ag", "Ag", "Ag", "Ag", "Ag", "Ag", "Ag", "Ag", "Ag", "Ag", "Ag", "Ag", "Ag", "Ag", "Ag", "Ag", "Ag", "Ag", "Ag"], "cell": [[8.707596, -2.902532, 0.0], [2.902532, 8.707596, 0.0], [2.322026, 1.161013, 21.199068]], "positions": [[11.022562, 4.085, 16.88585], [5.205392, 4.214334, 17.161724], [5.294467, 7.024431, 17.16581], [2.196389, 1.172458, 17.166758], [11.056404, 1.113322, 17.167991], [12.461345, 5.503363, 19.162061], [6.670578, 5.542035, 19.227246], [9.588119, 2.673649, 19.177791], [3.77841, 2.634281, 19.200931], [3.730595, 5.555102, 19.162821], [-0.009733, 0.030617, 0.034725], [8.702243, 0.02995, 0.048734], [8.709158, 2.930372, 0.042612], [5.216837, 4.088527, 21.221618], [2.874956, 5.820014, 0.048018], [1.466737, 1.505253, 2.101186], [10.182986, 1.451684, 2.103046], [10.126308, 4.399742, 2.101506], [4.326912, 4.349709, 2.096062], [7.247449, 1.473203, 2.029668], [2.8966, 2.927192, 4.355652], [2.882538, 5.904241, 4.08432], [11.678682, 5.841044, 4.077713], [8.623852, 0.010409, 4.083624], [8.712009, 2.848511, 4.075357], [4.28836, 7.322053, 14.670201], [9.570887, -0.272394, 14.949337], [9.037783, 3.738881, 14.671051], [11.357071, 2.102017, 14.667502], [4.878706, 3.230357, 14.61058], [9.294391, 1.728453, 12.655849], [2.854845, 2.918461, 12.65567], [11.017028, 4.080992, 12.606346], [4.657805, 5.255017, 12.653028], [12.745167, 6.427948, 12.654201], [11.306175, 2.045988, 10.601222], [4.927897, 3.218563, 10.601525], [4.351451, 7.271303, 10.612491], [9.560509, -0.280601, 10.586205], [8.984078, 3.778839, 10.600429], [4.632556, 5.277538, 8.533642], [1.153687, 0.553638, 8.537497], [9.243122, 1.758017, 8.538316], [2.895228, 2.915665, 8.614536], [11.053961, 4.076351, 8.552386], [9.626645, -0.332932, 6.561534], [9.049153, 3.841305, 6.558432], [2.548095, 4.895444, 6.561489], [4.873083, 3.258211, 6.563706], [4.343743, 7.271965, 6.27898], [5.231549, 1.178028, 16.660402], [10.997389, 7.06526, 17.165117], [8.254014, 1.207602, 17.160428], [8.051559, 4.063131, 17.170454], [8.136836, 6.869314, 17.162963], [6.673343, 2.630589, 19.203696], [9.572455, -0.261442, 19.226531], [6.667865, 8.449262, 19.215159], [9.610386, 5.524404, 19.162401], [6.661009, -0.262287, 19.200758], [5.809338, 2.941748, 0.049408], [5.806068, 5.823269, 0.035529], [2.904827, 0.028674, 0.039547], [11.028798, 6.977328, 21.23145], [5.79164, 0.024199, 0.036073], [7.270454, 4.408703, 2.100313], [7.280591, 7.258002, 2.099961], [4.319407, 1.49809, 2.103147], [7.230687, -1.455067, 2.093555], [4.34522, 7.279091, 2.027061], [8.701516, 5.825206, 4.357253], [5.78653, 0.096688, 4.077224], [5.875561, 2.939735, 4.081759], [5.721201, 5.817171, 4.078549], [2.905826, -0.052899, 4.075556], [7.264524, 1.504337, 14.609504], [6.666543, 5.530713, 14.948486], [3.160823, 0.847887, 14.608097], [8.440755, 7.828243, 14.601649], [10.67399, 6.058269, 14.671868], [6.372808, 7.52131, 12.665204], [8.672381, 5.803989, 12.640358], [5.211782, 1.178715, 12.609387], [7.573082, -0.568775, 12.665688], [6.956884, 3.538754, 12.668145], [5.506196, -0.854154, 10.601695], [10.736924, 6.121784, 10.599176], [7.252292, 1.470272, 10.615881], [6.657893, 5.525324, 10.585301], [3.181171, 0.873795, 10.601669], [7.536695, -0.528554, 8.537246], [6.956026, 3.461503, 8.540599], [6.344467, 7.562624, 8.540324], [8.701593, 5.819459, 8.610736], [5.251583, 1.174483, 8.551136], [6.723389, 5.474033, 6.559042], [3.244046, 0.939687, 6.558451], [5.45459, -0.907178, 6.558888], [10.680228, 6.160027, 6.56243], [7.250113, 1.472127, 6.283277]]}}, {"cell": "Σ5(100) twist boundary with one Cl", "site": "interstitial, 6 neighbours at 2.57–2.88 Å and the next at 3.35", "energy_from_the_grain_eV": -0.189, "k_mesh": [4, 4, 2], "energy_eV": -761472.6637026044, "stress_GPa": [[-0.388, -0.0658, -0.1459], [-0.0658, -0.5478, 0.1283], [-0.1459, 0.1283, -0.8738]], "total_site_moment_bohr_magnetons": 0.0, "start_made_by": "relaxation in the learned potential PET-OMat", "start_angstrom": {"symbols": ["Ag", "Ag", "Ag", "Ag", "Ag", "Ag", "Ag", "Ag", "Ag", "Ag", "Ag", "Ag", "Ag", "Ag", "Ag", "Ag", "Ag", "Ag", "Ag", "Ag", "Ag", "Ag", "Ag", "Ag", "Ag", "Ag", "Ag", "Ag", "Ag", "Ag", "Ag", "Ag", "Ag", "Ag", "Ag", "Ag", "Ag", "Ag", "Ag", "Ag", "Ag", "Ag", "Ag", "Ag", "Ag", "Ag", "Ag", "Ag", "Ag", "Ag", "Ag", "Ag", "Ag", "Ag", "Ag", "Ag", "Ag", "Ag", "Ag", "Ag", "Ag", "Ag", "Ag", "Ag", "Ag", "Ag", "Ag", "Ag", "Ag", "Ag", "Ag", "Ag", "Ag", "Ag", "Ag", "Ag", "Ag", "Ag", "Ag", "Ag", "Ag", "Ag", "Ag", "Ag", "Ag", "Ag", "Ag", "Ag", "Ag", "Ag", "Ag", "Ag", "Ag", "Ag", "Ag", "Ag", "Ag", "Ag", "Ag", "Ag", "Cl"], "cell": [[8.707596, -2.902532, 0.0], [2.902532, 8.707596, 0.0], [2.322026, 1.161013, 21.199068]], "positions": [[11.134058, 3.467742, 16.924502], [5.492609, 4.036246, 17.188507], [5.25493, 6.780076, 17.202173], [2.422373, 0.865502, 17.326723], [11.528455, 0.605018, 16.821327], [12.614309, 5.33888, 19.383551], [6.752125, 5.456425, 19.303822], [9.698865, 2.634544, 19.253781], [3.92716, 2.493041, 19.197053], [3.835529, 5.357515, 19.206544], [0.080692, -0.01202, 0.042991], [8.79337, -0.076166, 0.054853], [8.787559, 2.838038, 0.112256], [5.311153, 3.961574, 21.241297], [2.98594, 5.695868, 0.134686], [1.551903, 1.420163, 2.126416], [10.258948, 1.358219, 2.130274], [10.211052, 4.334648, 2.119632], [4.41457, 4.247944, 2.119189], [7.329012, 1.397395, 2.05597], [2.929767, 2.870753, 4.360695], [2.986886, 5.833711, 4.06092], [11.753522, 5.770648, 4.10508], [8.693237, -0.062517, 4.087494], [8.816536, 2.766726, 4.116752], [4.270693, 7.319726, 14.659723], [9.550437, -0.214024, 14.67781], [8.955338, 3.811446, 14.626511], [11.231304, 2.118521, 14.524408], [4.784253, 3.254713, 14.646609], [9.169695, 1.801719, 12.588789], [2.810476, 2.96558, 12.574757], [10.951372, 4.144835, 12.582356], [4.601588, 5.294048, 12.63613], [12.69882, 6.460892, 12.633567], [11.238641, 2.107985, 10.584392], [4.864136, 3.269954, 10.571661], [4.27736, 7.316367, 10.58988], [9.483247, -0.236019, 10.568301], [8.9079, 3.837889, 10.578035], [4.56058, 5.315076, 8.516793], [1.074723, 0.590345, 8.537444], [9.17797, 1.805292, 8.543088], [2.83837, 2.969429, 8.604674], [10.988405, 4.120665, 8.526155], [9.575787, -0.290273, 6.599685], [8.968161, 3.884732, 6.569223], [2.460443, 4.931296, 6.53947], [4.814075, 3.305288, 6.532853], [4.314752, 7.271503, 6.295398], [5.158354, 1.231019, 16.868193], [10.29036, 8.31182, 16.513327], [9.003993, 1.70908, 16.724442], [8.238937, 4.265948, 17.226557], [7.980475, 7.008993, 17.21032], [6.850532, 2.481653, 19.097089], [9.658727, -0.219129, 19.060017], [6.781515, 8.335199, 19.336706], [9.649649, 5.507382, 19.300343], [6.721017, -0.316605, 19.217053], [5.870376, 2.829745, 0.081476], [5.916905, 5.74576, 0.121497], [3.027675, -0.034535, 0.086579], [11.143333, 6.951493, 21.229843], [5.902708, -0.059582, 0.032399], [7.37327, 4.331021, 2.139615], [7.382963, 7.197563, 2.12619], [4.403668, 1.415854, 2.144209], [7.322697, -1.532033, 2.117137], [4.437295, 7.231727, 2.043621], [8.74219, 5.779556, 4.357869], [5.889733, 0.032406, 4.087303], [5.955807, 2.875737, 4.110967], [5.792234, 5.751018, 4.063232], [3.004528, -0.135073, 4.127467], [7.094911, 1.606439, 14.646153], [6.636808, 5.548679, 14.921642], [3.117566, 0.95418, 14.664714], [8.265806, 7.939876, 14.610081], [10.576705, 6.156376, 14.543101], [6.283497, 7.596073, 12.644574], [8.565039, 5.868338, 12.627942], [5.124746, 1.242265, 12.589429], [7.4612, -0.49747, 12.633307], [6.864228, 3.584973, 12.649943], [5.424382, -0.804609, 10.588313], [10.657948, 6.168958, 10.58753], [7.163594, 1.516071, 10.593656], [6.586041, 5.576515, 10.568355], [3.111278, 0.92026, 10.568772], [7.462068, -0.491231, 8.529576], [6.883399, 3.496283, 8.528882], [6.274091, 7.603389, 8.534369], [8.64282, 5.867723, 8.600444], [5.18652, 1.216899, 8.522673], [6.670512, 5.510569, 6.579833], [3.159082, 0.979757, 6.578713], [5.365418, -0.879668, 6.552072], [10.625665, 6.212106, 6.534624], [7.224807, 1.470236, 6.30147], [11.406576, 6.075333, 17.071583]]}, "relaxed_by_dft_angstrom": {"symbols": ["Ag", "Ag", "Ag", "Ag", "Ag", "Ag", "Ag", "Ag", "Ag", "Ag", "Ag", "Ag", "Ag", "Ag", "Ag", "Ag", "Ag", "Ag", "Ag", "Ag", "Ag", "Ag", "Ag", "Ag", "Ag", "Ag", "Ag", "Ag", "Ag", "Ag", "Ag", "Ag", "Ag", "Ag", "Ag", "Ag", "Ag", "Ag", "Ag", "Ag", "Ag", "Ag", "Ag", "Ag", "Ag", "Ag", "Ag", "Ag", "Ag", "Ag", "Ag", "Ag", "Ag", "Ag", "Ag", "Ag", "Ag", "Ag", "Ag", "Ag", "Ag", "Ag", "Ag", "Ag", "Ag", "Ag", "Ag", "Ag", "Ag", "Ag", "Ag", "Ag", "Ag", "Ag", "Ag", "Ag", "Ag", "Ag", "Ag", "Ag", "Ag", "Ag", "Ag", "Ag", "Ag", "Ag", "Ag", "Ag", "Ag", "Ag", "Ag", "Ag", "Ag", "Ag", "Ag", "Ag", "Ag", "Ag", "Ag", "Ag", "Cl"], "cell": [[8.707596, -2.902532, 0.0], [2.902532, 8.707596, 0.0], [2.322026, 1.161013, 21.199068]], "positions": [[11.1466, 3.45003, 16.923693], [5.485107, 4.042261, 17.184711], [5.260131, 6.78264, 17.19817], [2.427454, 0.862709, 17.315814], [11.523735, 0.6007, 16.810882], [12.615708, 5.351189, 19.39399], [6.75221, 5.457631, 19.310567], [9.696766, 2.637385, 19.257343], [3.921331, 2.498695, 19.197047], [3.841303, 5.370166, 19.216536], [0.079982, -0.00832, 0.053053], [8.794075, -0.077197, 0.056049], [8.786672, 2.839539, 0.115661], [5.311155, 3.957654, 21.247948], [2.983195, 5.695261, 0.140622], [1.552084, 1.415081, 2.135578], [10.255762, 1.35182, 2.130263], [10.212427, 4.334023, 2.127975], [4.415624, 4.248389, 2.116809], [7.33138, 1.394904, 2.057864], [2.931245, 2.868641, 4.362189], [2.991423, 5.822521, 4.059791], [11.751617, 5.766204, 4.107666], [8.695192, -0.068696, 4.091239], [8.820672, 2.762989, 4.117962], [4.283654, 7.312056, 14.650774], [9.553379, -0.214592, 14.677486], [8.95544, 3.811654, 14.627299], [11.236726, 2.120987, 14.51987], [4.789497, 3.252181, 14.64363], [9.173121, 1.800331, 12.5867], [2.813622, 2.963755, 12.566251], [10.952007, 4.145459, 12.577262], [4.602623, 5.292366, 12.627708], [12.697631, 6.460141, 12.628379], [11.237808, 2.109305, 10.581049], [4.867768, 3.270961, 10.56756], [4.276369, 7.31606, 10.583404], [9.482205, -0.237779, 10.564963], [8.907193, 3.835396, 10.575716], [4.559259, 5.313997, 8.516878], [1.072832, 0.593807, 8.536717], [9.180234, 1.804914, 8.543008], [2.838724, 2.969946, 8.606473], [10.985143, 4.123946, 8.525763], [9.572321, -0.28352, 6.599399], [8.967508, 3.881585, 6.563622], [2.464888, 4.935805, 6.53957], [4.816392, 3.305409, 6.529732], [4.315419, 7.272933, 6.29194], [5.162323, 1.238946, 16.861781], [10.292715, 8.315385, 16.524711], [9.00131, 1.711183, 16.733243], [8.233701, 4.270215, 17.222531], [7.977431, 7.016793, 17.215809], [6.842855, 2.487184, 19.097074], [9.658023, -0.221092, 19.065198], [6.776109, 8.337849, 19.344039], [9.643575, 5.509455, 19.30694], [6.721779, -0.312535, 19.228658], [5.870395, 2.831834, 0.086136], [5.91735, 5.749489, 0.127967], [3.025805, -0.031934, 0.090398], [11.142051, 6.952888, 21.236161], [5.900996, -0.054198, 0.034504], [7.375454, 4.328976, 2.143995], [7.38291, 7.198928, 2.127727], [4.408481, 1.4165, 2.148169], [7.320251, -1.531118, 2.122246], [4.436887, 7.231832, 2.045645], [8.739503, 5.777448, 4.359924], [5.892521, 0.028624, 4.089223], [5.953654, 2.875794, 4.110008], [5.796231, 5.748552, 4.06181], [3.011198, -0.135543, 4.130923], [7.10016, 1.60059, 14.644268], [6.640756, 5.546026, 14.92226], [3.112696, 0.950015, 14.657678], [8.266666, 7.934183, 14.614025], [10.58725, 6.157639, 14.533538], [6.286658, 7.599945, 12.636648], [8.563995, 5.865429, 12.625743], [5.127499, 1.242189, 12.585548], [7.458242, -0.496347, 12.629771], [6.864705, 3.579348, 12.645642], [5.42142, -0.803141, 10.584572], [10.654716, 6.171559, 10.584769], [7.165799, 1.514589, 10.588891], [6.586603, 5.576912, 10.56829], [3.11016, 0.918231, 10.565034], [7.456234, -0.490024, 8.526216], [6.885181, 3.499062, 8.526716], [6.273578, 7.601569, 8.533636], [8.639918, 5.867516, 8.59985], [5.183561, 1.220436, 8.520178], [6.666114, 5.509919, 6.575816], [3.154605, 0.980758, 6.578], [5.361152, -0.875175, 6.54858], [10.626205, 6.216157, 6.531611], [7.221635, 1.474271, 6.296327], [11.383104, 6.054863, 17.080402]]}}, {"cell": "Σ5(100) twist boundary with one Cl", "site": "in place of one Ag, 0.2 Å from site 3, with like sites only 2.85 Å apart, 12 neighbours at 2.79–3.24 Å and the next at 3.87", "energy_from_the_grain_eV": -0.118, "k_mesh": [4, 4, 2], "energy_eV": -753868.7190999191, "stress_GPa": [[0.7275, -0.0122, -0.1142], [-0.0122, 0.7689, 0.0312], [-0.1142, 0.0312, -0.0811]], "total_site_moment_bohr_magnetons": 0.0, "start_made_by": "relaxation in the learned potential PET-OMat", "start_angstrom": {"symbols": ["Ag", "Ag", "Ag", "Ag", "Ag", "Ag", "Ag", "Ag", "Ag", "Ag", "Ag", "Ag", "Ag", "Ag", "Ag", "Ag", "Ag", "Ag", "Ag", "Ag", "Ag", "Ag", "Ag", "Ag", "Ag", "Ag", "Ag", "Ag", "Ag", "Ag", "Ag", "Ag", "Ag", "Ag", "Ag", "Ag", "Ag", "Ag", "Ag", "Ag", "Ag", "Ag", "Cl", "Ag", "Ag", "Ag", "Ag", "Ag", "Ag", "Ag", "Ag", "Ag", "Ag", "Ag", "Ag", "Ag", "Ag", "Ag", "Ag", "Ag", "Ag", "Ag", "Ag", "Ag", "Ag", "Ag", "Ag", "Ag", "Ag", "Ag", "Ag", "Ag", "Ag", "Ag", "Ag", "Ag", "Ag", "Ag", "Ag", "Ag", "Ag", "Ag", "Ag", "Ag", "Ag", "Ag", "Ag", "Ag", "Ag", "Ag", "Ag", "Ag", "Ag", "Ag", "Ag", "Ag", "Ag", "Ag", "Ag", "Ag"], "cell": [[8.707596, -2.902532, 0.0], [2.902532, 8.707596, 0.0], [2.322026, 1.161013, 21.199068]], "positions": [[11.00167, 4.089649, 16.893382], [5.156276, 4.170424, 17.159377], [5.257611, 6.994625, 17.177433], [2.197098, 1.16535, 17.153428], [10.982964, 1.110406, 17.172862], [12.408365, 5.509683, 19.144595], [6.62626, 5.535457, 19.217695], [9.542689, 2.667195, 19.157748], [3.751469, 2.611796, 19.140977], [3.68603, 5.558413, 19.149775], [-0.057028, 0.023987, 0.013522], [8.660406, 0.020005, 0.012379], [8.654843, 2.928432, 0.029786], [5.160027, 4.085173, 21.195942], [2.834178, 5.829769, 0.011234], [1.404116, 1.512412, 2.076886], [10.130795, 1.454496, 2.083992], [10.068051, 4.396859, 2.071939], [4.270992, 4.360265, 2.07221], [7.192946, 1.461123, 2.00488], [2.878937, 2.943583, 4.322908], [2.804482, 5.923142, 4.085518], [11.621206, 5.842277, 4.050815], [8.557598, 0.009589, 4.075948], [8.63728, 2.845059, 4.049419], [4.330775, 7.328286, 14.673077], [9.595305, -0.267005, 14.953279], [9.086595, 3.739136, 14.687183], [11.422862, 2.102336, 14.69553], [4.923697, 3.1493, 14.669879], [9.336674, 1.724645, 12.6975], [2.909929, 2.924864, 12.689511], [11.068838, 4.076594, 12.624195], [4.732614, 5.238642, 12.706976], [12.818227, 6.432088, 12.702137], [11.389487, 2.046349, 10.641072], [4.982814, 3.216484, 10.626554], [4.410476, 7.268018, 10.641715], [9.629806, -0.296114, 10.637724], [9.042337, 3.807575, 10.653878], [4.682553, 5.280101, 8.5551], [1.236542, 0.571629, 8.55194], [9.19235, 1.770759, 8.423097], [2.978738, 2.881362, 8.619063], [11.140533, 4.110287, 8.560781], [9.734937, -0.432286, 6.471707], [9.152095, 3.927999, 6.467262], [2.632894, 4.877355, 6.560931], [4.915044, 3.271531, 6.565092], [4.369414, 7.263366, 6.291794], [5.196601, 1.187268, 16.894461], [10.961095, 7.071228, 17.15908], [8.158775, 1.188878, 17.178697], [8.000458, 4.067025, 17.15215], [8.08025, 6.915982, 17.172135], [6.6036, 2.607997, 19.146263], [9.528444, -0.270748, 19.21728], [6.639744, 8.473411, 19.157414], [9.554455, 5.511937, 19.140483], [6.588887, -0.247193, 19.14821], [5.746685, 2.92636, 0.015744], [5.755975, 5.828989, 0.010093], [2.847877, 0.027014, 0.030739], [10.964156, 6.984364, 21.193759], [5.734279, 0.023397, 0.010481], [7.210458, 4.413117, 2.072263], [7.2209, 7.25782, 2.080028], [4.255613, 1.4986, 2.073069], [7.171949, -1.454602, 2.068946], [4.287338, 7.271266, 2.01429], [8.666769, 5.840958, 4.312081], [5.698537, 0.091664, 4.059802], [5.811152, 2.937471, 4.033467], [5.663388, 5.813026, 4.079491], [2.828107, -0.04894, 4.056327], [7.236618, 1.527259, 14.670945], [6.695199, 5.538025, 14.951512], [3.278474, 0.835021, 14.687628], [8.523921, 7.910858, 14.695788], [10.731724, 6.053901, 14.668097], [6.429294, 7.529989, 12.697058], [8.711755, 5.83814, 12.702231], [5.248406, 1.173207, 12.635349], [7.624713, -0.567813, 12.691021], [7.014126, 3.5413, 12.691876], [5.559645, -0.851496, 10.625192], [10.793162, 6.11915, 10.624004], [7.281652, 1.471755, 10.676692], [6.721933, 5.534069, 10.61372], [3.2318, 0.869902, 10.628947], [7.592374, -0.562902, 8.571043], [6.974056, 3.507179, 8.551564], [6.402706, 7.556866, 8.546501], [8.756547, 5.807673, 8.617746], [5.317577, 1.163326, 8.563895], [6.773633, 5.483053, 6.542156], [3.352014, 0.910907, 6.533998], [5.531572, -0.927101, 6.570674], [10.752689, 6.184838, 6.579271], [7.142193, 1.46613, 6.182202]]}, "relaxed_by_dft_angstrom": {"symbols": ["Ag", "Ag", "Ag", "Ag", "Ag", "Ag", "Ag", "Ag", "Ag", "Ag", "Ag", "Ag", "Ag", "Ag", "Ag", "Ag", "Ag", "Ag", "Ag", "Ag", "Ag", "Ag", "Ag", "Ag", "Ag", "Ag", "Ag", "Ag", "Ag", "Ag", "Ag", "Ag", "Ag", "Ag", "Ag", "Ag", "Ag", "Ag", "Ag", "Ag", "Ag", "Ag", "Cl", "Ag", "Ag", "Ag", "Ag", "Ag", "Ag", "Ag", "Ag", "Ag", "Ag", "Ag", "Ag", "Ag", "Ag", "Ag", "Ag", "Ag", "Ag", "Ag", "Ag", "Ag", "Ag", "Ag", "Ag", "Ag", "Ag", "Ag", "Ag", "Ag", "Ag", "Ag", "Ag", "Ag", "Ag", "Ag", "Ag", "Ag", "Ag", "Ag", "Ag", "Ag", "Ag", "Ag", "Ag", "Ag", "Ag", "Ag", "Ag", "Ag", "Ag", "Ag", "Ag", "Ag", "Ag", "Ag", "Ag", "Ag"], "cell": [[8.707596, -2.902532, 0.0], [2.902532, 8.707596, 0.0], [2.322026, 1.161013, 21.199068]], "positions": [[11.004688, 4.092601, 16.886527], [5.154016, 4.167964, 17.158931], [5.254374, 6.998403, 17.17694], [2.199178, 1.16516, 17.155194], [10.983354, 1.113077, 17.173338], [12.407669, 5.510879, 19.14385], [6.624261, 5.537227, 19.217647], [9.542679, 2.668817, 19.159213], [3.748358, 2.608995, 19.139341], [3.689341, 5.557195, 19.149793], [-0.059124, 0.023281, 0.011295], [8.660669, 0.017674, 0.010151], [8.657427, 2.927566, 0.025572], [5.159295, 4.08429, 21.195958], [2.833208, 5.829592, 0.011659], [1.404169, 1.504443, 2.07142], [10.131574, 1.449382, 2.080089], [10.070022, 4.39559, 2.066369], [4.275932, 4.361821, 2.064355], [7.192891, 1.462513, 1.997713], [2.88713, 2.940387, 4.318145], [2.809541, 5.914178, 4.078465], [11.614751, 5.837574, 4.046825], [8.559536, 0.003008, 4.068033], [8.6428, 2.846203, 4.042105], [4.332557, 7.329312, 14.678747], [9.59698, -0.266436, 14.964114], [9.083302, 3.740399, 14.692181], [11.422033, 2.101012, 14.701543], [4.923458, 3.150284, 14.678541], [9.339036, 1.724714, 12.706302], [2.913895, 2.925101, 12.696851], [11.068852, 4.079076, 12.631235], [4.732023, 5.2421, 12.718843], [12.820525, 6.431393, 12.713207], [11.388584, 2.046887, 10.651906], [4.979928, 3.216376, 10.634063], [4.412365, 7.267593, 10.65043], [9.634725, -0.295332, 10.65044], [9.044079, 3.80569, 10.667641], [4.675358, 5.279369, 8.559237], [1.240555, 0.576094, 8.557165], [9.135312, 1.788537, 8.336268], [2.979615, 2.882112, 8.627517], [11.143792, 4.115859, 8.567318], [9.748788, -0.443924, 6.455858], [9.161427, 3.94983, 6.447289], [2.643291, 4.880445, 6.554644], [4.919691, 3.263779, 6.567833], [4.366633, 7.26484, 6.283923], [5.19732, 1.186541, 16.892539], [10.959253, 7.071677, 17.157296], [8.159211, 1.195039, 17.176575], [8.001686, 4.069682, 17.15135], [8.079478, 6.921042, 17.17184], [6.601731, 2.61075, 19.145844], [9.524357, -0.269489, 19.219465], [6.638276, 8.470518, 19.162442], [9.552315, 5.513627, 19.138605], [6.589951, -0.244411, 19.145304], [5.745632, 2.927177, 0.013688], [5.757827, 5.827274, 0.006399], [2.848718, 0.027342, 0.02471], [10.961188, 6.984404, 21.191416], [5.731854, 0.026963, 0.009225], [7.213197, 4.409272, 2.064936], [7.216642, 7.259243, 2.071643], [4.255922, 1.499323, 2.072632], [7.170101, -1.454889, 2.058591], [4.289062, 7.272041, 2.007403], [8.663145, 5.842989, 4.303188], [5.697729, 0.08292, 4.054223], [5.8123, 2.939466, 4.033743], [5.670444, 5.814531, 4.073892], [2.82956, -0.048121, 4.057001], [7.239185, 1.525384, 14.676087], [6.693404, 5.538758, 14.957547], [3.277508, 0.835743, 14.694558], [8.524927, 7.907373, 14.698776], [10.731738, 6.056425, 14.675112], [6.430182, 7.531972, 12.705177], [8.71, 5.837111, 12.710521], [5.247035, 1.1713, 12.643072], [7.628263, -0.569764, 12.697475], [7.009055, 3.536747, 12.699898], [5.560787, -0.850801, 10.631283], [10.794171, 6.120077, 10.630253], [7.284193, 1.469727, 10.690577], [6.722308, 5.534113, 10.627093], [3.231487, 0.866469, 10.635398], [7.594417, -0.570791, 8.582631], [6.962439, 3.521516, 8.566835], [6.405825, 7.551796, 8.553191], [8.758894, 5.805883, 8.623707], [5.320094, 1.162544, 8.570696], [6.76432, 5.481951, 6.539126], [3.357153, 0.900765, 6.535381], [5.534117, -0.93, 6.569348], [10.763014, 6.193202, 6.579093], [7.132113, 1.456656, 6.148682]]}}], "run_times": ["r²SCAN equation of state in the DFT code (1 atoms): 14 s on 16 vCPUs (Intel Xeon).", "vibrations with the learned potential PET-OMat (108 atoms): 63 s on 16 vCPUs (Intel Xeon).", "search for sites, and vibrations, with the learned potential PET-OMat, 4 runs (88 to 108 atoms): 162 to 409 s each on 16 vCPUs (AMD EPYC).", "r²SCAN relaxation, 17 runs (88 to 108 atoms): 103 to 753 s each on 16 vCPUs (AMD EPYC, Intel Xeon).", "search for the boundary's structure with the learned potential PET-OMat, 3 runs (88 to 100 atoms): 48 to 56 s each on 16 vCPUs (Intel Xeon)."]}